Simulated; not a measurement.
{"series": "Added H atoms in amorphous oxides with In:M:Zn = 3:1:2", "what_changes": "the cation M, with the O that keeps every cation fully oxidised, and the cells' size and rate of cooling where the members' names differ in them. Size alone can do as much as a cation, since In-rich cells of 60 metal atoms quenched 2 to 3% denser than those of 72. Films of In, Ga and Zn alone, but for In₂O₃ in its smaller cells, were quenched by another version of the learned potential", "about": "These values are gathered from the members' own records, and the series may have further members that aren't given here. A pair of members is compared in the methods that have both. The methods disagree on it if two put it in opposite orders, each by more than any stated margin, and it's otherwise too close to tell if one is within that margin. Signs are counted likewise. A percentage is null where the mean size is within the margin. Agreement between methods doesn't show that they're right.", "quantities": [{"quantity": "the share of sites that aren't at charge +1 with the Fermi level at the conduction edge, before any hop, in %", "methods_and_checks": [{"for": ["In:Mg:Zn = 3:1:2, in cells of 162 atoms, cooled at 30 K/ps", "In:Al:Zn = 3:1:2, in cells of 154 atoms, cooled at 30 K/ps", "In:Si:Zn = 3:1:2, in cells of 145 atoms, cooled at 30 K/ps", "In:Sn:Zn = 3:1:2, in cells of 145 atoms, cooled at 30 K/ps", "In:Hf:Zn = 3:1:2, in cells of 145 atoms, cooled at 30 K/ps"], "about": "Plane-wave PAW DFT, in periodic amorphous cells of 52 to 72 metal atoms that a learned potential quenched and r²SCAN relaxed. r²SCAN found the structures, and the hybrids are single points there. DD-PBE0 has 1/ε∞ of exact exchange, and HISS is a double range-separated hybrid. \"HSE06, relaxed\" is no single point, but has each structure converged again in HSE06. At each charge DFT relaxed starting structures about the site, and for a full shell that stayed there a learned potential proposed more. The lowest form at the site was taken, which needn't be the lowest in the cell. Where hops were searched, it then settled, step by step, into any lower minimum that it reaches with its electrons kept, either over less than 0.2 eV or, if that minimum is no hop away, by a way no higher than its lowest hop. Values are for the settled form unless they say otherwise. H was searched throughout one sphere, of radius 3.5 Å about an O, so its forms lie at different places. At +1 it's a hydroxyl. At −1 it was searched as H⁻ on metal, and separately as a hydroxyl beside two electrons that metals trap within 4.2 Å of the H, and a level takes the lower of those in each method unless it says otherwise. That second search mostly began by drawing two metals together as the O between them made way, or by making room for a lone pair on any Sn, Sb or Ge. It had no learned potential, hops or settling, so how fast its form arises is unknown, and charge 0 wasn't started from it. A formation energy has the Fermi level at the conduction edge, counts O from ½O₂ and H from ½H₂ at rest, and has Kumagai and Oba's correction for a charge's images. A level (q/q′) is the Fermi level at which those charges tie. Levels are counted from the same method's conduction edge in the perfect cell, with its atoms at rest, so a negative one is in the gap and a positive one in the band. A site that traps nothing in r²SCAN counts as a donor in the hybrids too, in which no search was made. A random sample of defects was repeated, across some tens of amorphous oxides of In or Sn with various other cations. From each method's conduction edge, 136 levels lay on average 0.53 eV higher in r²SCAN than in the RPA with G₀W₀'s edge, and 0.38 higher in HSE06 (20 and 14% of G₀W₀'s gap). DD-PBE0's and HISS's differed from the RPA's by 2 and 4% of it (root mean squares), though their gaps are 19 and 23% wider. None of those was a one-electron level, or that of a hydroxyl's own search. Shallow forms may ionise in a larger cell. Nothing that this method gives for defects in this film has been checked against measurements. Against six measured amorphous oxides with Sn or Mg, HSE06's gaps were on average 31% too narrow, and HISS's and DD-PBE0's 12 and 15% off (root mean squares). What follows is of the same method in oxides of In, Ga and Zn alone. We found no measured thermodynamic level or formation energy of this defect in an amorphous film, so those and their trends with composition are unchecked. r²SCAN and HSE06 make H a shallow donor in crystalline ZnO, In₂O₃ and β-Ga₂O₃, as H or muonium is observed to be, while DD-PBE0 and HISS put its (+1/−1) level 0.3 eV under β-Ga₂O₃'s conduction edge. In dense amorphous InGaZnO₄ each method makes the lowest H⁺ stabler than the lowest H⁻ up to the conduction edge, in all eight cells, and in HSE06 no neutral atom was stable at any of 58 sites, as measured carriers and muons imply. A hydroxyl beside two trapped electrons, which was searched after that check, is stabler than the cell's lowest H⁺ at the edge in one of them in DD-PBE0 and HISS, and in none in r²SCAN or HSE06. With no bar set, H⁻'s filled level there (at the 50 or so sites where it stood out from the valence band) was on average 27% shallower in HSE06 than a measured state that grows with H but may be OH's, and 3 to 6% deeper in HISS and DD-PBE0. Five of hydrogen's harmonic wavenumbers in crystalline ZnO and In₂O₃ were 5.3% from measured ones in r²SCAN (root mean square, with the stretches' anharmonicity taken out), which just misses our bar of 5%. HSE06's gap of amorphous InGaZnO₄ is 21% under measured ones, and DD-PBE0's and HISS's are 8 to 9% over."}, {"for": ["In:Ga:Zn = 3:1:2, in cells of 168 atoms, cooled at 10 K/ps"], "about": "Plane-wave PAW DFT, in periodic amorphous cells of about 72 metal atoms that a learned potential quenched and r²SCAN relaxed. r²SCAN found the structures, and the hybrids are single points there. DD-PBE0 has 1/ε∞ of exact exchange, and HISS is a double range-separated hybrid. \"HSE06, relaxed\" is no single point, but has each structure converged again in HSE06. At each charge DFT relaxed starting structures about the site, and for a full shell that stayed there a learned potential proposed more. The lowest form at the site was taken, which needn't be the lowest in the cell. Where hops were searched, it then settled, step by step, into any lower minimum that it reaches with its electrons kept, either over less than 0.2 eV or, if that minimum is no hop away, by a way no higher than its lowest hop. Values are for the settled form unless they say otherwise. H was searched throughout one sphere, of radius 3.5 Å about an O, so its forms lie at different places. At +1 it's a hydroxyl. At −1 it was searched as H⁻ on metal, and separately as a hydroxyl beside two electrons that metals trap within 4.2 Å of the H, and a level takes the lower of those in each method unless it says otherwise. That second search mostly began by drawing two metals together as the O between them made way. It had no learned potential, hops or settling, so how fast its form arises is unknown, and charge 0 wasn't started from it. A formation energy has the Fermi level at the conduction edge, counts O from ½O₂ and H from ½H₂ at rest, and has Kumagai and Oba's correction for a charge's images. A level (q/q′) is the Fermi level at which those charges tie. Levels are counted from the same method's conduction edge in the perfect cell, with its atoms at rest, so a negative one is in the gap and a positive one in the band. A site that traps nothing in r²SCAN counts as a donor in the hybrids too, in which no search was made. From each method's conduction edge, 29 levels lay on average 0.57 eV higher in r²SCAN than in the RPA with G₀W₀'s edge, and 0.40 higher in HSE06 (19 and 14% of G₀W₀'s gap). DD-PBE0's and HISS's differed from the RPA's by 2 and 5% of it (root mean squares), though their gaps are 17% wider. In a larger sample r²SCAN's offset from the RPA was about 60% greater in Ga₂O₃ than in In-rich films, and HSE06's 35% (from seven and eight levels), so both probably understate a fall in levels with Ga. Shallow forms may ionise in a larger cell, and are commonest in films with little Ga. We found no measured thermodynamic level or formation energy of this defect in an amorphous film, so those and their trends with composition are unchecked. r²SCAN and HSE06 make H a shallow donor in crystalline ZnO, In₂O₃ and β-Ga₂O₃, as H or muonium is observed to be, while DD-PBE0 and HISS put its (+1/−1) level 0.3 eV under β-Ga₂O₃'s conduction edge. In dense amorphous InGaZnO₄ each method makes the lowest H⁺ stabler than the lowest H⁻ up to the conduction edge, in all eight cells, and in HSE06 no neutral atom was stable at any of 58 sites, as measured carriers and muons imply. A hydroxyl beside two trapped electrons, which was searched after that check, is stabler than the cell's lowest H⁺ at the edge in one of them in DD-PBE0 and HISS, and in none in r²SCAN or HSE06. With no bar set, H⁻'s filled level there (at the 50 or so sites where it stood out from the valence band) was on average 27% shallower in HSE06 than a measured state that grows with H but may be OH's, and 3 to 6% deeper in HISS and DD-PBE0. Five of hydrogen's harmonic wavenumbers in crystalline ZnO and In₂O₃ were 5.3% from measured ones in r²SCAN (root mean square, with the stretches' anharmonicity taken out), which just misses our bar of 5%. HSE06's gap of amorphous InGaZnO₄ is 21% under measured ones, and DD-PBE0's and HISS's are 8 to 9% over."}, {"for": ["In:W:Zn = 3:1:2, in cells of 155 atoms, cooled at 30 K/ps"], "about": "Plane-wave PAW DFT, in periodic amorphous cells of 52 to 72 metal atoms that a learned potential quenched and r²SCAN relaxed. r²SCAN found the structures, and the hybrids are single points there. DD-PBE0 has 1/ε∞ of exact exchange, and HISS is a double range-separated hybrid. \"HSE06, relaxed\" is no single point, but has each structure converged again in HSE06. At each charge DFT relaxed starting structures about the site, and for a full shell that stayed there a learned potential proposed more. The lowest form at the site was taken, which needn't be the lowest in the cell. Where hops were searched, it then settled, step by step, into any lower minimum that it reaches with its electrons kept, either over less than 0.2 eV or, if that minimum is no hop away, by a way no higher than its lowest hop. Values are for the settled form unless they say otherwise. No search was made for single electrons on one or two W ions, which r²SCAN may not hold. H was searched throughout one sphere, of radius 3.5 Å about an O, so its forms lie at different places. At +1 it's a hydroxyl. At −1 it was searched as H⁻ on metal, and separately as a hydroxyl beside two electrons that metals trap within 4.2 Å of the H, and a level takes the lower of those in each method unless it says otherwise. That second search mostly began by drawing two metals together as the O between them made way, or by making room for a lone pair on any Sn, Sb or Ge. It had no learned potential, hops or settling, so how fast its form arises is unknown, and charge 0 wasn't started from it. A formation energy has the Fermi level at the conduction edge, counts O from ½O₂ and H from ½H₂ at rest, and has Kumagai and Oba's correction for a charge's images. A level (q/q′) is the Fermi level at which those charges tie. Levels are counted from the same method's conduction edge in the perfect cell, with its atoms at rest, so a negative one is in the gap and a positive one in the band. A site that traps nothing in r²SCAN counts as a donor in the hybrids too, in which no search was made. A random sample of defects was repeated, across some tens of amorphous oxides of In or Sn with various other cations. From each method's conduction edge, 136 levels lay on average 0.53 eV higher in r²SCAN than in the RPA with G₀W₀'s edge, and 0.38 higher in HSE06 (20 and 14% of G₀W₀'s gap). DD-PBE0's and HISS's differed from the RPA's by 2 and 4% of it (root mean squares), though their gaps are 19 and 23% wider. None of those was a one-electron level, or that of a hydroxyl's own search. Shallow forms may ionise in a larger cell. Nothing that this method gives for defects in this film has been checked against measurements. Against six measured amorphous oxides with Sn or Mg, HSE06's gaps were on average 31% too narrow, and HISS's and DD-PBE0's 12 and 15% off (root mean squares). What follows is of the same method in oxides of In, Ga and Zn alone. We found no measured thermodynamic level or formation energy of this defect in an amorphous film, so those and their trends with composition are unchecked. r²SCAN and HSE06 make H a shallow donor in crystalline ZnO, In₂O₃ and β-Ga₂O₃, as H or muonium is observed to be, while DD-PBE0 and HISS put its (+1/−1) level 0.3 eV under β-Ga₂O₃'s conduction edge. In dense amorphous InGaZnO₄ each method makes the lowest H⁺ stabler than the lowest H⁻ up to the conduction edge, in all eight cells, and in HSE06 no neutral atom was stable at any of 58 sites, as measured carriers and muons imply. A hydroxyl beside two trapped electrons, which was searched after that check, is stabler than the cell's lowest H⁺ at the edge in one of them in DD-PBE0 and HISS, and in none in r²SCAN or HSE06. With no bar set, H⁻'s filled level there (at the 50 or so sites where it stood out from the valence band) was on average 27% shallower in HSE06 than a measured state that grows with H but may be OH's, and 3 to 6% deeper in HISS and DD-PBE0. Five of hydrogen's harmonic wavenumbers in crystalline ZnO and In₂O₃ were 5.3% from measured ones in r²SCAN (root mean square, with the stretches' anharmonicity taken out), which just misses our bar of 5%. HSE06's gap of amorphous InGaZnO₄ is 21% under measured ones, and DD-PBE0's and HISS's are 8 to 9% over."}], "members": [{"member": "In:Mg:Zn = 3:1:2, in cells of 162 atoms, cooled at 30 K/ps", "note": "Of 12 sites.", "r²SCAN": 0.0, "HSE06": 0.0, "DD-PBE0": 8.0, "HISS": 0.0}, {"member": "In:Al:Zn = 3:1:2, in cells of 154 atoms, cooled at 30 K/ps", "note": "Of 18 sites.", "r²SCAN": 0.0, "HSE06": 0.0, "DD-PBE0": 11.0, "HISS": 11.0}, {"member": "In:Ga:Zn = 3:1:2, in cells of 168 atoms, cooled at 10 K/ps", "note": "Of 28 sites.", "r²SCAN": 0.0, "HSE06": 0.0, "DD-PBE0": 0.0, "HISS": 0.0}, {"member": "In:Si:Zn = 3:1:2, in cells of 145 atoms, cooled at 30 K/ps", "note": "Of 18 sites.", "r²SCAN": 0.0, "HSE06": 0.0, "DD-PBE0": 33.0, "HISS": 17.0}, {"member": "In:Sn:Zn = 3:1:2, in cells of 145 atoms, cooled at 30 K/ps", "note": "Of 18 sites.", "r²SCAN": 0.0, "HSE06": 0.0, "DD-PBE0": 0.0, "HISS": 0.0}, {"member": "In:Hf:Zn = 3:1:2, in cells of 145 atoms, cooled at 30 K/ps", "note": "Of 18 sites.", "r²SCAN": 0.0, "HSE06": 0.0, "DD-PBE0": 28.0, "HISS": 28.0}, {"member": "In:W:Zn = 3:1:2, in cells of 155 atoms, cooled at 30 K/ps", "note": "Of 18 sites.", "r²SCAN": 17.0, "HSE06": 33.0, "DD-PBE0": 94.0, "HISS": 89.0}], "agreement": {"margin": 20.0, "all methods": {"on_each_member's_sign": {"agree": 0, "disagree": 0, "too_close_to_tell": 7}, "on_each_pair's_order": {"agree": 0, "disagree": 0, "too_close_to_tell": 21}}, "HSE06 against r²SCAN": {"on_each_member's_sign": {"agree": 0, "disagree": 0, "too_close_to_tell": 7}, "on_each_pair's_order": {"agree": 0, "disagree": 0, "too_close_to_tell": 21}, "mean_difference": 2.29, "mean_absolute_difference_as_percent_of_the_mean_size": null, "mean_absolute_difference_in_changes_between_members_as_percent_of_their_mean_size": null}, "DD-PBE0 against r²SCAN": {"on_each_member's_sign": {"agree": 0, "disagree": 0, "too_close_to_tell": 7}, "on_each_pair's_order": {"agree": 0, "disagree": 0, "too_close_to_tell": 21}, "mean_difference": 22.4, "mean_absolute_difference_as_percent_of_the_mean_size": null, "mean_absolute_difference_in_changes_between_members_as_percent_of_their_mean_size": null}, "HISS against r²SCAN": {"on_each_member's_sign": {"agree": 0, "disagree": 0, "too_close_to_tell": 7}, "on_each_pair's_order": {"agree": 0, "disagree": 0, "too_close_to_tell": 21}, "mean_difference": 18.3, "mean_absolute_difference_as_percent_of_the_mean_size": null, "mean_absolute_difference_in_changes_between_members_as_percent_of_their_mean_size": null}}}, {"quantity": "the mean over sites of the level (+1/−1) from the conduction edge, in eV", "methods_and_checks": [{"for": ["In:Mg:Zn = 3:1:2, in cells of 162 atoms, cooled at 30 K/ps", "In:Al:Zn = 3:1:2, in cells of 154 atoms, cooled at 30 K/ps", "In:Si:Zn = 3:1:2, in cells of 145 atoms, cooled at 30 K/ps", "In:Sn:Zn = 3:1:2, in cells of 145 atoms, cooled at 30 K/ps", "In:Hf:Zn = 3:1:2, in cells of 145 atoms, cooled at 30 K/ps"], "about": "Plane-wave PAW DFT, in periodic amorphous cells of 52 to 72 metal atoms that a learned potential quenched and r²SCAN relaxed. r²SCAN found the structures, and the hybrids are single points there. DD-PBE0 has 1/ε∞ of exact exchange, and HISS is a double range-separated hybrid. \"HSE06, relaxed\" is no single point, but has each structure converged again in HSE06. At each charge DFT relaxed starting structures about the site, and for a full shell that stayed there a learned potential proposed more. The lowest form at the site was taken, which needn't be the lowest in the cell. Where hops were searched, it then settled, step by step, into any lower minimum that it reaches with its electrons kept, either over less than 0.2 eV or, if that minimum is no hop away, by a way no higher than its lowest hop. Values are for the settled form unless they say otherwise. H was searched throughout one sphere, of radius 3.5 Å about an O, so its forms lie at different places. At +1 it's a hydroxyl. At −1 it was searched as H⁻ on metal, and separately as a hydroxyl beside two electrons that metals trap within 4.2 Å of the H, and a level takes the lower of those in each method unless it says otherwise. That second search mostly began by drawing two metals together as the O between them made way, or by making room for a lone pair on any Sn, Sb or Ge. It had no learned potential, hops or settling, so how fast its form arises is unknown, and charge 0 wasn't started from it. A formation energy has the Fermi level at the conduction edge, counts O from ½O₂ and H from ½H₂ at rest, and has Kumagai and Oba's correction for a charge's images. A level (q/q′) is the Fermi level at which those charges tie. Levels are counted from the same method's conduction edge in the perfect cell, with its atoms at rest, so a negative one is in the gap and a positive one in the band. A site that has no such form, as one that traps nothing, has no value. Two sites of a cell that give the same values, as where they lead to one form, count once. The methods share their sites, so they can agree on a difference that is only the sites' scatter, and the margin is only about one standard error of a difference. A random sample of defects was repeated, across some tens of amorphous oxides of In or Sn with various other cations. From each method's conduction edge, 136 levels lay on average 0.53 eV higher in r²SCAN than in the RPA with G₀W₀'s edge, and 0.38 higher in HSE06 (20 and 14% of G₀W₀'s gap). DD-PBE0's and HISS's differed from the RPA's by 2 and 4% of it (root mean squares), though their gaps are 19 and 23% wider. None of those was a one-electron level, or that of a hydroxyl's own search. Shallow forms may ionise in a larger cell. Nothing that this method gives for defects in this film has been checked against measurements. Against six measured amorphous oxides with Sn or Mg, HSE06's gaps were on average 31% too narrow, and HISS's and DD-PBE0's 12 and 15% off (root mean squares). What follows is of the same method in oxides of In, Ga and Zn alone. We found no measured thermodynamic level or formation energy of this defect in an amorphous film, so those and their trends with composition are unchecked. r²SCAN and HSE06 make H a shallow donor in crystalline ZnO, In₂O₃ and β-Ga₂O₃, as H or muonium is observed to be, while DD-PBE0 and HISS put its (+1/−1) level 0.3 eV under β-Ga₂O₃'s conduction edge. In dense amorphous InGaZnO₄ each method makes the lowest H⁺ stabler than the lowest H⁻ up to the conduction edge, in all eight cells, and in HSE06 no neutral atom was stable at any of 58 sites, as measured carriers and muons imply. A hydroxyl beside two trapped electrons, which was searched after that check, is stabler than the cell's lowest H⁺ at the edge in one of them in DD-PBE0 and HISS, and in none in r²SCAN or HSE06. With no bar set, H⁻'s filled level there (at the 50 or so sites where it stood out from the valence band) was on average 27% shallower in HSE06 than a measured state that grows with H but may be OH's, and 3 to 6% deeper in HISS and DD-PBE0. Five of hydrogen's harmonic wavenumbers in crystalline ZnO and In₂O₃ were 5.3% from measured ones in r²SCAN (root mean square, with the stretches' anharmonicity taken out), which just misses our bar of 5%. HSE06's gap of amorphous InGaZnO₄ is 21% under measured ones, and DD-PBE0's and HISS's are 8 to 9% over."}, {"for": ["In:Ga:Zn = 3:1:2, in cells of 168 atoms, cooled at 10 K/ps"], "about": "Plane-wave PAW DFT, in periodic amorphous cells of about 72 metal atoms that a learned potential quenched and r²SCAN relaxed. r²SCAN found the structures, and the hybrids are single points there. DD-PBE0 has 1/ε∞ of exact exchange, and HISS is a double range-separated hybrid. \"HSE06, relaxed\" is no single point, but has each structure converged again in HSE06. At each charge DFT relaxed starting structures about the site, and for a full shell that stayed there a learned potential proposed more. The lowest form at the site was taken, which needn't be the lowest in the cell. Where hops were searched, it then settled, step by step, into any lower minimum that it reaches with its electrons kept, either over less than 0.2 eV or, if that minimum is no hop away, by a way no higher than its lowest hop. Values are for the settled form unless they say otherwise. H was searched throughout one sphere, of radius 3.5 Å about an O, so its forms lie at different places. At +1 it's a hydroxyl. At −1 it was searched as H⁻ on metal, and separately as a hydroxyl beside two electrons that metals trap within 4.2 Å of the H, and a level takes the lower of those in each method unless it says otherwise. That second search mostly began by drawing two metals together as the O between them made way. It had no learned potential, hops or settling, so how fast its form arises is unknown, and charge 0 wasn't started from it. A formation energy has the Fermi level at the conduction edge, counts O from ½O₂ and H from ½H₂ at rest, and has Kumagai and Oba's correction for a charge's images. A level (q/q′) is the Fermi level at which those charges tie. Levels are counted from the same method's conduction edge in the perfect cell, with its atoms at rest, so a negative one is in the gap and a positive one in the band. A site that has no such form, as one that traps nothing, has no value. Two sites of a cell that give the same values, as where they lead to one form, count once. The methods share their sites, so they can agree on a difference that is only the sites' scatter, and the margin is only about one standard error of a difference. From each method's conduction edge, 29 levels lay on average 0.57 eV higher in r²SCAN than in the RPA with G₀W₀'s edge, and 0.40 higher in HSE06 (19 and 14% of G₀W₀'s gap). DD-PBE0's and HISS's differed from the RPA's by 2 and 5% of it (root mean squares), though their gaps are 17% wider. In a larger sample r²SCAN's offset from the RPA was about 60% greater in Ga₂O₃ than in In-rich films, and HSE06's 35% (from seven and eight levels), so both probably understate a fall in levels with Ga. Shallow forms may ionise in a larger cell, and are commonest in films with little Ga. We found no measured thermodynamic level or formation energy of this defect in an amorphous film, so those and their trends with composition are unchecked. r²SCAN and HSE06 make H a shallow donor in crystalline ZnO, In₂O₃ and β-Ga₂O₃, as H or muonium is observed to be, while DD-PBE0 and HISS put its (+1/−1) level 0.3 eV under β-Ga₂O₃'s conduction edge. In dense amorphous InGaZnO₄ each method makes the lowest H⁺ stabler than the lowest H⁻ up to the conduction edge, in all eight cells, and in HSE06 no neutral atom was stable at any of 58 sites, as measured carriers and muons imply. A hydroxyl beside two trapped electrons, which was searched after that check, is stabler than the cell's lowest H⁺ at the edge in one of them in DD-PBE0 and HISS, and in none in r²SCAN or HSE06. With no bar set, H⁻'s filled level there (at the 50 or so sites where it stood out from the valence band) was on average 27% shallower in HSE06 than a measured state that grows with H but may be OH's, and 3 to 6% deeper in HISS and DD-PBE0. Five of hydrogen's harmonic wavenumbers in crystalline ZnO and In₂O₃ were 5.3% from measured ones in r²SCAN (root mean square, with the stretches' anharmonicity taken out), which just misses our bar of 5%. HSE06's gap of amorphous InGaZnO₄ is 21% under measured ones, and DD-PBE0's and HISS's are 8 to 9% over."}, {"for": ["In:W:Zn = 3:1:2, in cells of 155 atoms, cooled at 30 K/ps"], "about": "Plane-wave PAW DFT, in periodic amorphous cells of 52 to 72 metal atoms that a learned potential quenched and r²SCAN relaxed. r²SCAN found the structures, and the hybrids are single points there. DD-PBE0 has 1/ε∞ of exact exchange, and HISS is a double range-separated hybrid. \"HSE06, relaxed\" is no single point, but has each structure converged again in HSE06. At each charge DFT relaxed starting structures about the site, and for a full shell that stayed there a learned potential proposed more. The lowest form at the site was taken, which needn't be the lowest in the cell. Where hops were searched, it then settled, step by step, into any lower minimum that it reaches with its electrons kept, either over less than 0.2 eV or, if that minimum is no hop away, by a way no higher than its lowest hop. Values are for the settled form unless they say otherwise. No search was made for single electrons on one or two W ions, which r²SCAN may not hold. H was searched throughout one sphere, of radius 3.5 Å about an O, so its forms lie at different places. At +1 it's a hydroxyl. At −1 it was searched as H⁻ on metal, and separately as a hydroxyl beside two electrons that metals trap within 4.2 Å of the H, and a level takes the lower of those in each method unless it says otherwise. That second search mostly began by drawing two metals together as the O between them made way, or by making room for a lone pair on any Sn, Sb or Ge. It had no learned potential, hops or settling, so how fast its form arises is unknown, and charge 0 wasn't started from it. A formation energy has the Fermi level at the conduction edge, counts O from ½O₂ and H from ½H₂ at rest, and has Kumagai and Oba's correction for a charge's images. A level (q/q′) is the Fermi level at which those charges tie. Levels are counted from the same method's conduction edge in the perfect cell, with its atoms at rest, so a negative one is in the gap and a positive one in the band. A site that has no such form, as one that traps nothing, has no value. Two sites of a cell that give the same values, as where they lead to one form, count once. The methods share their sites, so they can agree on a difference that is only the sites' scatter, and the margin is only about one standard error of a difference. A random sample of defects was repeated, across some tens of amorphous oxides of In or Sn with various other cations. From each method's conduction edge, 136 levels lay on average 0.53 eV higher in r²SCAN than in the RPA with G₀W₀'s edge, and 0.38 higher in HSE06 (20 and 14% of G₀W₀'s gap). DD-PBE0's and HISS's differed from the RPA's by 2 and 4% of it (root mean squares), though their gaps are 19 and 23% wider. None of those was a one-electron level, or that of a hydroxyl's own search. Shallow forms may ionise in a larger cell. Nothing that this method gives for defects in this film has been checked against measurements. Against six measured amorphous oxides with Sn or Mg, HSE06's gaps were on average 31% too narrow, and HISS's and DD-PBE0's 12 and 15% off (root mean squares). What follows is of the same method in oxides of In, Ga and Zn alone. We found no measured thermodynamic level or formation energy of this defect in an amorphous film, so those and their trends with composition are unchecked. r²SCAN and HSE06 make H a shallow donor in crystalline ZnO, In₂O₃ and β-Ga₂O₃, as H or muonium is observed to be, while DD-PBE0 and HISS put its (+1/−1) level 0.3 eV under β-Ga₂O₃'s conduction edge. In dense amorphous InGaZnO₄ each method makes the lowest H⁺ stabler than the lowest H⁻ up to the conduction edge, in all eight cells, and in HSE06 no neutral atom was stable at any of 58 sites, as measured carriers and muons imply. A hydroxyl beside two trapped electrons, which was searched after that check, is stabler than the cell's lowest H⁺ at the edge in one of them in DD-PBE0 and HISS, and in none in r²SCAN or HSE06. With no bar set, H⁻'s filled level there (at the 50 or so sites where it stood out from the valence band) was on average 27% shallower in HSE06 than a measured state that grows with H but may be OH's, and 3 to 6% deeper in HISS and DD-PBE0. Five of hydrogen's harmonic wavenumbers in crystalline ZnO and In₂O₃ were 5.3% from measured ones in r²SCAN (root mean square, with the stretches' anharmonicity taken out), which just misses our bar of 5%. HSE06's gap of amorphous InGaZnO₄ is 21% under measured ones, and DD-PBE0's and HISS's are 8 to 9% over."}], "members": [{"member": "In:Mg:Zn = 3:1:2, in cells of 162 atoms, cooled at 30 K/ps", "note": "Over 11 of 12 sites, with a standard error of about 0.08. At 3 of those 11 sites it rests on a form that is shallow in r²SCAN, with a filled level over the conduction edge or within 0.3 eV of it, and half or more of such forms ionised in a larger cell of an In–Ga–Zn oxide.", "r²SCAN": 0.85, "HSE06": 0.7, "DD-PBE0": 0.35, "HISS": 0.43, "HSE06, relaxed": 0.66}, {"member": "In:Al:Zn = 3:1:2, in cells of 154 atoms, cooled at 30 K/ps", "note": "Over 16 of 18 sites, with a standard error of about 0.06. At 9 of those 16 sites it rests on a form that is shallow in r²SCAN, with a filled level over the conduction edge or within 0.3 eV of it, and half or more of such forms ionised in a larger cell of an In–Ga–Zn oxide.", "r²SCAN": 0.79, "HSE06": 0.61, "DD-PBE0": 0.23, "HISS": 0.32, "HSE06, relaxed": 0.56}, {"member": "In:Ga:Zn = 3:1:2, in cells of 168 atoms, cooled at 10 K/ps", "note": "Over 24 of 28 sites, with a standard error of about 0.05. At 11 of those 24 sites it rests on a form that is shallow in r²SCAN, with a filled level over the conduction edge or within 0.3 eV of it, and half or more of such forms ionised in a larger cell.", "r²SCAN": 1.07, "HSE06": 0.92, "DD-PBE0": 0.59, "HISS": 0.61, "HSE06, relaxed": 0.88}, {"member": "In:Si:Zn = 3:1:2, in cells of 145 atoms, cooled at 30 K/ps", "note": "Over 18 of 18 sites, with a standard error of about 0.06. At 6 of those 18 sites it rests on a form that is shallow in r²SCAN, with a filled level over the conduction edge or within 0.3 eV of it, and half or more of such forms ionised in a larger cell of an In–Ga–Zn oxide.", "r²SCAN": 0.72, "HSE06": 0.52, "DD-PBE0": 0.1, "HISS": 0.19, "HSE06, relaxed": 0.48}, {"member": "In:Sn:Zn = 3:1:2, in cells of 145 atoms, cooled at 30 K/ps", "note": "Over 16 of 18 sites, with a standard error of about 0.04. At 11 of those 16 sites it rests on a form that is shallow in r²SCAN, with a filled level over the conduction edge or within 0.3 eV of it, and half or more of such forms ionised in a larger cell of an In–Ga–Zn oxide.", "r²SCAN": 1.08, "HSE06": 0.9, "DD-PBE0": 0.6, "HISS": 0.57, "HSE06, relaxed": 0.86}, {"member": "In:Hf:Zn = 3:1:2, in cells of 145 atoms, cooled at 30 K/ps", "note": "Over 18 of 18 sites, with a standard error of about 0.05. At 4 of those 18 sites it rests on a form that is shallow in r²SCAN, with a filled level over the conduction edge or within 0.3 eV of it, and half or more of such forms ionised in a larger cell of an In–Ga–Zn oxide.", "r²SCAN": 0.59, "HSE06": 0.41, "DD-PBE0": 0.09, "HISS": 0.1, "HSE06, relaxed": 0.38}, {"member": "In:W:Zn = 3:1:2, in cells of 155 atoms, cooled at 30 K/ps", "note": "Over 17 of 18 sites, with a standard error of about 0.06.", "r²SCAN": 0.26, "HSE06": 0.03, "DD-PBE0": -0.3, "HISS": -0.24, "HSE06, relaxed": 0.0}], "agreement": {"margin": 0.11, "all methods": {"on_each_member's_sign": {"agree": 4, "disagree": 1, "too_close_to_tell": 2}, "on_each_pair's_order": {"agree": 17, "disagree": 0, "too_close_to_tell": 4}}, "HSE06 against r²SCAN": {"on_each_member's_sign": {"agree": 6, "disagree": 0, "too_close_to_tell": 1}, "on_each_pair's_order": {"agree": 17, "disagree": 0, "too_close_to_tell": 4}, "mean_difference": -0.181, "mean_absolute_difference_as_percent_of_the_mean_size": 23.7, "mean_absolute_difference_in_changes_between_members_as_percent_of_their_mean_size": 9.6}, "DD-PBE0 against r²SCAN": {"on_each_member's_sign": {"agree": 4, "disagree": 1, "too_close_to_tell": 2}, "on_each_pair's_order": {"agree": 17, "disagree": 0, "too_close_to_tell": 4}, "mean_difference": -0.529, "mean_absolute_difference_as_percent_of_the_mean_size": 69.0, "mean_absolute_difference_in_changes_between_members_as_percent_of_their_mean_size": 18.0}, "HISS against r²SCAN": {"on_each_member's_sign": {"agree": 5, "disagree": 1, "too_close_to_tell": 1}, "on_each_pair's_order": {"agree": 17, "disagree": 0, "too_close_to_tell": 4}, "mean_difference": -0.483, "mean_absolute_difference_as_percent_of_the_mean_size": 63.1, "mean_absolute_difference_in_changes_between_members_as_percent_of_their_mean_size": 13.0}, "HSE06, relaxed against r²SCAN": {"on_each_member's_sign": {"agree": 6, "disagree": 0, "too_close_to_tell": 1}, "on_each_pair's_order": {"agree": 17, "disagree": 0, "too_close_to_tell": 4}, "mean_difference": -0.22, "mean_absolute_difference_as_percent_of_the_mean_size": 28.7, "mean_absolute_difference_in_changes_between_members_as_percent_of_their_mean_size": 9.3}}}, {"quantity": "the mean over sites of the level (+1/−1) from the conduction edge once each charge has made the most downhill of its lowest few hops, if any, in eV", "methods_and_checks": [{"for": ["In:Mg:Zn = 3:1:2, in cells of 162 atoms, cooled at 30 K/ps", "In:Al:Zn = 3:1:2, in cells of 154 atoms, cooled at 30 K/ps", "In:Si:Zn = 3:1:2, in cells of 145 atoms, cooled at 30 K/ps", "In:Sn:Zn = 3:1:2, in cells of 145 atoms, cooled at 30 K/ps", "In:Hf:Zn = 3:1:2, in cells of 145 atoms, cooled at 30 K/ps"], "about": "Plane-wave PAW DFT, in periodic amorphous cells of 52 to 72 metal atoms that a learned potential quenched and r²SCAN relaxed. r²SCAN found the structures, and the hybrids are single points there. DD-PBE0 has 1/ε∞ of exact exchange, and HISS is a double range-separated hybrid. \"HSE06, relaxed\" is no single point, but has each structure converged again in HSE06. At each charge DFT relaxed starting structures about the site, and for a full shell that stayed there a learned potential proposed more. The lowest form at the site was taken, which needn't be the lowest in the cell. Where hops were searched, it then settled, step by step, into any lower minimum that it reaches with its electrons kept, either over less than 0.2 eV or, if that minimum is no hop away, by a way no higher than its lowest hop. Values are for the settled form unless they say otherwise. H was searched throughout one sphere, of radius 3.5 Å about an O, so its forms lie at different places. At +1 it's a hydroxyl. At −1 it was searched as H⁻ on metal, and separately as a hydroxyl beside two electrons that metals trap within 4.2 Å of the H, and a level takes the lower of those in each method unless it says otherwise. That second search mostly began by drawing two metals together as the O between them made way, or by making room for a lone pair on any Sn, Sb or Ge. It had no learned potential, hops or settling, so how fast its form arises is unknown, and charge 0 wasn't started from it. A formation energy has the Fermi level at the conduction edge, counts O from ½O₂ and H from ½H₂ at rest, and has Kumagai and Oba's correction for a charge's images. A level (q/q′) is the Fermi level at which those charges tie. Levels are counted from the same method's conduction edge in the perfect cell, with its atoms at rest, so a negative one is in the gap and a positive one in the band. A site that has no such form, as one that traps nothing, has no value. Two sites of a cell that give the same values, as where they lead to one form, count once. The methods share their sites, so they can agree on a difference that is only the sites' scatter, and the margin is only about one standard error of a difference. A random sample of defects was repeated, across some tens of amorphous oxides of In or Sn with various other cations. From each method's conduction edge, 136 levels lay on average 0.53 eV higher in r²SCAN than in the RPA with G₀W₀'s edge, and 0.38 higher in HSE06 (20 and 14% of G₀W₀'s gap). DD-PBE0's and HISS's differed from the RPA's by 2 and 4% of it (root mean squares), though their gaps are 19 and 23% wider. None of those was a one-electron level, or that of a hydroxyl's own search. Shallow forms may ionise in a larger cell. Nothing that this method gives for defects in this film has been checked against measurements. Against six measured amorphous oxides with Sn or Mg, HSE06's gaps were on average 31% too narrow, and HISS's and DD-PBE0's 12 and 15% off (root mean squares). What follows is of the same method in oxides of In, Ga and Zn alone. We found no measured thermodynamic level or formation energy of this defect in an amorphous film, so those and their trends with composition are unchecked. r²SCAN and HSE06 make H a shallow donor in crystalline ZnO, In₂O₃ and β-Ga₂O₃, as H or muonium is observed to be, while DD-PBE0 and HISS put its (+1/−1) level 0.3 eV under β-Ga₂O₃'s conduction edge. In dense amorphous InGaZnO₄ each method makes the lowest H⁺ stabler than the lowest H⁻ up to the conduction edge, in all eight cells, and in HSE06 no neutral atom was stable at any of 58 sites, as measured carriers and muons imply. A hydroxyl beside two trapped electrons, which was searched after that check, is stabler than the cell's lowest H⁺ at the edge in one of them in DD-PBE0 and HISS, and in none in r²SCAN or HSE06. With no bar set, H⁻'s filled level there (at the 50 or so sites where it stood out from the valence band) was on average 27% shallower in HSE06 than a measured state that grows with H but may be OH's, and 3 to 6% deeper in HISS and DD-PBE0. Five of hydrogen's harmonic wavenumbers in crystalline ZnO and In₂O₃ were 5.3% from measured ones in r²SCAN (root mean square, with the stretches' anharmonicity taken out), which just misses our bar of 5%. HSE06's gap of amorphous InGaZnO₄ is 21% under measured ones, and DD-PBE0's and HISS's are 8 to 9% over."}, {"for": ["In:Ga:Zn = 3:1:2, in cells of 168 atoms, cooled at 10 K/ps"], "about": "Plane-wave PAW DFT, in periodic amorphous cells of about 72 metal atoms that a learned potential quenched and r²SCAN relaxed. r²SCAN found the structures, and the hybrids are single points there. DD-PBE0 has 1/ε∞ of exact exchange, and HISS is a double range-separated hybrid. \"HSE06, relaxed\" is no single point, but has each structure converged again in HSE06. At each charge DFT relaxed starting structures about the site, and for a full shell that stayed there a learned potential proposed more. The lowest form at the site was taken, which needn't be the lowest in the cell. Where hops were searched, it then settled, step by step, into any lower minimum that it reaches with its electrons kept, either over less than 0.2 eV or, if that minimum is no hop away, by a way no higher than its lowest hop. Values are for the settled form unless they say otherwise. H was searched throughout one sphere, of radius 3.5 Å about an O, so its forms lie at different places. At +1 it's a hydroxyl. At −1 it was searched as H⁻ on metal, and separately as a hydroxyl beside two electrons that metals trap within 4.2 Å of the H, and a level takes the lower of those in each method unless it says otherwise. That second search mostly began by drawing two metals together as the O between them made way. It had no learned potential, hops or settling, so how fast its form arises is unknown, and charge 0 wasn't started from it. A formation energy has the Fermi level at the conduction edge, counts O from ½O₂ and H from ½H₂ at rest, and has Kumagai and Oba's correction for a charge's images. A level (q/q′) is the Fermi level at which those charges tie. Levels are counted from the same method's conduction edge in the perfect cell, with its atoms at rest, so a negative one is in the gap and a positive one in the band. A site that has no such form, as one that traps nothing, has no value. Two sites of a cell that give the same values, as where they lead to one form, count once. The methods share their sites, so they can agree on a difference that is only the sites' scatter, and the margin is only about one standard error of a difference. From each method's conduction edge, 29 levels lay on average 0.57 eV higher in r²SCAN than in the RPA with G₀W₀'s edge, and 0.40 higher in HSE06 (19 and 14% of G₀W₀'s gap). DD-PBE0's and HISS's differed from the RPA's by 2 and 5% of it (root mean squares), though their gaps are 17% wider. In a larger sample r²SCAN's offset from the RPA was about 60% greater in Ga₂O₃ than in In-rich films, and HSE06's 35% (from seven and eight levels), so both probably understate a fall in levels with Ga. Shallow forms may ionise in a larger cell, and are commonest in films with little Ga. We found no measured thermodynamic level or formation energy of this defect in an amorphous film, so those and their trends with composition are unchecked. r²SCAN and HSE06 make H a shallow donor in crystalline ZnO, In₂O₃ and β-Ga₂O₃, as H or muonium is observed to be, while DD-PBE0 and HISS put its (+1/−1) level 0.3 eV under β-Ga₂O₃'s conduction edge. In dense amorphous InGaZnO₄ each method makes the lowest H⁺ stabler than the lowest H⁻ up to the conduction edge, in all eight cells, and in HSE06 no neutral atom was stable at any of 58 sites, as measured carriers and muons imply. A hydroxyl beside two trapped electrons, which was searched after that check, is stabler than the cell's lowest H⁺ at the edge in one of them in DD-PBE0 and HISS, and in none in r²SCAN or HSE06. With no bar set, H⁻'s filled level there (at the 50 or so sites where it stood out from the valence band) was on average 27% shallower in HSE06 than a measured state that grows with H but may be OH's, and 3 to 6% deeper in HISS and DD-PBE0. Five of hydrogen's harmonic wavenumbers in crystalline ZnO and In₂O₃ were 5.3% from measured ones in r²SCAN (root mean square, with the stretches' anharmonicity taken out), which just misses our bar of 5%. HSE06's gap of amorphous InGaZnO₄ is 21% under measured ones, and DD-PBE0's and HISS's are 8 to 9% over."}, {"for": ["In:W:Zn = 3:1:2, in cells of 155 atoms, cooled at 30 K/ps"], "about": "Plane-wave PAW DFT, in periodic amorphous cells of 52 to 72 metal atoms that a learned potential quenched and r²SCAN relaxed. r²SCAN found the structures, and the hybrids are single points there. DD-PBE0 has 1/ε∞ of exact exchange, and HISS is a double range-separated hybrid. \"HSE06, relaxed\" is no single point, but has each structure converged again in HSE06. At each charge DFT relaxed starting structures about the site, and for a full shell that stayed there a learned potential proposed more. The lowest form at the site was taken, which needn't be the lowest in the cell. Where hops were searched, it then settled, step by step, into any lower minimum that it reaches with its electrons kept, either over less than 0.2 eV or, if that minimum is no hop away, by a way no higher than its lowest hop. Values are for the settled form unless they say otherwise. No search was made for single electrons on one or two W ions, which r²SCAN may not hold. H was searched throughout one sphere, of radius 3.5 Å about an O, so its forms lie at different places. At +1 it's a hydroxyl. At −1 it was searched as H⁻ on metal, and separately as a hydroxyl beside two electrons that metals trap within 4.2 Å of the H, and a level takes the lower of those in each method unless it says otherwise. That second search mostly began by drawing two metals together as the O between them made way, or by making room for a lone pair on any Sn, Sb or Ge. It had no learned potential, hops or settling, so how fast its form arises is unknown, and charge 0 wasn't started from it. A formation energy has the Fermi level at the conduction edge, counts O from ½O₂ and H from ½H₂ at rest, and has Kumagai and Oba's correction for a charge's images. A level (q/q′) is the Fermi level at which those charges tie. Levels are counted from the same method's conduction edge in the perfect cell, with its atoms at rest, so a negative one is in the gap and a positive one in the band. A site that has no such form, as one that traps nothing, has no value. Two sites of a cell that give the same values, as where they lead to one form, count once. The methods share their sites, so they can agree on a difference that is only the sites' scatter, and the margin is only about one standard error of a difference. A random sample of defects was repeated, across some tens of amorphous oxides of In or Sn with various other cations. From each method's conduction edge, 136 levels lay on average 0.53 eV higher in r²SCAN than in the RPA with G₀W₀'s edge, and 0.38 higher in HSE06 (20 and 14% of G₀W₀'s gap). DD-PBE0's and HISS's differed from the RPA's by 2 and 4% of it (root mean squares), though their gaps are 19 and 23% wider. None of those was a one-electron level, or that of a hydroxyl's own search. Shallow forms may ionise in a larger cell. Nothing that this method gives for defects in this film has been checked against measurements. Against six measured amorphous oxides with Sn or Mg, HSE06's gaps were on average 31% too narrow, and HISS's and DD-PBE0's 12 and 15% off (root mean squares). What follows is of the same method in oxides of In, Ga and Zn alone. We found no measured thermodynamic level or formation energy of this defect in an amorphous film, so those and their trends with composition are unchecked. r²SCAN and HSE06 make H a shallow donor in crystalline ZnO, In₂O₃ and β-Ga₂O₃, as H or muonium is observed to be, while DD-PBE0 and HISS put its (+1/−1) level 0.3 eV under β-Ga₂O₃'s conduction edge. In dense amorphous InGaZnO₄ each method makes the lowest H⁺ stabler than the lowest H⁻ up to the conduction edge, in all eight cells, and in HSE06 no neutral atom was stable at any of 58 sites, as measured carriers and muons imply. A hydroxyl beside two trapped electrons, which was searched after that check, is stabler than the cell's lowest H⁺ at the edge in one of them in DD-PBE0 and HISS, and in none in r²SCAN or HSE06. With no bar set, H⁻'s filled level there (at the 50 or so sites where it stood out from the valence band) was on average 27% shallower in HSE06 than a measured state that grows with H but may be OH's, and 3 to 6% deeper in HISS and DD-PBE0. Five of hydrogen's harmonic wavenumbers in crystalline ZnO and In₂O₃ were 5.3% from measured ones in r²SCAN (root mean square, with the stretches' anharmonicity taken out), which just misses our bar of 5%. HSE06's gap of amorphous InGaZnO₄ is 21% under measured ones, and DD-PBE0's and HISS's are 8 to 9% over."}], "members": [{"member": "In:Mg:Zn = 3:1:2, in cells of 162 atoms, cooled at 30 K/ps", "note": "Over 11 of 12 sites, with a standard error of about 0.08. At 3 of those 11 sites it rests on a form that is shallow in r²SCAN, with a filled level over the conduction edge or within 0.3 eV of it, and half or more of such forms ionised in a larger cell of an In–Ga–Zn oxide.", "r²SCAN": 0.87, "HSE06": 0.72, "DD-PBE0": 0.38, "HISS": 0.46, "HSE06, relaxed": 0.68}, {"member": "In:Al:Zn = 3:1:2, in cells of 154 atoms, cooled at 30 K/ps", "note": "Over 16 of 18 sites, with a standard error of about 0.05. At 9 of those 16 sites it rests on a form that is shallow in r²SCAN, with a filled level over the conduction edge or within 0.3 eV of it, and half or more of such forms ionised in a larger cell of an In–Ga–Zn oxide.", "r²SCAN": 0.8, "HSE06": 0.62, "DD-PBE0": 0.24, "HISS": 0.32, "HSE06, relaxed": 0.57}, {"member": "In:Ga:Zn = 3:1:2, in cells of 168 atoms, cooled at 10 K/ps", "note": "Over 28 of 28 sites, with a standard error of about 0.04. At 14 of those 28 sites it rests on a form that is shallow in r²SCAN, with a filled level over the conduction edge or within 0.3 eV of it, and half or more of such forms ionised in a larger cell.", "r²SCAN": 1.07, "HSE06": 0.92, "DD-PBE0": 0.58, "HISS": 0.61}, {"member": "In:Si:Zn = 3:1:2, in cells of 145 atoms, cooled at 30 K/ps", "note": "Over 17 of 18 sites, with a standard error of about 0.06. At 5 of those 17 sites it rests on a form that is shallow in r²SCAN, with a filled level over the conduction edge or within 0.3 eV of it, and half or more of such forms ionised in a larger cell of an In–Ga–Zn oxide.", "r²SCAN": 0.71, "HSE06": 0.51, "DD-PBE0": 0.09, "HISS": 0.18, "HSE06, relaxed": 0.47}, {"member": "In:Sn:Zn = 3:1:2, in cells of 145 atoms, cooled at 30 K/ps", "note": "Over 16 of 18 sites, with a standard error of about 0.04. At 11 of those 16 sites it rests on a form that is shallow in r²SCAN, with a filled level over the conduction edge or within 0.3 eV of it, and half or more of such forms ionised in a larger cell of an In–Ga–Zn oxide.", "r²SCAN": 1.09, "HSE06": 0.91, "DD-PBE0": 0.61, "HISS": 0.59, "HSE06, relaxed": 0.87}, {"member": "In:Hf:Zn = 3:1:2, in cells of 145 atoms, cooled at 30 K/ps", "note": "Over 18 of 18 sites, with a standard error of about 0.05. At 4 of those 18 sites it rests on a form that is shallow in r²SCAN, with a filled level over the conduction edge or within 0.3 eV of it, and half or more of such forms ionised in a larger cell of an In–Ga–Zn oxide.", "r²SCAN": 0.6, "HSE06": 0.42, "DD-PBE0": 0.1, "HISS": 0.1, "HSE06, relaxed": 0.38}, {"member": "In:W:Zn = 3:1:2, in cells of 155 atoms, cooled at 30 K/ps", "note": "Over 17 of 18 sites, with a standard error of about 0.06.", "r²SCAN": 0.26, "HSE06": 0.03, "DD-PBE0": -0.31, "HISS": -0.25, "HSE06, relaxed": 0.0}], "agreement": {"margin": 0.12, "all methods": {"on_each_member's_sign": {"agree": 4, "disagree": 1, "too_close_to_tell": 2}, "on_each_pair's_order": {"agree": 17, "disagree": 0, "too_close_to_tell": 4}}, "HSE06 against r²SCAN": {"on_each_member's_sign": {"agree": 6, "disagree": 0, "too_close_to_tell": 1}, "on_each_pair's_order": {"agree": 17, "disagree": 0, "too_close_to_tell": 4}, "mean_difference": -0.181, "mean_absolute_difference_as_percent_of_the_mean_size": 23.5, "mean_absolute_difference_in_changes_between_members_as_percent_of_their_mean_size": 9.5}, "DD-PBE0 against r²SCAN": {"on_each_member's_sign": {"agree": 4, "disagree": 1, "too_close_to_tell": 2}, "on_each_pair's_order": {"agree": 17, "disagree": 0, "too_close_to_tell": 4}, "mean_difference": -0.53, "mean_absolute_difference_as_percent_of_the_mean_size": 68.7, "mean_absolute_difference_in_changes_between_members_as_percent_of_their_mean_size": 18.1}, "HISS against r²SCAN": {"on_each_member's_sign": {"agree": 5, "disagree": 1, "too_close_to_tell": 1}, "on_each_pair's_order": {"agree": 17, "disagree": 0, "too_close_to_tell": 4}, "mean_difference": -0.484, "mean_absolute_difference_as_percent_of_the_mean_size": 62.8, "mean_absolute_difference_in_changes_between_members_as_percent_of_their_mean_size": 13.4}, "HSE06, relaxed against r²SCAN": {"on_each_member's_sign": {"agree": 5, "disagree": 0, "too_close_to_tell": 1}, "on_each_pair's_order": {"agree": 12, "disagree": 0, "too_close_to_tell": 3}, "mean_difference": -0.227, "mean_absolute_difference_as_percent_of_the_mean_size": 31.4, "mean_absolute_difference_in_changes_between_members_as_percent_of_their_mean_size": 8.3}}}, {"quantity": "the mean over sites of the formation energy at charge +1, in eV", "methods_and_checks": [{"for": ["In:Mg:Zn = 3:1:2, in cells of 162 atoms, cooled at 30 K/ps", "In:Al:Zn = 3:1:2, in cells of 154 atoms, cooled at 30 K/ps", "In:Si:Zn = 3:1:2, in cells of 145 atoms, cooled at 30 K/ps", "In:Sn:Zn = 3:1:2, in cells of 145 atoms, cooled at 30 K/ps", "In:Hf:Zn = 3:1:2, in cells of 145 atoms, cooled at 30 K/ps"], "about": "Plane-wave PAW DFT, in periodic amorphous cells of 52 to 72 metal atoms that a learned potential quenched and r²SCAN relaxed. r²SCAN found the structures, and the hybrids are single points there. DD-PBE0 has 1/ε∞ of exact exchange, and HISS is a double range-separated hybrid. \"HSE06, relaxed\" is no single point, but has each structure converged again in HSE06. At each charge DFT relaxed starting structures about the site, and for a full shell that stayed there a learned potential proposed more. The lowest form at the site was taken, which needn't be the lowest in the cell. Where hops were searched, it then settled, step by step, into any lower minimum that it reaches with its electrons kept, either over less than 0.2 eV or, if that minimum is no hop away, by a way no higher than its lowest hop. Values are for the settled form unless they say otherwise. H was searched throughout one sphere, of radius 3.5 Å about an O, so its forms lie at different places. At +1 it's a hydroxyl. At −1 it was searched as H⁻ on metal, and separately as a hydroxyl beside two electrons that metals trap within 4.2 Å of the H, and a level takes the lower of those in each method unless it says otherwise. That second search mostly began by drawing two metals together as the O between them made way, or by making room for a lone pair on any Sn, Sb or Ge. It had no learned potential, hops or settling, so how fast its form arises is unknown, and charge 0 wasn't started from it. A formation energy has the Fermi level at the conduction edge, counts O from ½O₂ and H from ½H₂ at rest, and has Kumagai and Oba's correction for a charge's images. A level (q/q′) is the Fermi level at which those charges tie. Levels are counted from the same method's conduction edge in the perfect cell, with its atoms at rest, so a negative one is in the gap and a positive one in the band. A site that has no such form, as one that traps nothing, has no value. Two sites of a cell that give the same values, as where they lead to one form, count once. The methods share their sites, so they can agree on a difference that is only the sites' scatter, and the margin is only about one standard error of a difference. A random sample of defects was repeated, across some tens of amorphous oxides of In or Sn with various other cations. From each method's conduction edge, 136 levels lay on average 0.53 eV higher in r²SCAN than in the RPA with G₀W₀'s edge, and 0.38 higher in HSE06 (20 and 14% of G₀W₀'s gap). DD-PBE0's and HISS's differed from the RPA's by 2 and 4% of it (root mean squares), though their gaps are 19 and 23% wider. None of those was a one-electron level, or that of a hydroxyl's own search. Shallow forms may ionise in a larger cell. Nothing that this method gives for defects in this film has been checked against measurements. Against six measured amorphous oxides with Sn or Mg, HSE06's gaps were on average 31% too narrow, and HISS's and DD-PBE0's 12 and 15% off (root mean squares). What follows is of the same method in oxides of In, Ga and Zn alone. We found no measured thermodynamic level or formation energy of this defect in an amorphous film, so those and their trends with composition are unchecked. r²SCAN and HSE06 make H a shallow donor in crystalline ZnO, In₂O₃ and β-Ga₂O₃, as H or muonium is observed to be, while DD-PBE0 and HISS put its (+1/−1) level 0.3 eV under β-Ga₂O₃'s conduction edge. In dense amorphous InGaZnO₄ each method makes the lowest H⁺ stabler than the lowest H⁻ up to the conduction edge, in all eight cells, and in HSE06 no neutral atom was stable at any of 58 sites, as measured carriers and muons imply. A hydroxyl beside two trapped electrons, which was searched after that check, is stabler than the cell's lowest H⁺ at the edge in one of them in DD-PBE0 and HISS, and in none in r²SCAN or HSE06. With no bar set, H⁻'s filled level there (at the 50 or so sites where it stood out from the valence band) was on average 27% shallower in HSE06 than a measured state that grows with H but may be OH's, and 3 to 6% deeper in HISS and DD-PBE0. Five of hydrogen's harmonic wavenumbers in crystalline ZnO and In₂O₃ were 5.3% from measured ones in r²SCAN (root mean square, with the stretches' anharmonicity taken out), which just misses our bar of 5%. HSE06's gap of amorphous InGaZnO₄ is 21% under measured ones, and DD-PBE0's and HISS's are 8 to 9% over."}, {"for": ["In:Ga:Zn = 3:1:2, in cells of 168 atoms, cooled at 10 K/ps"], "about": "Plane-wave PAW DFT, in periodic amorphous cells of about 72 metal atoms that a learned potential quenched and r²SCAN relaxed. r²SCAN found the structures, and the hybrids are single points there. DD-PBE0 has 1/ε∞ of exact exchange, and HISS is a double range-separated hybrid. \"HSE06, relaxed\" is no single point, but has each structure converged again in HSE06. At each charge DFT relaxed starting structures about the site, and for a full shell that stayed there a learned potential proposed more. The lowest form at the site was taken, which needn't be the lowest in the cell. Where hops were searched, it then settled, step by step, into any lower minimum that it reaches with its electrons kept, either over less than 0.2 eV or, if that minimum is no hop away, by a way no higher than its lowest hop. Values are for the settled form unless they say otherwise. H was searched throughout one sphere, of radius 3.5 Å about an O, so its forms lie at different places. At +1 it's a hydroxyl. At −1 it was searched as H⁻ on metal, and separately as a hydroxyl beside two electrons that metals trap within 4.2 Å of the H, and a level takes the lower of those in each method unless it says otherwise. That second search mostly began by drawing two metals together as the O between them made way. It had no learned potential, hops or settling, so how fast its form arises is unknown, and charge 0 wasn't started from it. A formation energy has the Fermi level at the conduction edge, counts O from ½O₂ and H from ½H₂ at rest, and has Kumagai and Oba's correction for a charge's images. A level (q/q′) is the Fermi level at which those charges tie. Levels are counted from the same method's conduction edge in the perfect cell, with its atoms at rest, so a negative one is in the gap and a positive one in the band. A site that has no such form, as one that traps nothing, has no value. Two sites of a cell that give the same values, as where they lead to one form, count once. The methods share their sites, so they can agree on a difference that is only the sites' scatter, and the margin is only about one standard error of a difference. From each method's conduction edge, 29 levels lay on average 0.57 eV higher in r²SCAN than in the RPA with G₀W₀'s edge, and 0.40 higher in HSE06 (19 and 14% of G₀W₀'s gap). DD-PBE0's and HISS's differed from the RPA's by 2 and 5% of it (root mean squares), though their gaps are 17% wider. In a larger sample r²SCAN's offset from the RPA was about 60% greater in Ga₂O₃ than in In-rich films, and HSE06's 35% (from seven and eight levels), so both probably understate a fall in levels with Ga. Shallow forms may ionise in a larger cell, and are commonest in films with little Ga. We found no measured thermodynamic level or formation energy of this defect in an amorphous film, so those and their trends with composition are unchecked. r²SCAN and HSE06 make H a shallow donor in crystalline ZnO, In₂O₃ and β-Ga₂O₃, as H or muonium is observed to be, while DD-PBE0 and HISS put its (+1/−1) level 0.3 eV under β-Ga₂O₃'s conduction edge. In dense amorphous InGaZnO₄ each method makes the lowest H⁺ stabler than the lowest H⁻ up to the conduction edge, in all eight cells, and in HSE06 no neutral atom was stable at any of 58 sites, as measured carriers and muons imply. A hydroxyl beside two trapped electrons, which was searched after that check, is stabler than the cell's lowest H⁺ at the edge in one of them in DD-PBE0 and HISS, and in none in r²SCAN or HSE06. With no bar set, H⁻'s filled level there (at the 50 or so sites where it stood out from the valence band) was on average 27% shallower in HSE06 than a measured state that grows with H but may be OH's, and 3 to 6% deeper in HISS and DD-PBE0. Five of hydrogen's harmonic wavenumbers in crystalline ZnO and In₂O₃ were 5.3% from measured ones in r²SCAN (root mean square, with the stretches' anharmonicity taken out), which just misses our bar of 5%. HSE06's gap of amorphous InGaZnO₄ is 21% under measured ones, and DD-PBE0's and HISS's are 8 to 9% over."}, {"for": ["In:W:Zn = 3:1:2, in cells of 155 atoms, cooled at 30 K/ps"], "about": "Plane-wave PAW DFT, in periodic amorphous cells of 52 to 72 metal atoms that a learned potential quenched and r²SCAN relaxed. r²SCAN found the structures, and the hybrids are single points there. DD-PBE0 has 1/ε∞ of exact exchange, and HISS is a double range-separated hybrid. \"HSE06, relaxed\" is no single point, but has each structure converged again in HSE06. At each charge DFT relaxed starting structures about the site, and for a full shell that stayed there a learned potential proposed more. The lowest form at the site was taken, which needn't be the lowest in the cell. Where hops were searched, it then settled, step by step, into any lower minimum that it reaches with its electrons kept, either over less than 0.2 eV or, if that minimum is no hop away, by a way no higher than its lowest hop. Values are for the settled form unless they say otherwise. No search was made for single electrons on one or two W ions, which r²SCAN may not hold. H was searched throughout one sphere, of radius 3.5 Å about an O, so its forms lie at different places. At +1 it's a hydroxyl. At −1 it was searched as H⁻ on metal, and separately as a hydroxyl beside two electrons that metals trap within 4.2 Å of the H, and a level takes the lower of those in each method unless it says otherwise. That second search mostly began by drawing two metals together as the O between them made way, or by making room for a lone pair on any Sn, Sb or Ge. It had no learned potential, hops or settling, so how fast its form arises is unknown, and charge 0 wasn't started from it. A formation energy has the Fermi level at the conduction edge, counts O from ½O₂ and H from ½H₂ at rest, and has Kumagai and Oba's correction for a charge's images. A level (q/q′) is the Fermi level at which those charges tie. Levels are counted from the same method's conduction edge in the perfect cell, with its atoms at rest, so a negative one is in the gap and a positive one in the band. A site that has no such form, as one that traps nothing, has no value. Two sites of a cell that give the same values, as where they lead to one form, count once. The methods share their sites, so they can agree on a difference that is only the sites' scatter, and the margin is only about one standard error of a difference. A random sample of defects was repeated, across some tens of amorphous oxides of In or Sn with various other cations. From each method's conduction edge, 136 levels lay on average 0.53 eV higher in r²SCAN than in the RPA with G₀W₀'s edge, and 0.38 higher in HSE06 (20 and 14% of G₀W₀'s gap). DD-PBE0's and HISS's differed from the RPA's by 2 and 4% of it (root mean squares), though their gaps are 19 and 23% wider. None of those was a one-electron level, or that of a hydroxyl's own search. Shallow forms may ionise in a larger cell. Nothing that this method gives for defects in this film has been checked against measurements. Against six measured amorphous oxides with Sn or Mg, HSE06's gaps were on average 31% too narrow, and HISS's and DD-PBE0's 12 and 15% off (root mean squares). What follows is of the same method in oxides of In, Ga and Zn alone. We found no measured thermodynamic level or formation energy of this defect in an amorphous film, so those and their trends with composition are unchecked. r²SCAN and HSE06 make H a shallow donor in crystalline ZnO, In₂O₃ and β-Ga₂O₃, as H or muonium is observed to be, while DD-PBE0 and HISS put its (+1/−1) level 0.3 eV under β-Ga₂O₃'s conduction edge. In dense amorphous InGaZnO₄ each method makes the lowest H⁺ stabler than the lowest H⁻ up to the conduction edge, in all eight cells, and in HSE06 no neutral atom was stable at any of 58 sites, as measured carriers and muons imply. A hydroxyl beside two trapped electrons, which was searched after that check, is stabler than the cell's lowest H⁺ at the edge in one of them in DD-PBE0 and HISS, and in none in r²SCAN or HSE06. With no bar set, H⁻'s filled level there (at the 50 or so sites where it stood out from the valence band) was on average 27% shallower in HSE06 than a measured state that grows with H but may be OH's, and 3 to 6% deeper in HISS and DD-PBE0. Five of hydrogen's harmonic wavenumbers in crystalline ZnO and In₂O₃ were 5.3% from measured ones in r²SCAN (root mean square, with the stretches' anharmonicity taken out), which just misses our bar of 5%. HSE06's gap of amorphous InGaZnO₄ is 21% under measured ones, and DD-PBE0's and HISS's are 8 to 9% over."}], "members": [{"member": "In:Mg:Zn = 3:1:2, in cells of 162 atoms, cooled at 30 K/ps", "note": "Over 11 of 12 sites, with a standard error of about 0.08.", "r²SCAN": -0.98, "HSE06": -0.84, "DD-PBE0": -0.49, "HISS": -0.53, "HSE06, relaxed": -0.8}, {"member": "In:Al:Zn = 3:1:2, in cells of 154 atoms, cooled at 30 K/ps", "note": "Over 17 of 18 sites, with a standard error of about 0.06.", "r²SCAN": -0.94, "HSE06": -0.79, "DD-PBE0": -0.41, "HISS": -0.46, "HSE06, relaxed": -0.75}, {"member": "In:Ga:Zn = 3:1:2, in cells of 168 atoms, cooled at 10 K/ps", "note": "Over 26 of 28 sites, with a standard error of about 0.04.", "r²SCAN": -1.14, "HSE06": -0.99, "DD-PBE0": -0.66, "HISS": -0.66, "HSE06, relaxed": -0.95}, {"member": "In:Si:Zn = 3:1:2, in cells of 145 atoms, cooled at 30 K/ps", "note": "Over 18 of 18 sites, with a standard error of about 0.07.", "r²SCAN": -0.83, "HSE06": -0.68, "DD-PBE0": -0.27, "HISS": -0.37, "HSE06, relaxed": -0.63}, {"member": "In:Sn:Zn = 3:1:2, in cells of 145 atoms, cooled at 30 K/ps", "note": "Over 18 of 18 sites, with a standard error of about 0.04.", "r²SCAN": -1.26, "HSE06": -1.11, "DD-PBE0": -0.8, "HISS": -0.74, "HSE06, relaxed": -1.07}, {"member": "In:Hf:Zn = 3:1:2, in cells of 145 atoms, cooled at 30 K/ps", "note": "Over 18 of 18 sites, with a standard error of about 0.07.", "r²SCAN": -0.64, "HSE06": -0.48, "DD-PBE0": -0.17, "HISS": -0.16, "HSE06, relaxed": -0.45}, {"member": "In:W:Zn = 3:1:2, in cells of 155 atoms, cooled at 30 K/ps", "note": "Over 18 of 18 sites, with a standard error of about 0.05.", "r²SCAN": -0.54, "HSE06": -0.37, "DD-PBE0": -0.03, "HISS": -0.1, "HSE06, relaxed": -0.33}], "agreement": {"margin": 0.11, "all methods": {"on_each_member's_sign": {"agree": 6, "disagree": 0, "too_close_to_tell": 1}, "on_each_pair's_order": {"agree": 16, "disagree": 0, "too_close_to_tell": 5}}, "HSE06 against r²SCAN": {"on_each_member's_sign": {"agree": 7, "disagree": 0}, "on_each_pair's_order": {"agree": 18, "disagree": 0, "too_close_to_tell": 3}, "mean_difference": 0.153, "mean_absolute_difference_as_percent_of_the_mean_size": 16.9, "mean_absolute_difference_in_changes_between_members_as_percent_of_their_mean_size": 3.3}, "DD-PBE0 against r²SCAN": {"on_each_member's_sign": {"agree": 6, "disagree": 0, "too_close_to_tell": 1}, "on_each_pair's_order": {"agree": 17, "disagree": 0, "too_close_to_tell": 4}, "mean_difference": 0.5, "mean_absolute_difference_as_percent_of_the_mean_size": 55.3, "mean_absolute_difference_in_changes_between_members_as_percent_of_their_mean_size": 13.6}, "HISS against r²SCAN": {"on_each_member's_sign": {"agree": 6, "disagree": 0, "too_close_to_tell": 1}, "on_each_pair's_order": {"agree": 17, "disagree": 0, "too_close_to_tell": 4}, "mean_difference": 0.473, "mean_absolute_difference_as_percent_of_the_mean_size": 52.3, "mean_absolute_difference_in_changes_between_members_as_percent_of_their_mean_size": 9.7}, "HSE06, relaxed against r²SCAN": {"on_each_member's_sign": {"agree": 7, "disagree": 0}, "on_each_pair's_order": {"agree": 18, "disagree": 0, "too_close_to_tell": 3}, "mean_difference": 0.193, "mean_absolute_difference_as_percent_of_the_mean_size": 21.3, "mean_absolute_difference_in_changes_between_members_as_percent_of_their_mean_size": 3.3}}}, {"quantity": "the mean over sites of the formation energy at charge −1, in eV", "methods_and_checks": [{"for": ["In:Mg:Zn = 3:1:2, in cells of 162 atoms, cooled at 30 K/ps", "In:Al:Zn = 3:1:2, in cells of 154 atoms, cooled at 30 K/ps", "In:Si:Zn = 3:1:2, in cells of 145 atoms, cooled at 30 K/ps", "In:Sn:Zn = 3:1:2, in cells of 145 atoms, cooled at 30 K/ps", "In:Hf:Zn = 3:1:2, in cells of 145 atoms, cooled at 30 K/ps"], "about": "Plane-wave PAW DFT, in periodic amorphous cells of 52 to 72 metal atoms that a learned potential quenched and r²SCAN relaxed. r²SCAN found the structures, and the hybrids are single points there. DD-PBE0 has 1/ε∞ of exact exchange, and HISS is a double range-separated hybrid. \"HSE06, relaxed\" is no single point, but has each structure converged again in HSE06. At each charge DFT relaxed starting structures about the site, and for a full shell that stayed there a learned potential proposed more. The lowest form at the site was taken, which needn't be the lowest in the cell. Where hops were searched, it then settled, step by step, into any lower minimum that it reaches with its electrons kept, either over less than 0.2 eV or, if that minimum is no hop away, by a way no higher than its lowest hop. Values are for the settled form unless they say otherwise. H was searched throughout one sphere, of radius 3.5 Å about an O, so its forms lie at different places. At +1 it's a hydroxyl. At −1 it was searched as H⁻ on metal, and separately as a hydroxyl beside two electrons that metals trap within 4.2 Å of the H, and a level takes the lower of those in each method unless it says otherwise. That second search mostly began by drawing two metals together as the O between them made way, or by making room for a lone pair on any Sn, Sb or Ge. It had no learned potential, hops or settling, so how fast its form arises is unknown, and charge 0 wasn't started from it. A formation energy has the Fermi level at the conduction edge, counts O from ½O₂ and H from ½H₂ at rest, and has Kumagai and Oba's correction for a charge's images. A level (q/q′) is the Fermi level at which those charges tie. Levels are counted from the same method's conduction edge in the perfect cell, with its atoms at rest, so a negative one is in the gap and a positive one in the band. A site that has no such form, as one that traps nothing, has no value. Two sites of a cell that give the same values, as where they lead to one form, count once. The methods share their sites, so they can agree on a difference that is only the sites' scatter, and the margin is only about one standard error of a difference. A random sample of defects was repeated, across some tens of amorphous oxides of In or Sn with various other cations. From each method's conduction edge, 136 levels lay on average 0.53 eV higher in r²SCAN than in the RPA with G₀W₀'s edge, and 0.38 higher in HSE06 (20 and 14% of G₀W₀'s gap). DD-PBE0's and HISS's differed from the RPA's by 2 and 4% of it (root mean squares), though their gaps are 19 and 23% wider. None of those was a one-electron level, or that of a hydroxyl's own search. Shallow forms may ionise in a larger cell. Nothing that this method gives for defects in this film has been checked against measurements. Against six measured amorphous oxides with Sn or Mg, HSE06's gaps were on average 31% too narrow, and HISS's and DD-PBE0's 12 and 15% off (root mean squares). What follows is of the same method in oxides of In, Ga and Zn alone. We found no measured thermodynamic level or formation energy of this defect in an amorphous film, so those and their trends with composition are unchecked. r²SCAN and HSE06 make H a shallow donor in crystalline ZnO, In₂O₃ and β-Ga₂O₃, as H or muonium is observed to be, while DD-PBE0 and HISS put its (+1/−1) level 0.3 eV under β-Ga₂O₃'s conduction edge. In dense amorphous InGaZnO₄ each method makes the lowest H⁺ stabler than the lowest H⁻ up to the conduction edge, in all eight cells, and in HSE06 no neutral atom was stable at any of 58 sites, as measured carriers and muons imply. A hydroxyl beside two trapped electrons, which was searched after that check, is stabler than the cell's lowest H⁺ at the edge in one of them in DD-PBE0 and HISS, and in none in r²SCAN or HSE06. With no bar set, H⁻'s filled level there (at the 50 or so sites where it stood out from the valence band) was on average 27% shallower in HSE06 than a measured state that grows with H but may be OH's, and 3 to 6% deeper in HISS and DD-PBE0. Five of hydrogen's harmonic wavenumbers in crystalline ZnO and In₂O₃ were 5.3% from measured ones in r²SCAN (root mean square, with the stretches' anharmonicity taken out), which just misses our bar of 5%. HSE06's gap of amorphous InGaZnO₄ is 21% under measured ones, and DD-PBE0's and HISS's are 8 to 9% over."}, {"for": ["In:Ga:Zn = 3:1:2, in cells of 168 atoms, cooled at 10 K/ps"], "about": "Plane-wave PAW DFT, in periodic amorphous cells of about 72 metal atoms that a learned potential quenched and r²SCAN relaxed. r²SCAN found the structures, and the hybrids are single points there. DD-PBE0 has 1/ε∞ of exact exchange, and HISS is a double range-separated hybrid. \"HSE06, relaxed\" is no single point, but has each structure converged again in HSE06. At each charge DFT relaxed starting structures about the site, and for a full shell that stayed there a learned potential proposed more. The lowest form at the site was taken, which needn't be the lowest in the cell. Where hops were searched, it then settled, step by step, into any lower minimum that it reaches with its electrons kept, either over less than 0.2 eV or, if that minimum is no hop away, by a way no higher than its lowest hop. Values are for the settled form unless they say otherwise. H was searched throughout one sphere, of radius 3.5 Å about an O, so its forms lie at different places. At +1 it's a hydroxyl. At −1 it was searched as H⁻ on metal, and separately as a hydroxyl beside two electrons that metals trap within 4.2 Å of the H, and a level takes the lower of those in each method unless it says otherwise. That second search mostly began by drawing two metals together as the O between them made way. It had no learned potential, hops or settling, so how fast its form arises is unknown, and charge 0 wasn't started from it. A formation energy has the Fermi level at the conduction edge, counts O from ½O₂ and H from ½H₂ at rest, and has Kumagai and Oba's correction for a charge's images. A level (q/q′) is the Fermi level at which those charges tie. Levels are counted from the same method's conduction edge in the perfect cell, with its atoms at rest, so a negative one is in the gap and a positive one in the band. A site that has no such form, as one that traps nothing, has no value. Two sites of a cell that give the same values, as where they lead to one form, count once. The methods share their sites, so they can agree on a difference that is only the sites' scatter, and the margin is only about one standard error of a difference. From each method's conduction edge, 29 levels lay on average 0.57 eV higher in r²SCAN than in the RPA with G₀W₀'s edge, and 0.40 higher in HSE06 (19 and 14% of G₀W₀'s gap). DD-PBE0's and HISS's differed from the RPA's by 2 and 5% of it (root mean squares), though their gaps are 17% wider. In a larger sample r²SCAN's offset from the RPA was about 60% greater in Ga₂O₃ than in In-rich films, and HSE06's 35% (from seven and eight levels), so both probably understate a fall in levels with Ga. Shallow forms may ionise in a larger cell, and are commonest in films with little Ga. We found no measured thermodynamic level or formation energy of this defect in an amorphous film, so those and their trends with composition are unchecked. r²SCAN and HSE06 make H a shallow donor in crystalline ZnO, In₂O₃ and β-Ga₂O₃, as H or muonium is observed to be, while DD-PBE0 and HISS put its (+1/−1) level 0.3 eV under β-Ga₂O₃'s conduction edge. In dense amorphous InGaZnO₄ each method makes the lowest H⁺ stabler than the lowest H⁻ up to the conduction edge, in all eight cells, and in HSE06 no neutral atom was stable at any of 58 sites, as measured carriers and muons imply. A hydroxyl beside two trapped electrons, which was searched after that check, is stabler than the cell's lowest H⁺ at the edge in one of them in DD-PBE0 and HISS, and in none in r²SCAN or HSE06. With no bar set, H⁻'s filled level there (at the 50 or so sites where it stood out from the valence band) was on average 27% shallower in HSE06 than a measured state that grows with H but may be OH's, and 3 to 6% deeper in HISS and DD-PBE0. Five of hydrogen's harmonic wavenumbers in crystalline ZnO and In₂O₃ were 5.3% from measured ones in r²SCAN (root mean square, with the stretches' anharmonicity taken out), which just misses our bar of 5%. HSE06's gap of amorphous InGaZnO₄ is 21% under measured ones, and DD-PBE0's and HISS's are 8 to 9% over."}, {"for": ["In:W:Zn = 3:1:2, in cells of 155 atoms, cooled at 30 K/ps"], "about": "Plane-wave PAW DFT, in periodic amorphous cells of 52 to 72 metal atoms that a learned potential quenched and r²SCAN relaxed. r²SCAN found the structures, and the hybrids are single points there. DD-PBE0 has 1/ε∞ of exact exchange, and HISS is a double range-separated hybrid. \"HSE06, relaxed\" is no single point, but has each structure converged again in HSE06. At each charge DFT relaxed starting structures about the site, and for a full shell that stayed there a learned potential proposed more. The lowest form at the site was taken, which needn't be the lowest in the cell. Where hops were searched, it then settled, step by step, into any lower minimum that it reaches with its electrons kept, either over less than 0.2 eV or, if that minimum is no hop away, by a way no higher than its lowest hop. Values are for the settled form unless they say otherwise. No search was made for single electrons on one or two W ions, which r²SCAN may not hold. H was searched throughout one sphere, of radius 3.5 Å about an O, so its forms lie at different places. At +1 it's a hydroxyl. At −1 it was searched as H⁻ on metal, and separately as a hydroxyl beside two electrons that metals trap within 4.2 Å of the H, and a level takes the lower of those in each method unless it says otherwise. That second search mostly began by drawing two metals together as the O between them made way, or by making room for a lone pair on any Sn, Sb or Ge. It had no learned potential, hops or settling, so how fast its form arises is unknown, and charge 0 wasn't started from it. A formation energy has the Fermi level at the conduction edge, counts O from ½O₂ and H from ½H₂ at rest, and has Kumagai and Oba's correction for a charge's images. A level (q/q′) is the Fermi level at which those charges tie. Levels are counted from the same method's conduction edge in the perfect cell, with its atoms at rest, so a negative one is in the gap and a positive one in the band. A site that has no such form, as one that traps nothing, has no value. Two sites of a cell that give the same values, as where they lead to one form, count once. The methods share their sites, so they can agree on a difference that is only the sites' scatter, and the margin is only about one standard error of a difference. A random sample of defects was repeated, across some tens of amorphous oxides of In or Sn with various other cations. From each method's conduction edge, 136 levels lay on average 0.53 eV higher in r²SCAN than in the RPA with G₀W₀'s edge, and 0.38 higher in HSE06 (20 and 14% of G₀W₀'s gap). DD-PBE0's and HISS's differed from the RPA's by 2 and 4% of it (root mean squares), though their gaps are 19 and 23% wider. None of those was a one-electron level, or that of a hydroxyl's own search. Shallow forms may ionise in a larger cell. Nothing that this method gives for defects in this film has been checked against measurements. Against six measured amorphous oxides with Sn or Mg, HSE06's gaps were on average 31% too narrow, and HISS's and DD-PBE0's 12 and 15% off (root mean squares). What follows is of the same method in oxides of In, Ga and Zn alone. We found no measured thermodynamic level or formation energy of this defect in an amorphous film, so those and their trends with composition are unchecked. r²SCAN and HSE06 make H a shallow donor in crystalline ZnO, In₂O₃ and β-Ga₂O₃, as H or muonium is observed to be, while DD-PBE0 and HISS put its (+1/−1) level 0.3 eV under β-Ga₂O₃'s conduction edge. In dense amorphous InGaZnO₄ each method makes the lowest H⁺ stabler than the lowest H⁻ up to the conduction edge, in all eight cells, and in HSE06 no neutral atom was stable at any of 58 sites, as measured carriers and muons imply. A hydroxyl beside two trapped electrons, which was searched after that check, is stabler than the cell's lowest H⁺ at the edge in one of them in DD-PBE0 and HISS, and in none in r²SCAN or HSE06. With no bar set, H⁻'s filled level there (at the 50 or so sites where it stood out from the valence band) was on average 27% shallower in HSE06 than a measured state that grows with H but may be OH's, and 3 to 6% deeper in HISS and DD-PBE0. Five of hydrogen's harmonic wavenumbers in crystalline ZnO and In₂O₃ were 5.3% from measured ones in r²SCAN (root mean square, with the stretches' anharmonicity taken out), which just misses our bar of 5%. HSE06's gap of amorphous InGaZnO₄ is 21% under measured ones, and DD-PBE0's and HISS's are 8 to 9% over."}], "members": [{"member": "In:Mg:Zn = 3:1:2, in cells of 162 atoms, cooled at 30 K/ps", "note": "Over 12 of 12 sites, with a standard error of about 0.11. At 4 of those 12 sites it rests on a form that is shallow in r²SCAN, with a filled level over the conduction edge or within 0.3 eV of it, and half or more of such forms ionised in a larger cell of an In–Ga–Zn oxide.", "r²SCAN": 0.7, "HSE06": 0.54, "DD-PBE0": 0.19, "HISS": 0.31, "HSE06, relaxed": 0.5}, {"member": "In:Al:Zn = 3:1:2, in cells of 154 atoms, cooled at 30 K/ps", "note": "Over 17 of 18 sites, with a standard error of about 0.08. At 10 of those 17 sites it rests on a form that is shallow in r²SCAN, with a filled level over the conduction edge or within 0.3 eV of it, and half or more of such forms ionised in a larger cell of an In–Ga–Zn oxide.", "r²SCAN": 0.68, "HSE06": 0.46, "DD-PBE0": 0.08, "HISS": 0.21, "HSE06, relaxed": 0.41}, {"member": "In:Ga:Zn = 3:1:2, in cells of 168 atoms, cooled at 10 K/ps", "note": "Over 26 of 28 sites, with a standard error of about 0.09. At 12 of those 26 sites it rests on a form that is shallow in r²SCAN, with a filled level over the conduction edge or within 0.3 eV of it, and half or more of such forms ionised in a larger cell.", "r²SCAN": 1.02, "HSE06": 0.86, "DD-PBE0": 0.53, "HISS": 0.58, "HSE06, relaxed": 0.82}, {"member": "In:Si:Zn = 3:1:2, in cells of 145 atoms, cooled at 30 K/ps", "note": "Over 18 of 18 sites, with a standard error of about 0.11. At 6 of those 18 sites it rests on a form that is shallow in r²SCAN, with a filled level over the conduction edge or within 0.3 eV of it, and half or more of such forms ionised in a larger cell of an In–Ga–Zn oxide.", "r²SCAN": 0.61, "HSE06": 0.37, "DD-PBE0": -0.06, "HISS": 0.02, "HSE06, relaxed": 0.32}, {"member": "In:Sn:Zn = 3:1:2, in cells of 145 atoms, cooled at 30 K/ps", "note": "Over 16 of 18 sites, with a standard error of about 0.07. At 11 of those 16 sites it rests on a form that is shallow in r²SCAN, with a filled level over the conduction edge or within 0.3 eV of it, and half or more of such forms ionised in a larger cell of an In–Ga–Zn oxide.", "r²SCAN": 0.89, "HSE06": 0.69, "DD-PBE0": 0.38, "HISS": 0.4, "HSE06, relaxed": 0.63}, {"member": "In:Hf:Zn = 3:1:2, in cells of 145 atoms, cooled at 30 K/ps", "note": "Over 18 of 18 sites, with a standard error of about 0.08. At 4 of those 18 sites it rests on a form that is shallow in r²SCAN, with a filled level over the conduction edge or within 0.3 eV of it, and half or more of such forms ionised in a larger cell of an In–Ga–Zn oxide.", "r²SCAN": 0.55, "HSE06": 0.34, "DD-PBE0": 0.02, "HISS": 0.04, "HSE06, relaxed": 0.3}, {"member": "In:W:Zn = 3:1:2, in cells of 155 atoms, cooled at 30 K/ps", "note": "Over 17 of 18 sites, with a standard error of about 0.12.", "r²SCAN": -0.05, "HSE06": -0.32, "DD-PBE0": -0.66, "HISS": -0.59, "HSE06, relaxed": -0.34}], "agreement": {"margin": 0.17, "all methods": {"on_each_member's_sign": {"agree": 3, "disagree": 0, "too_close_to_tell": 4}, "on_each_pair's_order": {"agree": 13, "disagree": 0, "too_close_to_tell": 8}}, "HSE06 against r²SCAN": {"on_each_member's_sign": {"agree": 6, "disagree": 0, "too_close_to_tell": 1}, "on_each_pair's_order": {"agree": 13, "disagree": 0, "too_close_to_tell": 8}, "mean_difference": -0.209, "mean_absolute_difference_as_percent_of_the_mean_size": 32.4, "mean_absolute_difference_in_changes_between_members_as_percent_of_their_mean_size": 12.8}, "DD-PBE0 against r²SCAN": {"on_each_member's_sign": {"agree": 3, "disagree": 0, "too_close_to_tell": 4}, "on_each_pair's_order": {"agree": 14, "disagree": 0, "too_close_to_tell": 7}, "mean_difference": -0.56, "mean_absolute_difference_as_percent_of_the_mean_size": 87.1, "mean_absolute_difference_in_changes_between_members_as_percent_of_their_mean_size": 20.9}, "HISS against r²SCAN": {"on_each_member's_sign": {"agree": 4, "disagree": 0, "too_close_to_tell": 3}, "on_each_pair's_order": {"agree": 13, "disagree": 0, "too_close_to_tell": 8}, "mean_difference": -0.49, "mean_absolute_difference_as_percent_of_the_mean_size": 76.2, "mean_absolute_difference_in_changes_between_members_as_percent_of_their_mean_size": 21.1}, "HSE06, relaxed against r²SCAN": {"on_each_member's_sign": {"agree": 6, "disagree": 0, "too_close_to_tell": 1}, "on_each_pair's_order": {"agree": 13, "disagree": 0, "too_close_to_tell": 8}, "mean_difference": -0.251, "mean_absolute_difference_as_percent_of_the_mean_size": 39.1, "mean_absolute_difference_in_changes_between_members_as_percent_of_their_mean_size": 11.8}}}, {"quantity": "the mean over sites of the highest filled Kohn–Sham level with over 8% on H, where that is near or over the valence edge, at charge −1, from the conduction edge, in eV", "methods_and_checks": [{"for": ["In:Mg:Zn = 3:1:2, in cells of 162 atoms, cooled at 30 K/ps", "In:Al:Zn = 3:1:2, in cells of 154 atoms, cooled at 30 K/ps", "In:Si:Zn = 3:1:2, in cells of 145 atoms, cooled at 30 K/ps", "In:Sn:Zn = 3:1:2, in cells of 145 atoms, cooled at 30 K/ps", "In:Hf:Zn = 3:1:2, in cells of 145 atoms, cooled at 30 K/ps"], "about": "Plane-wave PAW DFT, in periodic amorphous cells of 52 to 72 metal atoms that a learned potential quenched and r²SCAN relaxed. r²SCAN found the structures, and the hybrids are single points there. DD-PBE0 has 1/ε∞ of exact exchange, and HISS is a double range-separated hybrid. \"HSE06, relaxed\" is no single point, but has each structure converged again in HSE06. At each charge DFT relaxed starting structures about the site, and for a full shell that stayed there a learned potential proposed more. The lowest form at the site was taken, which needn't be the lowest in the cell. Where hops were searched, it then settled, step by step, into any lower minimum that it reaches with its electrons kept, either over less than 0.2 eV or, if that minimum is no hop away, by a way no higher than its lowest hop. Values are for the settled form unless they say otherwise. H was searched throughout one sphere, of radius 3.5 Å about an O, so its forms lie at different places. At +1 it's a hydroxyl. At −1 it was searched as H⁻ on metal, and separately as a hydroxyl beside two electrons that metals trap within 4.2 Å of the H, and a level takes the lower of those in each method unless it says otherwise. That second search mostly began by drawing two metals together as the O between them made way, or by making room for a lone pair on any Sn, Sb or Ge. It had no learned potential, hops or settling, so how fast its form arises is unknown, and charge 0 wasn't started from it. A formation energy has the Fermi level at the conduction edge, counts O from ½O₂ and H from ½H₂ at rest, and has Kumagai and Oba's correction for a charge's images. A level (q/q′) is the Fermi level at which those charges tie. Levels are counted from the same method's conduction edge in the perfect cell, with its atoms at rest, so a negative one is in the gap and a positive one in the band. A site that has no such form, as one that traps nothing, has no value. Two sites of a cell that give the same values, as where they lead to one form, count once. The methods share their sites, so they can agree on a difference that is only the sites' scatter, and the margin is only about one standard error of a difference. A random sample of defects was repeated, across some tens of amorphous oxides of In or Sn with various other cations. From each method's conduction edge, 136 levels lay on average 0.53 eV higher in r²SCAN than in the RPA with G₀W₀'s edge, and 0.38 higher in HSE06 (20 and 14% of G₀W₀'s gap). DD-PBE0's and HISS's differed from the RPA's by 2 and 4% of it (root mean squares), though their gaps are 19 and 23% wider. None of those was a one-electron level, or that of a hydroxyl's own search. Shallow forms may ionise in a larger cell. Nothing that this method gives for defects in this film has been checked against measurements. Against six measured amorphous oxides with Sn or Mg, HSE06's gaps were on average 31% too narrow, and HISS's and DD-PBE0's 12 and 15% off (root mean squares). What follows is of the same method in oxides of In, Ga and Zn alone. We found no measured thermodynamic level or formation energy of this defect in an amorphous film, so those and their trends with composition are unchecked. r²SCAN and HSE06 make H a shallow donor in crystalline ZnO, In₂O₃ and β-Ga₂O₃, as H or muonium is observed to be, while DD-PBE0 and HISS put its (+1/−1) level 0.3 eV under β-Ga₂O₃'s conduction edge. In dense amorphous InGaZnO₄ each method makes the lowest H⁺ stabler than the lowest H⁻ up to the conduction edge, in all eight cells, and in HSE06 no neutral atom was stable at any of 58 sites, as measured carriers and muons imply. A hydroxyl beside two trapped electrons, which was searched after that check, is stabler than the cell's lowest H⁺ at the edge in one of them in DD-PBE0 and HISS, and in none in r²SCAN or HSE06. With no bar set, H⁻'s filled level there (at the 50 or so sites where it stood out from the valence band) was on average 27% shallower in HSE06 than a measured state that grows with H but may be OH's, and 3 to 6% deeper in HISS and DD-PBE0. Five of hydrogen's harmonic wavenumbers in crystalline ZnO and In₂O₃ were 5.3% from measured ones in r²SCAN (root mean square, with the stretches' anharmonicity taken out), which just misses our bar of 5%. HSE06's gap of amorphous InGaZnO₄ is 21% under measured ones, and DD-PBE0's and HISS's are 8 to 9% over."}, {"for": ["In:Ga:Zn = 3:1:2, in cells of 168 atoms, cooled at 10 K/ps"], "about": "Plane-wave PAW DFT, in periodic amorphous cells of about 72 metal atoms that a learned potential quenched and r²SCAN relaxed. r²SCAN found the structures, and the hybrids are single points there. DD-PBE0 has 1/ε∞ of exact exchange, and HISS is a double range-separated hybrid. \"HSE06, relaxed\" is no single point, but has each structure converged again in HSE06. At each charge DFT relaxed starting structures about the site, and for a full shell that stayed there a learned potential proposed more. The lowest form at the site was taken, which needn't be the lowest in the cell. Where hops were searched, it then settled, step by step, into any lower minimum that it reaches with its electrons kept, either over less than 0.2 eV or, if that minimum is no hop away, by a way no higher than its lowest hop. Values are for the settled form unless they say otherwise. H was searched throughout one sphere, of radius 3.5 Å about an O, so its forms lie at different places. At +1 it's a hydroxyl. At −1 it was searched as H⁻ on metal, and separately as a hydroxyl beside two electrons that metals trap within 4.2 Å of the H, and a level takes the lower of those in each method unless it says otherwise. That second search mostly began by drawing two metals together as the O between them made way. It had no learned potential, hops or settling, so how fast its form arises is unknown, and charge 0 wasn't started from it. A formation energy has the Fermi level at the conduction edge, counts O from ½O₂ and H from ½H₂ at rest, and has Kumagai and Oba's correction for a charge's images. A level (q/q′) is the Fermi level at which those charges tie. Levels are counted from the same method's conduction edge in the perfect cell, with its atoms at rest, so a negative one is in the gap and a positive one in the band. A site that has no such form, as one that traps nothing, has no value. Two sites of a cell that give the same values, as where they lead to one form, count once. The methods share their sites, so they can agree on a difference that is only the sites' scatter, and the margin is only about one standard error of a difference. From each method's conduction edge, 29 levels lay on average 0.57 eV higher in r²SCAN than in the RPA with G₀W₀'s edge, and 0.40 higher in HSE06 (19 and 14% of G₀W₀'s gap). DD-PBE0's and HISS's differed from the RPA's by 2 and 5% of it (root mean squares), though their gaps are 17% wider. In a larger sample r²SCAN's offset from the RPA was about 60% greater in Ga₂O₃ than in In-rich films, and HSE06's 35% (from seven and eight levels), so both probably understate a fall in levels with Ga. Shallow forms may ionise in a larger cell, and are commonest in films with little Ga. We found no measured thermodynamic level or formation energy of this defect in an amorphous film, so those and their trends with composition are unchecked. r²SCAN and HSE06 make H a shallow donor in crystalline ZnO, In₂O₃ and β-Ga₂O₃, as H or muonium is observed to be, while DD-PBE0 and HISS put its (+1/−1) level 0.3 eV under β-Ga₂O₃'s conduction edge. In dense amorphous InGaZnO₄ each method makes the lowest H⁺ stabler than the lowest H⁻ up to the conduction edge, in all eight cells, and in HSE06 no neutral atom was stable at any of 58 sites, as measured carriers and muons imply. A hydroxyl beside two trapped electrons, which was searched after that check, is stabler than the cell's lowest H⁺ at the edge in one of them in DD-PBE0 and HISS, and in none in r²SCAN or HSE06. With no bar set, H⁻'s filled level there (at the 50 or so sites where it stood out from the valence band) was on average 27% shallower in HSE06 than a measured state that grows with H but may be OH's, and 3 to 6% deeper in HISS and DD-PBE0. Five of hydrogen's harmonic wavenumbers in crystalline ZnO and In₂O₃ were 5.3% from measured ones in r²SCAN (root mean square, with the stretches' anharmonicity taken out), which just misses our bar of 5%. HSE06's gap of amorphous InGaZnO₄ is 21% under measured ones, and DD-PBE0's and HISS's are 8 to 9% over."}, {"for": ["In:W:Zn = 3:1:2, in cells of 155 atoms, cooled at 30 K/ps"], "about": "Plane-wave PAW DFT, in periodic amorphous cells of 52 to 72 metal atoms that a learned potential quenched and r²SCAN relaxed. r²SCAN found the structures, and the hybrids are single points there. DD-PBE0 has 1/ε∞ of exact exchange, and HISS is a double range-separated hybrid. \"HSE06, relaxed\" is no single point, but has each structure converged again in HSE06. At each charge DFT relaxed starting structures about the site, and for a full shell that stayed there a learned potential proposed more. The lowest form at the site was taken, which needn't be the lowest in the cell. Where hops were searched, it then settled, step by step, into any lower minimum that it reaches with its electrons kept, either over less than 0.2 eV or, if that minimum is no hop away, by a way no higher than its lowest hop. Values are for the settled form unless they say otherwise. No search was made for single electrons on one or two W ions, which r²SCAN may not hold. H was searched throughout one sphere, of radius 3.5 Å about an O, so its forms lie at different places. At +1 it's a hydroxyl. At −1 it was searched as H⁻ on metal, and separately as a hydroxyl beside two electrons that metals trap within 4.2 Å of the H, and a level takes the lower of those in each method unless it says otherwise. That second search mostly began by drawing two metals together as the O between them made way, or by making room for a lone pair on any Sn, Sb or Ge. It had no learned potential, hops or settling, so how fast its form arises is unknown, and charge 0 wasn't started from it. A formation energy has the Fermi level at the conduction edge, counts O from ½O₂ and H from ½H₂ at rest, and has Kumagai and Oba's correction for a charge's images. A level (q/q′) is the Fermi level at which those charges tie. Levels are counted from the same method's conduction edge in the perfect cell, with its atoms at rest, so a negative one is in the gap and a positive one in the band. A site that has no such form, as one that traps nothing, has no value. Two sites of a cell that give the same values, as where they lead to one form, count once. The methods share their sites, so they can agree on a difference that is only the sites' scatter, and the margin is only about one standard error of a difference. A random sample of defects was repeated, across some tens of amorphous oxides of In or Sn with various other cations. From each method's conduction edge, 136 levels lay on average 0.53 eV higher in r²SCAN than in the RPA with G₀W₀'s edge, and 0.38 higher in HSE06 (20 and 14% of G₀W₀'s gap). DD-PBE0's and HISS's differed from the RPA's by 2 and 4% of it (root mean squares), though their gaps are 19 and 23% wider. None of those was a one-electron level, or that of a hydroxyl's own search. Shallow forms may ionise in a larger cell. Nothing that this method gives for defects in this film has been checked against measurements. Against six measured amorphous oxides with Sn or Mg, HSE06's gaps were on average 31% too narrow, and HISS's and DD-PBE0's 12 and 15% off (root mean squares). What follows is of the same method in oxides of In, Ga and Zn alone. We found no measured thermodynamic level or formation energy of this defect in an amorphous film, so those and their trends with composition are unchecked. r²SCAN and HSE06 make H a shallow donor in crystalline ZnO, In₂O₃ and β-Ga₂O₃, as H or muonium is observed to be, while DD-PBE0 and HISS put its (+1/−1) level 0.3 eV under β-Ga₂O₃'s conduction edge. In dense amorphous InGaZnO₄ each method makes the lowest H⁺ stabler than the lowest H⁻ up to the conduction edge, in all eight cells, and in HSE06 no neutral atom was stable at any of 58 sites, as measured carriers and muons imply. A hydroxyl beside two trapped electrons, which was searched after that check, is stabler than the cell's lowest H⁺ at the edge in one of them in DD-PBE0 and HISS, and in none in r²SCAN or HSE06. With no bar set, H⁻'s filled level there (at the 50 or so sites where it stood out from the valence band) was on average 27% shallower in HSE06 than a measured state that grows with H but may be OH's, and 3 to 6% deeper in HISS and DD-PBE0. Five of hydrogen's harmonic wavenumbers in crystalline ZnO and In₂O₃ were 5.3% from measured ones in r²SCAN (root mean square, with the stretches' anharmonicity taken out), which just misses our bar of 5%. HSE06's gap of amorphous InGaZnO₄ is 21% under measured ones, and DD-PBE0's and HISS's are 8 to 9% over."}], "members": [{"member": "In:Mg:Zn = 3:1:2, in cells of 162 atoms, cooled at 30 K/ps", "note": "Over 10 of 12 sites, with a standard error of about 0.04. It leaves out any site whose level is buried in the valence band in one of these methods, and so may be too shallow.", "r²SCAN": -0.88, "HSE06": -1.72, "DD-PBE0": -2.53, "HISS": -2.49, "HSE06, relaxed": -1.78}, {"member": "In:Al:Zn = 3:1:2, in cells of 154 atoms, cooled at 30 K/ps", "note": "Over 14 of 18 sites, with a standard error of about 0.05. It leaves out any site whose level is buried in the valence band in one of these methods, and so may be too shallow.", "HSE06": -1.91, "DD-PBE0": -2.81, "HISS": -2.71, "HSE06, relaxed": -1.97}, {"member": "In:Ga:Zn = 3:1:2, in cells of 168 atoms, cooled at 10 K/ps", "note": "Over 21 of 28 sites, with a standard error of about 0.04. It leaves out any site whose level is buried in the valence band in one of these methods, and so may be too shallow.", "r²SCAN": -0.93, "HSE06": -1.82, "DD-PBE0": -2.59, "HISS": -2.61, "HSE06, relaxed": -1.88}, {"member": "In:Si:Zn = 3:1:2, in cells of 145 atoms, cooled at 30 K/ps", "note": "Over 14 of 18 sites, with a standard error of about 0.09. It leaves out any site whose level is buried in the valence band in one of these methods, and so may be too shallow.", "HSE06": -2.06, "DD-PBE0": -3.04, "HISS": -2.86, "HSE06, relaxed": -2.13}, {"member": "In:Sn:Zn = 3:1:2, in cells of 145 atoms, cooled at 30 K/ps", "note": "Over 16 of 18 sites, with a standard error of about 0.04. It leaves out any site whose level is buried in the valence band in one of these methods, and so may be too shallow.", "HSE06": -1.68, "DD-PBE0": -2.37, "HISS": -2.5, "HSE06, relaxed": -1.75}, {"member": "In:Hf:Zn = 3:1:2, in cells of 145 atoms, cooled at 30 K/ps", "note": "Over 16 of 18 sites, with a standard error of about 0.06. It leaves out any site whose level is buried in the valence band in one of these methods, and so may be too shallow.", "HISS": -3.12}, {"member": "In:W:Zn = 3:1:2, in cells of 155 atoms, cooled at 30 K/ps", "note": "Over 10 of 18 sites, with a standard error of about 0.09. It leaves out any site whose level is buried in the valence band in one of these methods, and so may be too shallow.", "HISS": -3.44, "HSE06, relaxed": -2.7}], "agreement": {"margin": 0.13, "all methods": {"on_each_member's_sign": {"agree": 6, "disagree": 0}, "on_each_pair's_order": {"agree": 11, "disagree": 0, "too_close_to_tell": 4}}, "HSE06, relaxed against HISS": {"on_each_member's_sign": {"agree": 6, "disagree": 0}, "on_each_pair's_order": {"agree": 11, "disagree": 0, "too_close_to_tell": 4}, "mean_difference": 0.733, "mean_absolute_difference_as_percent_of_the_mean_size": 26.5, "mean_absolute_difference_in_changes_between_members_as_percent_of_their_mean_size": 4.0}, "HSE06 against HISS": {"on_each_member's_sign": {"agree": 5, "disagree": 0}, "on_each_pair's_order": {"agree": 6, "disagree": 0, "too_close_to_tell": 4}, "mean_difference": 0.796, "mean_absolute_difference_as_percent_of_the_mean_size": 30.2, "mean_absolute_difference_in_changes_between_members_as_percent_of_their_mean_size": 11.6}, "DD-PBE0 against HISS": {"on_each_member's_sign": {"agree": 5, "disagree": 0}, "on_each_pair's_order": {"agree": 6, "disagree": 0, "too_close_to_tell": 4}, "mean_difference": -0.034, "mean_absolute_difference_as_percent_of_the_mean_size": 3.6, "mean_absolute_difference_in_changes_between_members_as_percent_of_their_mean_size": 77.9}, "r²SCAN against HISS": {"on_each_member's_sign": {"agree": 2, "disagree": 0}, "on_each_pair's_order": {"agree": 0, "disagree": 0, "too_close_to_tell": 1}, "mean_difference": 1.65, "mean_absolute_difference_as_percent_of_the_mean_size": 64.5, "mean_absolute_difference_in_changes_between_members_as_percent_of_their_mean_size": null}}}, {"quantity": "the mean over sites of the trapped electrons' Kohn–Sham level, where it's the highest filled one, at charge −1, from the conduction edge, in eV", "methods_and_checks": [{"for": ["In:Mg:Zn = 3:1:2, in cells of 162 atoms, cooled at 30 K/ps", "In:Al:Zn = 3:1:2, in cells of 154 atoms, cooled at 30 K/ps", "In:Si:Zn = 3:1:2, in cells of 145 atoms, cooled at 30 K/ps", "In:Sn:Zn = 3:1:2, in cells of 145 atoms, cooled at 30 K/ps", "In:Hf:Zn = 3:1:2, in cells of 145 atoms, cooled at 30 K/ps"], "about": "Plane-wave PAW DFT, in periodic amorphous cells of 52 to 72 metal atoms that a learned potential quenched and r²SCAN relaxed. r²SCAN found the structures, and the hybrids are single points there. DD-PBE0 has 1/ε∞ of exact exchange, and HISS is a double range-separated hybrid. \"HSE06, relaxed\" is no single point, but has each structure converged again in HSE06. At each charge DFT relaxed starting structures about the site, and for a full shell that stayed there a learned potential proposed more. The lowest form at the site was taken, which needn't be the lowest in the cell. Where hops were searched, it then settled, step by step, into any lower minimum that it reaches with its electrons kept, either over less than 0.2 eV or, if that minimum is no hop away, by a way no higher than its lowest hop. Values are for the settled form unless they say otherwise. H was searched throughout one sphere, of radius 3.5 Å about an O, so its forms lie at different places. At +1 it's a hydroxyl. At −1 it was searched as H⁻ on metal, and separately as a hydroxyl beside two electrons that metals trap within 4.2 Å of the H, and a level takes the lower of those in each method unless it says otherwise. That second search mostly began by drawing two metals together as the O between them made way, or by making room for a lone pair on any Sn, Sb or Ge. It had no learned potential, hops or settling, so how fast its form arises is unknown, and charge 0 wasn't started from it. A formation energy has the Fermi level at the conduction edge, counts O from ½O₂ and H from ½H₂ at rest, and has Kumagai and Oba's correction for a charge's images. A level (q/q′) is the Fermi level at which those charges tie. Levels are counted from the same method's conduction edge in the perfect cell, with its atoms at rest, so a negative one is in the gap and a positive one in the band. A site that has no such form, as one that traps nothing, has no value. Two sites of a cell that give the same values, as where they lead to one form, count once. The methods share their sites, so they can agree on a difference that is only the sites' scatter, and the margin is only about one standard error of a difference. A random sample of defects was repeated, across some tens of amorphous oxides of In or Sn with various other cations. From each method's conduction edge, 136 levels lay on average 0.53 eV higher in r²SCAN than in the RPA with G₀W₀'s edge, and 0.38 higher in HSE06 (20 and 14% of G₀W₀'s gap). DD-PBE0's and HISS's differed from the RPA's by 2 and 4% of it (root mean squares), though their gaps are 19 and 23% wider. None of those was a one-electron level, or that of a hydroxyl's own search. Shallow forms may ionise in a larger cell. Nothing that this method gives for defects in this film has been checked against measurements. Against six measured amorphous oxides with Sn or Mg, HSE06's gaps were on average 31% too narrow, and HISS's and DD-PBE0's 12 and 15% off (root mean squares). What follows is of the same method in oxides of In, Ga and Zn alone. We found no measured thermodynamic level or formation energy of this defect in an amorphous film, so those and their trends with composition are unchecked. r²SCAN and HSE06 make H a shallow donor in crystalline ZnO, In₂O₃ and β-Ga₂O₃, as H or muonium is observed to be, while DD-PBE0 and HISS put its (+1/−1) level 0.3 eV under β-Ga₂O₃'s conduction edge. In dense amorphous InGaZnO₄ each method makes the lowest H⁺ stabler than the lowest H⁻ up to the conduction edge, in all eight cells, and in HSE06 no neutral atom was stable at any of 58 sites, as measured carriers and muons imply. A hydroxyl beside two trapped electrons, which was searched after that check, is stabler than the cell's lowest H⁺ at the edge in one of them in DD-PBE0 and HISS, and in none in r²SCAN or HSE06. With no bar set, H⁻'s filled level there (at the 50 or so sites where it stood out from the valence band) was on average 27% shallower in HSE06 than a measured state that grows with H but may be OH's, and 3 to 6% deeper in HISS and DD-PBE0. Five of hydrogen's harmonic wavenumbers in crystalline ZnO and In₂O₃ were 5.3% from measured ones in r²SCAN (root mean square, with the stretches' anharmonicity taken out), which just misses our bar of 5%. HSE06's gap of amorphous InGaZnO₄ is 21% under measured ones, and DD-PBE0's and HISS's are 8 to 9% over."}, {"for": ["In:Ga:Zn = 3:1:2, in cells of 168 atoms, cooled at 10 K/ps"], "about": "Plane-wave PAW DFT, in periodic amorphous cells of about 72 metal atoms that a learned potential quenched and r²SCAN relaxed. r²SCAN found the structures, and the hybrids are single points there. DD-PBE0 has 1/ε∞ of exact exchange, and HISS is a double range-separated hybrid. \"HSE06, relaxed\" is no single point, but has each structure converged again in HSE06. At each charge DFT relaxed starting structures about the site, and for a full shell that stayed there a learned potential proposed more. The lowest form at the site was taken, which needn't be the lowest in the cell. Where hops were searched, it then settled, step by step, into any lower minimum that it reaches with its electrons kept, either over less than 0.2 eV or, if that minimum is no hop away, by a way no higher than its lowest hop. Values are for the settled form unless they say otherwise. H was searched throughout one sphere, of radius 3.5 Å about an O, so its forms lie at different places. At +1 it's a hydroxyl. At −1 it was searched as H⁻ on metal, and separately as a hydroxyl beside two electrons that metals trap within 4.2 Å of the H, and a level takes the lower of those in each method unless it says otherwise. That second search mostly began by drawing two metals together as the O between them made way. It had no learned potential, hops or settling, so how fast its form arises is unknown, and charge 0 wasn't started from it. A formation energy has the Fermi level at the conduction edge, counts O from ½O₂ and H from ½H₂ at rest, and has Kumagai and Oba's correction for a charge's images. A level (q/q′) is the Fermi level at which those charges tie. Levels are counted from the same method's conduction edge in the perfect cell, with its atoms at rest, so a negative one is in the gap and a positive one in the band. A site that has no such form, as one that traps nothing, has no value. Two sites of a cell that give the same values, as where they lead to one form, count once. The methods share their sites, so they can agree on a difference that is only the sites' scatter, and the margin is only about one standard error of a difference. From each method's conduction edge, 29 levels lay on average 0.57 eV higher in r²SCAN than in the RPA with G₀W₀'s edge, and 0.40 higher in HSE06 (19 and 14% of G₀W₀'s gap). DD-PBE0's and HISS's differed from the RPA's by 2 and 5% of it (root mean squares), though their gaps are 17% wider. In a larger sample r²SCAN's offset from the RPA was about 60% greater in Ga₂O₃ than in In-rich films, and HSE06's 35% (from seven and eight levels), so both probably understate a fall in levels with Ga. Shallow forms may ionise in a larger cell, and are commonest in films with little Ga. We found no measured thermodynamic level or formation energy of this defect in an amorphous film, so those and their trends with composition are unchecked. r²SCAN and HSE06 make H a shallow donor in crystalline ZnO, In₂O₃ and β-Ga₂O₃, as H or muonium is observed to be, while DD-PBE0 and HISS put its (+1/−1) level 0.3 eV under β-Ga₂O₃'s conduction edge. In dense amorphous InGaZnO₄ each method makes the lowest H⁺ stabler than the lowest H⁻ up to the conduction edge, in all eight cells, and in HSE06 no neutral atom was stable at any of 58 sites, as measured carriers and muons imply. A hydroxyl beside two trapped electrons, which was searched after that check, is stabler than the cell's lowest H⁺ at the edge in one of them in DD-PBE0 and HISS, and in none in r²SCAN or HSE06. With no bar set, H⁻'s filled level there (at the 50 or so sites where it stood out from the valence band) was on average 27% shallower in HSE06 than a measured state that grows with H but may be OH's, and 3 to 6% deeper in HISS and DD-PBE0. Five of hydrogen's harmonic wavenumbers in crystalline ZnO and In₂O₃ were 5.3% from measured ones in r²SCAN (root mean square, with the stretches' anharmonicity taken out), which just misses our bar of 5%. HSE06's gap of amorphous InGaZnO₄ is 21% under measured ones, and DD-PBE0's and HISS's are 8 to 9% over."}, {"for": ["In:W:Zn = 3:1:2, in cells of 155 atoms, cooled at 30 K/ps"], "about": "Plane-wave PAW DFT, in periodic amorphous cells of 52 to 72 metal atoms that a learned potential quenched and r²SCAN relaxed. r²SCAN found the structures, and the hybrids are single points there. DD-PBE0 has 1/ε∞ of exact exchange, and HISS is a double range-separated hybrid. \"HSE06, relaxed\" is no single point, but has each structure converged again in HSE06. At each charge DFT relaxed starting structures about the site, and for a full shell that stayed there a learned potential proposed more. The lowest form at the site was taken, which needn't be the lowest in the cell. Where hops were searched, it then settled, step by step, into any lower minimum that it reaches with its electrons kept, either over less than 0.2 eV or, if that minimum is no hop away, by a way no higher than its lowest hop. Values are for the settled form unless they say otherwise. No search was made for single electrons on one or two W ions, which r²SCAN may not hold. H was searched throughout one sphere, of radius 3.5 Å about an O, so its forms lie at different places. At +1 it's a hydroxyl. At −1 it was searched as H⁻ on metal, and separately as a hydroxyl beside two electrons that metals trap within 4.2 Å of the H, and a level takes the lower of those in each method unless it says otherwise. That second search mostly began by drawing two metals together as the O between them made way, or by making room for a lone pair on any Sn, Sb or Ge. It had no learned potential, hops or settling, so how fast its form arises is unknown, and charge 0 wasn't started from it. A formation energy has the Fermi level at the conduction edge, counts O from ½O₂ and H from ½H₂ at rest, and has Kumagai and Oba's correction for a charge's images. A level (q/q′) is the Fermi level at which those charges tie. Levels are counted from the same method's conduction edge in the perfect cell, with its atoms at rest, so a negative one is in the gap and a positive one in the band. A site that has no such form, as one that traps nothing, has no value. Two sites of a cell that give the same values, as where they lead to one form, count once. The methods share their sites, so they can agree on a difference that is only the sites' scatter, and the margin is only about one standard error of a difference. A random sample of defects was repeated, across some tens of amorphous oxides of In or Sn with various other cations. From each method's conduction edge, 136 levels lay on average 0.53 eV higher in r²SCAN than in the RPA with G₀W₀'s edge, and 0.38 higher in HSE06 (20 and 14% of G₀W₀'s gap). DD-PBE0's and HISS's differed from the RPA's by 2 and 4% of it (root mean squares), though their gaps are 19 and 23% wider. None of those was a one-electron level, or that of a hydroxyl's own search. Shallow forms may ionise in a larger cell. Nothing that this method gives for defects in this film has been checked against measurements. Against six measured amorphous oxides with Sn or Mg, HSE06's gaps were on average 31% too narrow, and HISS's and DD-PBE0's 12 and 15% off (root mean squares). What follows is of the same method in oxides of In, Ga and Zn alone. We found no measured thermodynamic level or formation energy of this defect in an amorphous film, so those and their trends with composition are unchecked. r²SCAN and HSE06 make H a shallow donor in crystalline ZnO, In₂O₃ and β-Ga₂O₃, as H or muonium is observed to be, while DD-PBE0 and HISS put its (+1/−1) level 0.3 eV under β-Ga₂O₃'s conduction edge. In dense amorphous InGaZnO₄ each method makes the lowest H⁺ stabler than the lowest H⁻ up to the conduction edge, in all eight cells, and in HSE06 no neutral atom was stable at any of 58 sites, as measured carriers and muons imply. A hydroxyl beside two trapped electrons, which was searched after that check, is stabler than the cell's lowest H⁺ at the edge in one of them in DD-PBE0 and HISS, and in none in r²SCAN or HSE06. With no bar set, H⁻'s filled level there (at the 50 or so sites where it stood out from the valence band) was on average 27% shallower in HSE06 than a measured state that grows with H but may be OH's, and 3 to 6% deeper in HISS and DD-PBE0. Five of hydrogen's harmonic wavenumbers in crystalline ZnO and In₂O₃ were 5.3% from measured ones in r²SCAN (root mean square, with the stretches' anharmonicity taken out), which just misses our bar of 5%. HSE06's gap of amorphous InGaZnO₄ is 21% under measured ones, and DD-PBE0's and HISS's are 8 to 9% over."}], "members": [{"member": "In:Mg:Zn = 3:1:2, in cells of 162 atoms, cooled at 30 K/ps", "note": "Over 12 of 12 sites, with a standard error of about 0.10. It leaves out any site whose level is buried in the valence band in one of these methods, and so may be too shallow. At 5 of those 12 sites it rests on a form that is shallow in r²SCAN, with a filled level over the conduction edge or within 0.3 eV of it, and half or more of such forms ionised in a larger cell of an In–Ga–Zn oxide.", "r²SCAN": -0.31, "HSE06": -0.87, "DD-PBE0": -1.62, "HISS": -1.36, "HSE06, relaxed": -0.96}, {"member": "In:Al:Zn = 3:1:2, in cells of 154 atoms, cooled at 30 K/ps", "note": "Over 17 of 18 sites, with a standard error of about 0.10. It leaves out any site whose level is buried in the valence band in one of these methods, and so may be too shallow. At 11 of those 17 sites it rests on a form that is shallow in r²SCAN, with a filled level over the conduction edge or within 0.3 eV of it, and half or more of such forms ionised in a larger cell of an In–Ga–Zn oxide.", "r²SCAN": -0.26, "HSE06": -0.78, "DD-PBE0": -1.59, "HISS": -1.24, "HSE06, relaxed": -0.92}, {"member": "In:Ga:Zn = 3:1:2, in cells of 168 atoms, cooled at 10 K/ps", "note": "Over 25 of 28 sites, with a standard error of about 0.07. It leaves out any site whose level is buried in the valence band in one of these methods, and so may be too shallow. At 16 of those 25 sites it rests on a form that is shallow in r²SCAN, with a filled level over the conduction edge or within 0.3 eV of it, and half or more of such forms ionised in a larger cell.", "r²SCAN": -0.13, "HSE06": -0.63, "DD-PBE0": -1.34, "HISS": -1.08, "HSE06, relaxed": -0.8}, {"member": "In:Si:Zn = 3:1:2, in cells of 145 atoms, cooled at 30 K/ps", "note": "Over 18 of 18 sites, with a standard error of about 0.10. It leaves out any site whose level is buried in the valence band in one of these methods, and so may be too shallow. At 8 of those 18 sites it rests on a form that is shallow in r²SCAN, with a filled level over the conduction edge or within 0.3 eV of it, and half or more of such forms ionised in a larger cell of an In–Ga–Zn oxide.", "r²SCAN": -0.39, "HSE06": -0.94, "DD-PBE0": -1.82, "HISS": -1.42, "HSE06, relaxed": -1.09}, {"member": "In:Sn:Zn = 3:1:2, in cells of 145 atoms, cooled at 30 K/ps", "note": "Over 15 of 18 sites, with a standard error of about 0.07. It leaves out any site whose level is buried in the valence band in one of these methods, and so may be too shallow. At 11 of those 15 sites it rests on a form that is shallow in r²SCAN, with a filled level over the conduction edge or within 0.3 eV of it, and half or more of such forms ionised in a larger cell of an In–Ga–Zn oxide.", "r²SCAN": -0.16, "HSE06": -0.71, "DD-PBE0": -1.37, "HISS": -1.24, "HSE06, relaxed": -0.84}, {"member": "In:Hf:Zn = 3:1:2, in cells of 145 atoms, cooled at 30 K/ps", "note": "Over 17 of 18 sites, with a standard error of about 0.10. It leaves out any site whose level is buried in the valence band in one of these methods, and so may be too shallow. At 4 of those 17 sites it rests on a form that is shallow in r²SCAN, with a filled level over the conduction edge or within 0.3 eV of it, and half or more of such forms ionised in a larger cell of an In–Ga–Zn oxide.", "r²SCAN": -0.54, "HSE06": -1.09, "DD-PBE0": -1.77, "HISS": -1.57, "HSE06, relaxed": -1.17}, {"member": "In:W:Zn = 3:1:2, in cells of 155 atoms, cooled at 30 K/ps", "note": "Over 17 of 18 sites, with a standard error of about 0.08. It leaves out any site whose level is buried in the valence band in one of these methods, and so may be too shallow.", "r²SCAN": -0.92, "HSE06": -1.51, "DD-PBE0": -2.22, "HISS": -1.99, "HSE06, relaxed": -1.62}], "agreement": {"margin": 0.14, "all methods": {"on_each_member's_sign": {"agree": 6, "disagree": 0, "too_close_to_tell": 1}, "on_each_pair's_order": {"agree": 13, "disagree": 0, "too_close_to_tell": 8}}, "HSE06 against r²SCAN": {"on_each_member's_sign": {"agree": 6, "disagree": 0, "too_close_to_tell": 1}, "on_each_pair's_order": {"agree": 15, "disagree": 0, "too_close_to_tell": 6}, "mean_difference": -0.546, "mean_absolute_difference_as_percent_of_the_mean_size": 141.0, "mean_absolute_difference_in_changes_between_members_as_percent_of_their_mean_size": 10.7}, "DD-PBE0 against r²SCAN": {"on_each_member's_sign": {"agree": 6, "disagree": 0, "too_close_to_tell": 1}, "on_each_pair's_order": {"agree": 14, "disagree": 0, "too_close_to_tell": 7}, "mean_difference": -1.29, "mean_absolute_difference_as_percent_of_the_mean_size": 332.8, "mean_absolute_difference_in_changes_between_members_as_percent_of_their_mean_size": 30.1}, "HISS against r²SCAN": {"on_each_member's_sign": {"agree": 6, "disagree": 0, "too_close_to_tell": 1}, "on_each_pair's_order": {"agree": 14, "disagree": 0, "too_close_to_tell": 7}, "mean_difference": -1.03, "mean_absolute_difference_as_percent_of_the_mean_size": 265.3, "mean_absolute_difference_in_changes_between_members_as_percent_of_their_mean_size": 18.1}, "HSE06, relaxed against r²SCAN": {"on_each_member's_sign": {"agree": 6, "disagree": 0, "too_close_to_tell": 1}, "on_each_pair's_order": {"agree": 13, "disagree": 0, "too_close_to_tell": 8}, "mean_difference": -0.67, "mean_absolute_difference_as_percent_of_the_mean_size": 173.1, "mean_absolute_difference_in_changes_between_members_as_percent_of_their_mean_size": 10.1}}}, {"quantity": "the mean over sites of the level (+1/−1) from the conduction edge with H⁻ alone at −1, in eV", "methods_and_checks": [{"for": ["In:Mg:Zn = 3:1:2, in cells of 162 atoms, cooled at 30 K/ps", "In:Al:Zn = 3:1:2, in cells of 154 atoms, cooled at 30 K/ps", "In:Si:Zn = 3:1:2, in cells of 145 atoms, cooled at 30 K/ps", "In:Sn:Zn = 3:1:2, in cells of 145 atoms, cooled at 30 K/ps", "In:Hf:Zn = 3:1:2, in cells of 145 atoms, cooled at 30 K/ps"], "about": "Plane-wave PAW DFT, in periodic amorphous cells of 52 to 72 metal atoms that a learned potential quenched and r²SCAN relaxed. r²SCAN found the structures, and the hybrids are single points there. DD-PBE0 has 1/ε∞ of exact exchange, and HISS is a double range-separated hybrid. \"HSE06, relaxed\" is no single point, but has each structure converged again in HSE06. At each charge DFT relaxed starting structures about the site, and for a full shell that stayed there a learned potential proposed more. The lowest form at the site was taken, which needn't be the lowest in the cell. Where hops were searched, it then settled, step by step, into any lower minimum that it reaches with its electrons kept, either over less than 0.2 eV or, if that minimum is no hop away, by a way no higher than its lowest hop. Values are for the settled form unless they say otherwise. H was searched throughout one sphere, of radius 3.5 Å about an O, so its forms lie at different places. At +1 it's a hydroxyl. At −1 it was searched as H⁻ on metal, and separately as a hydroxyl beside two electrons that metals trap within 4.2 Å of the H, and a level takes the lower of those in each method unless it says otherwise. That second search mostly began by drawing two metals together as the O between them made way, or by making room for a lone pair on any Sn, Sb or Ge. It had no learned potential, hops or settling, so how fast its form arises is unknown, and charge 0 wasn't started from it. A formation energy has the Fermi level at the conduction edge, counts O from ½O₂ and H from ½H₂ at rest, and has Kumagai and Oba's correction for a charge's images. A level (q/q′) is the Fermi level at which those charges tie. Levels are counted from the same method's conduction edge in the perfect cell, with its atoms at rest, so a negative one is in the gap and a positive one in the band. A site that has no such form, as one that traps nothing, has no value. Two sites of a cell that give the same values, as where they lead to one form, count once. The methods share their sites, so they can agree on a difference that is only the sites' scatter, and the margin is only about one standard error of a difference. A random sample of defects was repeated, across some tens of amorphous oxides of In or Sn with various other cations. From each method's conduction edge, 136 levels lay on average 0.53 eV higher in r²SCAN than in the RPA with G₀W₀'s edge, and 0.38 higher in HSE06 (20 and 14% of G₀W₀'s gap). DD-PBE0's and HISS's differed from the RPA's by 2 and 4% of it (root mean squares), though their gaps are 19 and 23% wider. None of those was a one-electron level, or that of a hydroxyl's own search. Shallow forms may ionise in a larger cell. Nothing that this method gives for defects in this film has been checked against measurements. Against six measured amorphous oxides with Sn or Mg, HSE06's gaps were on average 31% too narrow, and HISS's and DD-PBE0's 12 and 15% off (root mean squares). What follows is of the same method in oxides of In, Ga and Zn alone. We found no measured thermodynamic level or formation energy of this defect in an amorphous film, so those and their trends with composition are unchecked. r²SCAN and HSE06 make H a shallow donor in crystalline ZnO, In₂O₃ and β-Ga₂O₃, as H or muonium is observed to be, while DD-PBE0 and HISS put its (+1/−1) level 0.3 eV under β-Ga₂O₃'s conduction edge. In dense amorphous InGaZnO₄ each method makes the lowest H⁺ stabler than the lowest H⁻ up to the conduction edge, in all eight cells, and in HSE06 no neutral atom was stable at any of 58 sites, as measured carriers and muons imply. A hydroxyl beside two trapped electrons, which was searched after that check, is stabler than the cell's lowest H⁺ at the edge in one of them in DD-PBE0 and HISS, and in none in r²SCAN or HSE06. With no bar set, H⁻'s filled level there (at the 50 or so sites where it stood out from the valence band) was on average 27% shallower in HSE06 than a measured state that grows with H but may be OH's, and 3 to 6% deeper in HISS and DD-PBE0. Five of hydrogen's harmonic wavenumbers in crystalline ZnO and In₂O₃ were 5.3% from measured ones in r²SCAN (root mean square, with the stretches' anharmonicity taken out), which just misses our bar of 5%. HSE06's gap of amorphous InGaZnO₄ is 21% under measured ones, and DD-PBE0's and HISS's are 8 to 9% over."}, {"for": ["In:Ga:Zn = 3:1:2, in cells of 168 atoms, cooled at 10 K/ps"], "about": "Plane-wave PAW DFT, in periodic amorphous cells of about 72 metal atoms that a learned potential quenched and r²SCAN relaxed. r²SCAN found the structures, and the hybrids are single points there. DD-PBE0 has 1/ε∞ of exact exchange, and HISS is a double range-separated hybrid. \"HSE06, relaxed\" is no single point, but has each structure converged again in HSE06. At each charge DFT relaxed starting structures about the site, and for a full shell that stayed there a learned potential proposed more. The lowest form at the site was taken, which needn't be the lowest in the cell. Where hops were searched, it then settled, step by step, into any lower minimum that it reaches with its electrons kept, either over less than 0.2 eV or, if that minimum is no hop away, by a way no higher than its lowest hop. Values are for the settled form unless they say otherwise. H was searched throughout one sphere, of radius 3.5 Å about an O, so its forms lie at different places. At +1 it's a hydroxyl. At −1 it was searched as H⁻ on metal, and separately as a hydroxyl beside two electrons that metals trap within 4.2 Å of the H, and a level takes the lower of those in each method unless it says otherwise. That second search mostly began by drawing two metals together as the O between them made way. It had no learned potential, hops or settling, so how fast its form arises is unknown, and charge 0 wasn't started from it. A formation energy has the Fermi level at the conduction edge, counts O from ½O₂ and H from ½H₂ at rest, and has Kumagai and Oba's correction for a charge's images. A level (q/q′) is the Fermi level at which those charges tie. Levels are counted from the same method's conduction edge in the perfect cell, with its atoms at rest, so a negative one is in the gap and a positive one in the band. A site that has no such form, as one that traps nothing, has no value. Two sites of a cell that give the same values, as where they lead to one form, count once. The methods share their sites, so they can agree on a difference that is only the sites' scatter, and the margin is only about one standard error of a difference. From each method's conduction edge, 29 levels lay on average 0.57 eV higher in r²SCAN than in the RPA with G₀W₀'s edge, and 0.40 higher in HSE06 (19 and 14% of G₀W₀'s gap). DD-PBE0's and HISS's differed from the RPA's by 2 and 5% of it (root mean squares), though their gaps are 17% wider. In a larger sample r²SCAN's offset from the RPA was about 60% greater in Ga₂O₃ than in In-rich films, and HSE06's 35% (from seven and eight levels), so both probably understate a fall in levels with Ga. Shallow forms may ionise in a larger cell, and are commonest in films with little Ga. We found no measured thermodynamic level or formation energy of this defect in an amorphous film, so those and their trends with composition are unchecked. r²SCAN and HSE06 make H a shallow donor in crystalline ZnO, In₂O₃ and β-Ga₂O₃, as H or muonium is observed to be, while DD-PBE0 and HISS put its (+1/−1) level 0.3 eV under β-Ga₂O₃'s conduction edge. In dense amorphous InGaZnO₄ each method makes the lowest H⁺ stabler than the lowest H⁻ up to the conduction edge, in all eight cells, and in HSE06 no neutral atom was stable at any of 58 sites, as measured carriers and muons imply. A hydroxyl beside two trapped electrons, which was searched after that check, is stabler than the cell's lowest H⁺ at the edge in one of them in DD-PBE0 and HISS, and in none in r²SCAN or HSE06. With no bar set, H⁻'s filled level there (at the 50 or so sites where it stood out from the valence band) was on average 27% shallower in HSE06 than a measured state that grows with H but may be OH's, and 3 to 6% deeper in HISS and DD-PBE0. Five of hydrogen's harmonic wavenumbers in crystalline ZnO and In₂O₃ were 5.3% from measured ones in r²SCAN (root mean square, with the stretches' anharmonicity taken out), which just misses our bar of 5%. HSE06's gap of amorphous InGaZnO₄ is 21% under measured ones, and DD-PBE0's and HISS's are 8 to 9% over."}, {"for": ["In:W:Zn = 3:1:2, in cells of 155 atoms, cooled at 30 K/ps"], "about": "Plane-wave PAW DFT, in periodic amorphous cells of 52 to 72 metal atoms that a learned potential quenched and r²SCAN relaxed. r²SCAN found the structures, and the hybrids are single points there. DD-PBE0 has 1/ε∞ of exact exchange, and HISS is a double range-separated hybrid. \"HSE06, relaxed\" is no single point, but has each structure converged again in HSE06. At each charge DFT relaxed starting structures about the site, and for a full shell that stayed there a learned potential proposed more. The lowest form at the site was taken, which needn't be the lowest in the cell. Where hops were searched, it then settled, step by step, into any lower minimum that it reaches with its electrons kept, either over less than 0.2 eV or, if that minimum is no hop away, by a way no higher than its lowest hop. Values are for the settled form unless they say otherwise. No search was made for single electrons on one or two W ions, which r²SCAN may not hold. H was searched throughout one sphere, of radius 3.5 Å about an O, so its forms lie at different places. At +1 it's a hydroxyl. At −1 it was searched as H⁻ on metal, and separately as a hydroxyl beside two electrons that metals trap within 4.2 Å of the H, and a level takes the lower of those in each method unless it says otherwise. That second search mostly began by drawing two metals together as the O between them made way, or by making room for a lone pair on any Sn, Sb or Ge. It had no learned potential, hops or settling, so how fast its form arises is unknown, and charge 0 wasn't started from it. A formation energy has the Fermi level at the conduction edge, counts O from ½O₂ and H from ½H₂ at rest, and has Kumagai and Oba's correction for a charge's images. A level (q/q′) is the Fermi level at which those charges tie. Levels are counted from the same method's conduction edge in the perfect cell, with its atoms at rest, so a negative one is in the gap and a positive one in the band. A site that has no such form, as one that traps nothing, has no value. Two sites of a cell that give the same values, as where they lead to one form, count once. The methods share their sites, so they can agree on a difference that is only the sites' scatter, and the margin is only about one standard error of a difference. A random sample of defects was repeated, across some tens of amorphous oxides of In or Sn with various other cations. From each method's conduction edge, 136 levels lay on average 0.53 eV higher in r²SCAN than in the RPA with G₀W₀'s edge, and 0.38 higher in HSE06 (20 and 14% of G₀W₀'s gap). DD-PBE0's and HISS's differed from the RPA's by 2 and 4% of it (root mean squares), though their gaps are 19 and 23% wider. None of those was a one-electron level, or that of a hydroxyl's own search. Shallow forms may ionise in a larger cell. Nothing that this method gives for defects in this film has been checked against measurements. Against six measured amorphous oxides with Sn or Mg, HSE06's gaps were on average 31% too narrow, and HISS's and DD-PBE0's 12 and 15% off (root mean squares). What follows is of the same method in oxides of In, Ga and Zn alone. We found no measured thermodynamic level or formation energy of this defect in an amorphous film, so those and their trends with composition are unchecked. r²SCAN and HSE06 make H a shallow donor in crystalline ZnO, In₂O₃ and β-Ga₂O₃, as H or muonium is observed to be, while DD-PBE0 and HISS put its (+1/−1) level 0.3 eV under β-Ga₂O₃'s conduction edge. In dense amorphous InGaZnO₄ each method makes the lowest H⁺ stabler than the lowest H⁻ up to the conduction edge, in all eight cells, and in HSE06 no neutral atom was stable at any of 58 sites, as measured carriers and muons imply. A hydroxyl beside two trapped electrons, which was searched after that check, is stabler than the cell's lowest H⁺ at the edge in one of them in DD-PBE0 and HISS, and in none in r²SCAN or HSE06. With no bar set, H⁻'s filled level there (at the 50 or so sites where it stood out from the valence band) was on average 27% shallower in HSE06 than a measured state that grows with H but may be OH's, and 3 to 6% deeper in HISS and DD-PBE0. Five of hydrogen's harmonic wavenumbers in crystalline ZnO and In₂O₃ were 5.3% from measured ones in r²SCAN (root mean square, with the stretches' anharmonicity taken out), which just misses our bar of 5%. HSE06's gap of amorphous InGaZnO₄ is 21% under measured ones, and DD-PBE0's and HISS's are 8 to 9% over."}], "members": [{"member": "In:Mg:Zn = 3:1:2, in cells of 162 atoms, cooled at 30 K/ps", "note": "Over 11 of 12 sites, with a standard error of about 0.08.", "r²SCAN": 1.15, "HSE06": 1.01, "DD-PBE0": 0.66, "HISS": 0.67, "HSE06, relaxed": 0.98}, {"member": "In:Al:Zn = 3:1:2, in cells of 154 atoms, cooled at 30 K/ps", "note": "Over 16 of 18 sites, with a standard error of about 0.05.", "r²SCAN": 1.08, "HSE06": 0.94, "DD-PBE0": 0.55, "HISS": 0.59, "HSE06, relaxed": 0.9}, {"member": "In:Ga:Zn = 3:1:2, in cells of 168 atoms, cooled at 10 K/ps", "note": "Over 24 of 28 sites, with a standard error of about 0.04.", "r²SCAN": 1.28, "HSE06": 1.12, "DD-PBE0": 0.78, "HISS": 0.75, "HSE06, relaxed": 1.09}, {"member": "In:Si:Zn = 3:1:2, in cells of 145 atoms, cooled at 30 K/ps", "note": "Over 18 of 18 sites, with a standard error of about 0.07.", "r²SCAN": 0.95, "HSE06": 0.81, "DD-PBE0": 0.38, "HISS": 0.45, "HSE06, relaxed": 0.77}, {"member": "In:Sn:Zn = 3:1:2, in cells of 145 atoms, cooled at 30 K/ps", "note": "Over 18 of 18 sites, with a standard error of about 0.04.", "r²SCAN": 1.36, "HSE06": 1.23, "DD-PBE0": 0.92, "HISS": 0.85, "HSE06, relaxed": 1.19}, {"member": "In:Hf:Zn = 3:1:2, in cells of 145 atoms, cooled at 30 K/ps", "note": "Over 18 of 18 sites, with a standard error of about 0.05.", "r²SCAN": 0.74, "HSE06": 0.6, "DD-PBE0": 0.27, "HISS": 0.24, "HSE06, relaxed": 0.56}, {"member": "In:W:Zn = 3:1:2, in cells of 155 atoms, cooled at 30 K/ps", "note": "Over 17 of 18 sites, with a standard error of about 0.05.", "r²SCAN": 0.52, "HSE06": 0.35, "DD-PBE0": 0.01, "HISS": 0.02, "HSE06, relaxed": 0.32}], "agreement": {"margin": 0.11, "all methods": {"on_each_member's_sign": {"agree": 6, "disagree": 0, "too_close_to_tell": 1}, "on_each_pair's_order": {"agree": 17, "disagree": 0, "too_close_to_tell": 4}}, "HSE06 against r²SCAN": {"on_each_member's_sign": {"agree": 7, "disagree": 0}, "on_each_pair's_order": {"agree": 18, "disagree": 0, "too_close_to_tell": 3}, "mean_difference": -0.146, "mean_absolute_difference_as_percent_of_the_mean_size": 14.4, "mean_absolute_difference_in_changes_between_members_as_percent_of_their_mean_size": 4.2}, "DD-PBE0 against r²SCAN": {"on_each_member's_sign": {"agree": 6, "disagree": 0, "too_close_to_tell": 1}, "on_each_pair's_order": {"agree": 18, "disagree": 0, "too_close_to_tell": 3}, "mean_difference": -0.501, "mean_absolute_difference_as_percent_of_the_mean_size": 49.6, "mean_absolute_difference_in_changes_between_members_as_percent_of_their_mean_size": 13.9}, "HISS against r²SCAN": {"on_each_member's_sign": {"agree": 6, "disagree": 0, "too_close_to_tell": 1}, "on_each_pair's_order": {"agree": 18, "disagree": 0, "too_close_to_tell": 3}, "mean_difference": -0.501, "mean_absolute_difference_as_percent_of_the_mean_size": 49.6, "mean_absolute_difference_in_changes_between_members_as_percent_of_their_mean_size": 5.0}, "HSE06, relaxed against r²SCAN": {"on_each_member's_sign": {"agree": 7, "disagree": 0}, "on_each_pair's_order": {"agree": 18, "disagree": 0, "too_close_to_tell": 3}, "mean_difference": -0.181, "mean_absolute_difference_as_percent_of_the_mean_size": 17.9, "mean_absolute_difference_in_changes_between_members_as_percent_of_their_mean_size": 3.4}}}, {"quantity": "the mean over sites of the formation energy at charge −1 with H⁻ alone, in eV", "methods_and_checks": [{"for": ["In:Mg:Zn = 3:1:2, in cells of 162 atoms, cooled at 30 K/ps", "In:Al:Zn = 3:1:2, in cells of 154 atoms, cooled at 30 K/ps", "In:Si:Zn = 3:1:2, in cells of 145 atoms, cooled at 30 K/ps", "In:Sn:Zn = 3:1:2, in cells of 145 atoms, cooled at 30 K/ps", "In:Hf:Zn = 3:1:2, in cells of 145 atoms, cooled at 30 K/ps"], "about": "Plane-wave PAW DFT, in periodic amorphous cells of 52 to 72 metal atoms that a learned potential quenched and r²SCAN relaxed. r²SCAN found the structures, and the hybrids are single points there. DD-PBE0 has 1/ε∞ of exact exchange, and HISS is a double range-separated hybrid. \"HSE06, relaxed\" is no single point, but has each structure converged again in HSE06. At each charge DFT relaxed starting structures about the site, and for a full shell that stayed there a learned potential proposed more. The lowest form at the site was taken, which needn't be the lowest in the cell. Where hops were searched, it then settled, step by step, into any lower minimum that it reaches with its electrons kept, either over less than 0.2 eV or, if that minimum is no hop away, by a way no higher than its lowest hop. Values are for the settled form unless they say otherwise. H was searched throughout one sphere, of radius 3.5 Å about an O, so its forms lie at different places. At +1 it's a hydroxyl. At −1 it was searched as H⁻ on metal, and separately as a hydroxyl beside two electrons that metals trap within 4.2 Å of the H, and a level takes the lower of those in each method unless it says otherwise. That second search mostly began by drawing two metals together as the O between them made way, or by making room for a lone pair on any Sn, Sb or Ge. It had no learned potential, hops or settling, so how fast its form arises is unknown, and charge 0 wasn't started from it. A formation energy has the Fermi level at the conduction edge, counts O from ½O₂ and H from ½H₂ at rest, and has Kumagai and Oba's correction for a charge's images. A level (q/q′) is the Fermi level at which those charges tie. Levels are counted from the same method's conduction edge in the perfect cell, with its atoms at rest, so a negative one is in the gap and a positive one in the band. A site that has no such form, as one that traps nothing, has no value. Two sites of a cell that give the same values, as where they lead to one form, count once. The methods share their sites, so they can agree on a difference that is only the sites' scatter, and the margin is only about one standard error of a difference. A random sample of defects was repeated, across some tens of amorphous oxides of In or Sn with various other cations. From each method's conduction edge, 136 levels lay on average 0.53 eV higher in r²SCAN than in the RPA with G₀W₀'s edge, and 0.38 higher in HSE06 (20 and 14% of G₀W₀'s gap). DD-PBE0's and HISS's differed from the RPA's by 2 and 4% of it (root mean squares), though their gaps are 19 and 23% wider. None of those was a one-electron level, or that of a hydroxyl's own search. Shallow forms may ionise in a larger cell. Nothing that this method gives for defects in this film has been checked against measurements. Against six measured amorphous oxides with Sn or Mg, HSE06's gaps were on average 31% too narrow, and HISS's and DD-PBE0's 12 and 15% off (root mean squares). What follows is of the same method in oxides of In, Ga and Zn alone. We found no measured thermodynamic level or formation energy of this defect in an amorphous film, so those and their trends with composition are unchecked. r²SCAN and HSE06 make H a shallow donor in crystalline ZnO, In₂O₃ and β-Ga₂O₃, as H or muonium is observed to be, while DD-PBE0 and HISS put its (+1/−1) level 0.3 eV under β-Ga₂O₃'s conduction edge. In dense amorphous InGaZnO₄ each method makes the lowest H⁺ stabler than the lowest H⁻ up to the conduction edge, in all eight cells, and in HSE06 no neutral atom was stable at any of 58 sites, as measured carriers and muons imply. A hydroxyl beside two trapped electrons, which was searched after that check, is stabler than the cell's lowest H⁺ at the edge in one of them in DD-PBE0 and HISS, and in none in r²SCAN or HSE06. With no bar set, H⁻'s filled level there (at the 50 or so sites where it stood out from the valence band) was on average 27% shallower in HSE06 than a measured state that grows with H but may be OH's, and 3 to 6% deeper in HISS and DD-PBE0. Five of hydrogen's harmonic wavenumbers in crystalline ZnO and In₂O₃ were 5.3% from measured ones in r²SCAN (root mean square, with the stretches' anharmonicity taken out), which just misses our bar of 5%. HSE06's gap of amorphous InGaZnO₄ is 21% under measured ones, and DD-PBE0's and HISS's are 8 to 9% over."}, {"for": ["In:Ga:Zn = 3:1:2, in cells of 168 atoms, cooled at 10 K/ps"], "about": "Plane-wave PAW DFT, in periodic amorphous cells of about 72 metal atoms that a learned potential quenched and r²SCAN relaxed. r²SCAN found the structures, and the hybrids are single points there. DD-PBE0 has 1/ε∞ of exact exchange, and HISS is a double range-separated hybrid. \"HSE06, relaxed\" is no single point, but has each structure converged again in HSE06. At each charge DFT relaxed starting structures about the site, and for a full shell that stayed there a learned potential proposed more. The lowest form at the site was taken, which needn't be the lowest in the cell. Where hops were searched, it then settled, step by step, into any lower minimum that it reaches with its electrons kept, either over less than 0.2 eV or, if that minimum is no hop away, by a way no higher than its lowest hop. Values are for the settled form unless they say otherwise. H was searched throughout one sphere, of radius 3.5 Å about an O, so its forms lie at different places. At +1 it's a hydroxyl. At −1 it was searched as H⁻ on metal, and separately as a hydroxyl beside two electrons that metals trap within 4.2 Å of the H, and a level takes the lower of those in each method unless it says otherwise. That second search mostly began by drawing two metals together as the O between them made way. It had no learned potential, hops or settling, so how fast its form arises is unknown, and charge 0 wasn't started from it. A formation energy has the Fermi level at the conduction edge, counts O from ½O₂ and H from ½H₂ at rest, and has Kumagai and Oba's correction for a charge's images. A level (q/q′) is the Fermi level at which those charges tie. Levels are counted from the same method's conduction edge in the perfect cell, with its atoms at rest, so a negative one is in the gap and a positive one in the band. A site that has no such form, as one that traps nothing, has no value. Two sites of a cell that give the same values, as where they lead to one form, count once. The methods share their sites, so they can agree on a difference that is only the sites' scatter, and the margin is only about one standard error of a difference. From each method's conduction edge, 29 levels lay on average 0.57 eV higher in r²SCAN than in the RPA with G₀W₀'s edge, and 0.40 higher in HSE06 (19 and 14% of G₀W₀'s gap). DD-PBE0's and HISS's differed from the RPA's by 2 and 5% of it (root mean squares), though their gaps are 17% wider. In a larger sample r²SCAN's offset from the RPA was about 60% greater in Ga₂O₃ than in In-rich films, and HSE06's 35% (from seven and eight levels), so both probably understate a fall in levels with Ga. Shallow forms may ionise in a larger cell, and are commonest in films with little Ga. We found no measured thermodynamic level or formation energy of this defect in an amorphous film, so those and their trends with composition are unchecked. r²SCAN and HSE06 make H a shallow donor in crystalline ZnO, In₂O₃ and β-Ga₂O₃, as H or muonium is observed to be, while DD-PBE0 and HISS put its (+1/−1) level 0.3 eV under β-Ga₂O₃'s conduction edge. In dense amorphous InGaZnO₄ each method makes the lowest H⁺ stabler than the lowest H⁻ up to the conduction edge, in all eight cells, and in HSE06 no neutral atom was stable at any of 58 sites, as measured carriers and muons imply. A hydroxyl beside two trapped electrons, which was searched after that check, is stabler than the cell's lowest H⁺ at the edge in one of them in DD-PBE0 and HISS, and in none in r²SCAN or HSE06. With no bar set, H⁻'s filled level there (at the 50 or so sites where it stood out from the valence band) was on average 27% shallower in HSE06 than a measured state that grows with H but may be OH's, and 3 to 6% deeper in HISS and DD-PBE0. Five of hydrogen's harmonic wavenumbers in crystalline ZnO and In₂O₃ were 5.3% from measured ones in r²SCAN (root mean square, with the stretches' anharmonicity taken out), which just misses our bar of 5%. HSE06's gap of amorphous InGaZnO₄ is 21% under measured ones, and DD-PBE0's and HISS's are 8 to 9% over."}, {"for": ["In:W:Zn = 3:1:2, in cells of 155 atoms, cooled at 30 K/ps"], "about": "Plane-wave PAW DFT, in periodic amorphous cells of 52 to 72 metal atoms that a learned potential quenched and r²SCAN relaxed. r²SCAN found the structures, and the hybrids are single points there. DD-PBE0 has 1/ε∞ of exact exchange, and HISS is a double range-separated hybrid. \"HSE06, relaxed\" is no single point, but has each structure converged again in HSE06. At each charge DFT relaxed starting structures about the site, and for a full shell that stayed there a learned potential proposed more. The lowest form at the site was taken, which needn't be the lowest in the cell. Where hops were searched, it then settled, step by step, into any lower minimum that it reaches with its electrons kept, either over less than 0.2 eV or, if that minimum is no hop away, by a way no higher than its lowest hop. Values are for the settled form unless they say otherwise. No search was made for single electrons on one or two W ions, which r²SCAN may not hold. H was searched throughout one sphere, of radius 3.5 Å about an O, so its forms lie at different places. At +1 it's a hydroxyl. At −1 it was searched as H⁻ on metal, and separately as a hydroxyl beside two electrons that metals trap within 4.2 Å of the H, and a level takes the lower of those in each method unless it says otherwise. That second search mostly began by drawing two metals together as the O between them made way, or by making room for a lone pair on any Sn, Sb or Ge. It had no learned potential, hops or settling, so how fast its form arises is unknown, and charge 0 wasn't started from it. A formation energy has the Fermi level at the conduction edge, counts O from ½O₂ and H from ½H₂ at rest, and has Kumagai and Oba's correction for a charge's images. A level (q/q′) is the Fermi level at which those charges tie. Levels are counted from the same method's conduction edge in the perfect cell, with its atoms at rest, so a negative one is in the gap and a positive one in the band. A site that has no such form, as one that traps nothing, has no value. Two sites of a cell that give the same values, as where they lead to one form, count once. The methods share their sites, so they can agree on a difference that is only the sites' scatter, and the margin is only about one standard error of a difference. A random sample of defects was repeated, across some tens of amorphous oxides of In or Sn with various other cations. From each method's conduction edge, 136 levels lay on average 0.53 eV higher in r²SCAN than in the RPA with G₀W₀'s edge, and 0.38 higher in HSE06 (20 and 14% of G₀W₀'s gap). DD-PBE0's and HISS's differed from the RPA's by 2 and 4% of it (root mean squares), though their gaps are 19 and 23% wider. None of those was a one-electron level, or that of a hydroxyl's own search. Shallow forms may ionise in a larger cell. Nothing that this method gives for defects in this film has been checked against measurements. Against six measured amorphous oxides with Sn or Mg, HSE06's gaps were on average 31% too narrow, and HISS's and DD-PBE0's 12 and 15% off (root mean squares). What follows is of the same method in oxides of In, Ga and Zn alone. We found no measured thermodynamic level or formation energy of this defect in an amorphous film, so those and their trends with composition are unchecked. r²SCAN and HSE06 make H a shallow donor in crystalline ZnO, In₂O₃ and β-Ga₂O₃, as H or muonium is observed to be, while DD-PBE0 and HISS put its (+1/−1) level 0.3 eV under β-Ga₂O₃'s conduction edge. In dense amorphous InGaZnO₄ each method makes the lowest H⁺ stabler than the lowest H⁻ up to the conduction edge, in all eight cells, and in HSE06 no neutral atom was stable at any of 58 sites, as measured carriers and muons imply. A hydroxyl beside two trapped electrons, which was searched after that check, is stabler than the cell's lowest H⁺ at the edge in one of them in DD-PBE0 and HISS, and in none in r²SCAN or HSE06. With no bar set, H⁻'s filled level there (at the 50 or so sites where it stood out from the valence band) was on average 27% shallower in HSE06 than a measured state that grows with H but may be OH's, and 3 to 6% deeper in HISS and DD-PBE0. Five of hydrogen's harmonic wavenumbers in crystalline ZnO and In₂O₃ were 5.3% from measured ones in r²SCAN (root mean square, with the stretches' anharmonicity taken out), which just misses our bar of 5%. HSE06's gap of amorphous InGaZnO₄ is 21% under measured ones, and DD-PBE0's and HISS's are 8 to 9% over."}], "members": [{"member": "In:Mg:Zn = 3:1:2, in cells of 162 atoms, cooled at 30 K/ps", "note": "Over 12 of 12 sites, with a standard error of about 0.09.", "r²SCAN": 1.27, "HSE06": 1.14, "DD-PBE0": 0.77, "HISS": 0.76, "HSE06, relaxed": 1.11}, {"member": "In:Al:Zn = 3:1:2, in cells of 154 atoms, cooled at 30 K/ps", "note": "Over 17 of 18 sites, with a standard error of about 0.06.", "r²SCAN": 1.23, "HSE06": 1.1, "DD-PBE0": 0.7, "HISS": 0.73, "HSE06, relaxed": 1.06}, {"member": "In:Ga:Zn = 3:1:2, in cells of 168 atoms, cooled at 10 K/ps", "note": "Over 26 of 28 sites, with a standard error of about 0.07.", "r²SCAN": 1.4, "HSE06": 1.25, "DD-PBE0": 0.9, "HISS": 0.83, "HSE06, relaxed": 1.22}, {"member": "In:Si:Zn = 3:1:2, in cells of 145 atoms, cooled at 30 K/ps", "note": "Over 18 of 18 sites, with a standard error of about 0.10.", "r²SCAN": 1.08, "HSE06": 0.95, "DD-PBE0": 0.5, "HISS": 0.52, "HSE06, relaxed": 0.91}, {"member": "In:Sn:Zn = 3:1:2, in cells of 145 atoms, cooled at 30 K/ps", "note": "Over 18 of 18 sites, with a standard error of about 0.06.", "r²SCAN": 1.46, "HSE06": 1.35, "DD-PBE0": 1.04, "HISS": 0.95, "HSE06, relaxed": 1.31}, {"member": "In:Hf:Zn = 3:1:2, in cells of 145 atoms, cooled at 30 K/ps", "note": "Over 17 of 18 sites, with a standard error of about 0.08.", "r²SCAN": 0.83, "HSE06": 0.69, "DD-PBE0": 0.36, "HISS": 0.31, "HSE06, relaxed": 0.66}, {"member": "In:W:Zn = 3:1:2, in cells of 155 atoms, cooled at 30 K/ps", "note": "Over 17 of 18 sites, with a standard error of about 0.10.", "r²SCAN": 0.48, "HSE06": 0.31, "DD-PBE0": -0.04, "HISS": -0.07, "HSE06, relaxed": 0.29}], "agreement": {"margin": 0.14, "all methods": {"on_each_member's_sign": {"agree": 6, "disagree": 0, "too_close_to_tell": 1}, "on_each_pair's_order": {"agree": 16, "disagree": 0, "too_close_to_tell": 5}}, "HSE06 against r²SCAN": {"on_each_member's_sign": {"agree": 7, "disagree": 0}, "on_each_pair's_order": {"agree": 18, "disagree": 0, "too_close_to_tell": 3}, "mean_difference": -0.137, "mean_absolute_difference_as_percent_of_the_mean_size": 12.4, "mean_absolute_difference_in_changes_between_members_as_percent_of_their_mean_size": 5.4}, "DD-PBE0 against r²SCAN": {"on_each_member's_sign": {"agree": 6, "disagree": 0, "too_close_to_tell": 1}, "on_each_pair's_order": {"agree": 17, "disagree": 0, "too_close_to_tell": 4}, "mean_difference": -0.503, "mean_absolute_difference_as_percent_of_the_mean_size": 45.4, "mean_absolute_difference_in_changes_between_members_as_percent_of_their_mean_size": 14.5}, "HISS against r²SCAN": {"on_each_member's_sign": {"agree": 6, "disagree": 0, "too_close_to_tell": 1}, "on_each_pair's_order": {"agree": 17, "disagree": 0, "too_close_to_tell": 4}, "mean_difference": -0.531, "mean_absolute_difference_as_percent_of_the_mean_size": 48.0, "mean_absolute_difference_in_changes_between_members_as_percent_of_their_mean_size": 8.2}, "HSE06, relaxed against r²SCAN": {"on_each_member's_sign": {"agree": 7, "disagree": 0}, "on_each_pair's_order": {"agree": 18, "disagree": 0, "too_close_to_tell": 3}, "mean_difference": -0.17, "mean_absolute_difference_as_percent_of_the_mean_size": 15.4, "mean_absolute_difference_in_changes_between_members_as_percent_of_their_mean_size": 3.7}}}, {"quantity": "the mean over sites of the energy at charge −1 of the hydroxyl beside trapped electrons, over H⁻'s, in eV", "methods_and_checks": [{"for": ["In:Mg:Zn = 3:1:2, in cells of 162 atoms, cooled at 30 K/ps", "In:Al:Zn = 3:1:2, in cells of 154 atoms, cooled at 30 K/ps", "In:Si:Zn = 3:1:2, in cells of 145 atoms, cooled at 30 K/ps", "In:Sn:Zn = 3:1:2, in cells of 145 atoms, cooled at 30 K/ps", "In:Hf:Zn = 3:1:2, in cells of 145 atoms, cooled at 30 K/ps"], "about": "Plane-wave PAW DFT, in periodic amorphous cells of 52 to 72 metal atoms that a learned potential quenched and r²SCAN relaxed. r²SCAN found the structures, and the hybrids are single points there. DD-PBE0 has 1/ε∞ of exact exchange, and HISS is a double range-separated hybrid. \"HSE06, relaxed\" is no single point, but has each structure converged again in HSE06. At each charge DFT relaxed starting structures about the site, and for a full shell that stayed there a learned potential proposed more. The lowest form at the site was taken, which needn't be the lowest in the cell. Where hops were searched, it then settled, step by step, into any lower minimum that it reaches with its electrons kept, either over less than 0.2 eV or, if that minimum is no hop away, by a way no higher than its lowest hop. Values are for the settled form unless they say otherwise. H was searched throughout one sphere, of radius 3.5 Å about an O, so its forms lie at different places. At +1 it's a hydroxyl. At −1 it was searched as H⁻ on metal, and separately as a hydroxyl beside two electrons that metals trap within 4.2 Å of the H, and a level takes the lower of those in each method unless it says otherwise. That second search mostly began by drawing two metals together as the O between them made way, or by making room for a lone pair on any Sn, Sb or Ge. It had no learned potential, hops or settling, so how fast its form arises is unknown, and charge 0 wasn't started from it. A formation energy has the Fermi level at the conduction edge, counts O from ½O₂ and H from ½H₂ at rest, and has Kumagai and Oba's correction for a charge's images. A level (q/q′) is the Fermi level at which those charges tie. Levels are counted from the same method's conduction edge in the perfect cell, with its atoms at rest, so a negative one is in the gap and a positive one in the band. A site that has no such form, as one that traps nothing, has no value. Two sites of a cell that give the same values, as where they lead to one form, count once. The methods share their sites, so they can agree on a difference that is only the sites' scatter, and the margin is only about one standard error of a difference. A random sample of defects was repeated, across some tens of amorphous oxides of In or Sn with various other cations. From each method's conduction edge, 136 levels lay on average 0.53 eV higher in r²SCAN than in the RPA with G₀W₀'s edge, and 0.38 higher in HSE06 (20 and 14% of G₀W₀'s gap). DD-PBE0's and HISS's differed from the RPA's by 2 and 4% of it (root mean squares), though their gaps are 19 and 23% wider. None of those was a one-electron level, or that of a hydroxyl's own search. Shallow forms may ionise in a larger cell. Nothing that this method gives for defects in this film has been checked against measurements. Against six measured amorphous oxides with Sn or Mg, HSE06's gaps were on average 31% too narrow, and HISS's and DD-PBE0's 12 and 15% off (root mean squares). What follows is of the same method in oxides of In, Ga and Zn alone. We found no measured thermodynamic level or formation energy of this defect in an amorphous film, so those and their trends with composition are unchecked. r²SCAN and HSE06 make H a shallow donor in crystalline ZnO, In₂O₃ and β-Ga₂O₃, as H or muonium is observed to be, while DD-PBE0 and HISS put its (+1/−1) level 0.3 eV under β-Ga₂O₃'s conduction edge. In dense amorphous InGaZnO₄ each method makes the lowest H⁺ stabler than the lowest H⁻ up to the conduction edge, in all eight cells, and in HSE06 no neutral atom was stable at any of 58 sites, as measured carriers and muons imply. A hydroxyl beside two trapped electrons, which was searched after that check, is stabler than the cell's lowest H⁺ at the edge in one of them in DD-PBE0 and HISS, and in none in r²SCAN or HSE06. With no bar set, H⁻'s filled level there (at the 50 or so sites where it stood out from the valence band) was on average 27% shallower in HSE06 than a measured state that grows with H but may be OH's, and 3 to 6% deeper in HISS and DD-PBE0. Five of hydrogen's harmonic wavenumbers in crystalline ZnO and In₂O₃ were 5.3% from measured ones in r²SCAN (root mean square, with the stretches' anharmonicity taken out), which just misses our bar of 5%. HSE06's gap of amorphous InGaZnO₄ is 21% under measured ones, and DD-PBE0's and HISS's are 8 to 9% over."}, {"for": ["In:Ga:Zn = 3:1:2, in cells of 168 atoms, cooled at 10 K/ps"], "about": "Plane-wave PAW DFT, in periodic amorphous cells of about 72 metal atoms that a learned potential quenched and r²SCAN relaxed. r²SCAN found the structures, and the hybrids are single points there. DD-PBE0 has 1/ε∞ of exact exchange, and HISS is a double range-separated hybrid. \"HSE06, relaxed\" is no single point, but has each structure converged again in HSE06. At each charge DFT relaxed starting structures about the site, and for a full shell that stayed there a learned potential proposed more. The lowest form at the site was taken, which needn't be the lowest in the cell. Where hops were searched, it then settled, step by step, into any lower minimum that it reaches with its electrons kept, either over less than 0.2 eV or, if that minimum is no hop away, by a way no higher than its lowest hop. Values are for the settled form unless they say otherwise. H was searched throughout one sphere, of radius 3.5 Å about an O, so its forms lie at different places. At +1 it's a hydroxyl. At −1 it was searched as H⁻ on metal, and separately as a hydroxyl beside two electrons that metals trap within 4.2 Å of the H, and a level takes the lower of those in each method unless it says otherwise. That second search mostly began by drawing two metals together as the O between them made way. It had no learned potential, hops or settling, so how fast its form arises is unknown, and charge 0 wasn't started from it. A formation energy has the Fermi level at the conduction edge, counts O from ½O₂ and H from ½H₂ at rest, and has Kumagai and Oba's correction for a charge's images. A level (q/q′) is the Fermi level at which those charges tie. Levels are counted from the same method's conduction edge in the perfect cell, with its atoms at rest, so a negative one is in the gap and a positive one in the band. A site that has no such form, as one that traps nothing, has no value. Two sites of a cell that give the same values, as where they lead to one form, count once. The methods share their sites, so they can agree on a difference that is only the sites' scatter, and the margin is only about one standard error of a difference. From each method's conduction edge, 29 levels lay on average 0.57 eV higher in r²SCAN than in the RPA with G₀W₀'s edge, and 0.40 higher in HSE06 (19 and 14% of G₀W₀'s gap). DD-PBE0's and HISS's differed from the RPA's by 2 and 5% of it (root mean squares), though their gaps are 17% wider. In a larger sample r²SCAN's offset from the RPA was about 60% greater in Ga₂O₃ than in In-rich films, and HSE06's 35% (from seven and eight levels), so both probably understate a fall in levels with Ga. Shallow forms may ionise in a larger cell, and are commonest in films with little Ga. We found no measured thermodynamic level or formation energy of this defect in an amorphous film, so those and their trends with composition are unchecked. r²SCAN and HSE06 make H a shallow donor in crystalline ZnO, In₂O₃ and β-Ga₂O₃, as H or muonium is observed to be, while DD-PBE0 and HISS put its (+1/−1) level 0.3 eV under β-Ga₂O₃'s conduction edge. In dense amorphous InGaZnO₄ each method makes the lowest H⁺ stabler than the lowest H⁻ up to the conduction edge, in all eight cells, and in HSE06 no neutral atom was stable at any of 58 sites, as measured carriers and muons imply. A hydroxyl beside two trapped electrons, which was searched after that check, is stabler than the cell's lowest H⁺ at the edge in one of them in DD-PBE0 and HISS, and in none in r²SCAN or HSE06. With no bar set, H⁻'s filled level there (at the 50 or so sites where it stood out from the valence band) was on average 27% shallower in HSE06 than a measured state that grows with H but may be OH's, and 3 to 6% deeper in HISS and DD-PBE0. Five of hydrogen's harmonic wavenumbers in crystalline ZnO and In₂O₃ were 5.3% from measured ones in r²SCAN (root mean square, with the stretches' anharmonicity taken out), which just misses our bar of 5%. HSE06's gap of amorphous InGaZnO₄ is 21% under measured ones, and DD-PBE0's and HISS's are 8 to 9% over."}, {"for": ["In:W:Zn = 3:1:2, in cells of 155 atoms, cooled at 30 K/ps"], "about": "Plane-wave PAW DFT, in periodic amorphous cells of 52 to 72 metal atoms that a learned potential quenched and r²SCAN relaxed. r²SCAN found the structures, and the hybrids are single points there. DD-PBE0 has 1/ε∞ of exact exchange, and HISS is a double range-separated hybrid. \"HSE06, relaxed\" is no single point, but has each structure converged again in HSE06. At each charge DFT relaxed starting structures about the site, and for a full shell that stayed there a learned potential proposed more. The lowest form at the site was taken, which needn't be the lowest in the cell. Where hops were searched, it then settled, step by step, into any lower minimum that it reaches with its electrons kept, either over less than 0.2 eV or, if that minimum is no hop away, by a way no higher than its lowest hop. Values are for the settled form unless they say otherwise. No search was made for single electrons on one or two W ions, which r²SCAN may not hold. H was searched throughout one sphere, of radius 3.5 Å about an O, so its forms lie at different places. At +1 it's a hydroxyl. At −1 it was searched as H⁻ on metal, and separately as a hydroxyl beside two electrons that metals trap within 4.2 Å of the H, and a level takes the lower of those in each method unless it says otherwise. That second search mostly began by drawing two metals together as the O between them made way, or by making room for a lone pair on any Sn, Sb or Ge. It had no learned potential, hops or settling, so how fast its form arises is unknown, and charge 0 wasn't started from it. A formation energy has the Fermi level at the conduction edge, counts O from ½O₂ and H from ½H₂ at rest, and has Kumagai and Oba's correction for a charge's images. A level (q/q′) is the Fermi level at which those charges tie. Levels are counted from the same method's conduction edge in the perfect cell, with its atoms at rest, so a negative one is in the gap and a positive one in the band. A site that has no such form, as one that traps nothing, has no value. Two sites of a cell that give the same values, as where they lead to one form, count once. The methods share their sites, so they can agree on a difference that is only the sites' scatter, and the margin is only about one standard error of a difference. A random sample of defects was repeated, across some tens of amorphous oxides of In or Sn with various other cations. From each method's conduction edge, 136 levels lay on average 0.53 eV higher in r²SCAN than in the RPA with G₀W₀'s edge, and 0.38 higher in HSE06 (20 and 14% of G₀W₀'s gap). DD-PBE0's and HISS's differed from the RPA's by 2 and 4% of it (root mean squares), though their gaps are 19 and 23% wider. None of those was a one-electron level, or that of a hydroxyl's own search. Shallow forms may ionise in a larger cell. Nothing that this method gives for defects in this film has been checked against measurements. Against six measured amorphous oxides with Sn or Mg, HSE06's gaps were on average 31% too narrow, and HISS's and DD-PBE0's 12 and 15% off (root mean squares). What follows is of the same method in oxides of In, Ga and Zn alone. We found no measured thermodynamic level or formation energy of this defect in an amorphous film, so those and their trends with composition are unchecked. r²SCAN and HSE06 make H a shallow donor in crystalline ZnO, In₂O₃ and β-Ga₂O₃, as H or muonium is observed to be, while DD-PBE0 and HISS put its (+1/−1) level 0.3 eV under β-Ga₂O₃'s conduction edge. In dense amorphous InGaZnO₄ each method makes the lowest H⁺ stabler than the lowest H⁻ up to the conduction edge, in all eight cells, and in HSE06 no neutral atom was stable at any of 58 sites, as measured carriers and muons imply. A hydroxyl beside two trapped electrons, which was searched after that check, is stabler than the cell's lowest H⁺ at the edge in one of them in DD-PBE0 and HISS, and in none in r²SCAN or HSE06. With no bar set, H⁻'s filled level there (at the 50 or so sites where it stood out from the valence band) was on average 27% shallower in HSE06 than a measured state that grows with H but may be OH's, and 3 to 6% deeper in HISS and DD-PBE0. Five of hydrogen's harmonic wavenumbers in crystalline ZnO and In₂O₃ were 5.3% from measured ones in r²SCAN (root mean square, with the stretches' anharmonicity taken out), which just misses our bar of 5%. HSE06's gap of amorphous InGaZnO₄ is 21% under measured ones, and DD-PBE0's and HISS's are 8 to 9% over."}], "members": [{"member": "In:Mg:Zn = 3:1:2, in cells of 162 atoms, cooled at 30 K/ps", "note": "Over 12 of 12 sites, with a standard error of about 0.12. At 5 of those 12 sites it rests on a form that is shallow in r²SCAN, with a filled level over the conduction edge or within 0.3 eV of it, and half or more of such forms ionised in a larger cell of an In–Ga–Zn oxide.", "r²SCAN": -0.54, "HSE06": -0.59, "DD-PBE0": -0.57, "HISS": -0.42, "HSE06, relaxed": -0.6}, {"member": "In:Al:Zn = 3:1:2, in cells of 154 atoms, cooled at 30 K/ps", "note": "Over 16 of 18 sites, with a standard error of about 0.09. At 11 of those 16 sites it rests on a form that is shallow in r²SCAN, with a filled level over the conduction edge or within 0.3 eV of it, and half or more of such forms ionised in a larger cell of an In–Ga–Zn oxide.", "r²SCAN": -0.54, "HSE06": -0.63, "DD-PBE0": -0.6, "HISS": -0.49, "HSE06, relaxed": -0.64}, {"member": "In:Ga:Zn = 3:1:2, in cells of 168 atoms, cooled at 10 K/ps", "note": "Over 23 of 28 sites, with a standard error of about 0.09. At 15 of those 23 sites it rests on a form that is shallow in r²SCAN, with a filled level over the conduction edge or within 0.3 eV of it, and half or more of such forms ionised in a larger cell.", "r²SCAN": -0.27, "HSE06": -0.29, "DD-PBE0": -0.26, "HISS": -0.07, "HSE06, relaxed": -0.3}, {"member": "In:Si:Zn = 3:1:2, in cells of 145 atoms, cooled at 30 K/ps", "note": "Over 18 of 18 sites, with a standard error of about 0.11. At 8 of those 18 sites it rests on a form that is shallow in r²SCAN, with a filled level over the conduction edge or within 0.3 eV of it, and half or more of such forms ionised in a larger cell of an In–Ga–Zn oxide.", "r²SCAN": -0.45, "HSE06": -0.56, "DD-PBE0": -0.53, "HISS": -0.44, "HSE06, relaxed": -0.57}, {"member": "In:Sn:Zn = 3:1:2, in cells of 145 atoms, cooled at 30 K/ps", "note": "Over 16 of 18 sites, with a standard error of about 0.10. At 11 of those 16 sites it rests on a form that is shallow in r²SCAN, with a filled level over the conduction edge or within 0.3 eV of it, and half or more of such forms ionised in a larger cell of an In–Ga–Zn oxide.", "r²SCAN": -0.59, "HSE06": -0.7, "DD-PBE0": -0.69, "HISS": -0.59, "HSE06, relaxed": -0.71}, {"member": "In:Hf:Zn = 3:1:2, in cells of 145 atoms, cooled at 30 K/ps", "note": "Over 18 of 18 sites, with a standard error of about 0.08. At 4 of those 18 sites it rests on a form that is shallow in r²SCAN, with a filled level over the conduction edge or within 0.3 eV of it, and half or more of such forms ionised in a larger cell of an In–Ga–Zn oxide.", "r²SCAN": -0.29, "HSE06": -0.37, "DD-PBE0": -0.36, "HISS": -0.23, "HSE06, relaxed": -0.37}, {"member": "In:W:Zn = 3:1:2, in cells of 155 atoms, cooled at 30 K/ps", "note": "Over 17 of 18 sites, with a standard error of about 0.10.", "r²SCAN": -0.52, "HSE06": -0.63, "DD-PBE0": -0.62, "HISS": -0.52, "HSE06, relaxed": -0.63}], "agreement": {"margin": 0.16, "all methods": {"on_each_member's_sign": {"agree": 6, "disagree": 0, "too_close_to_tell": 1}, "on_each_pair's_order": {"agree": 9, "disagree": 0, "too_close_to_tell": 12}}, "HSE06 against r²SCAN": {"on_each_member's_sign": {"agree": 7, "disagree": 0}, "on_each_pair's_order": {"agree": 9, "disagree": 0, "too_close_to_tell": 12}, "mean_difference": -0.0814, "mean_absolute_difference_as_percent_of_the_mean_size": 17.8, "mean_absolute_difference_in_changes_between_members_as_percent_of_their_mean_size": null}, "DD-PBE0 against r²SCAN": {"on_each_member's_sign": {"agree": 7, "disagree": 0}, "on_each_pair's_order": {"agree": 9, "disagree": 0, "too_close_to_tell": 12}, "mean_difference": -0.0614, "mean_absolute_difference_as_percent_of_the_mean_size": 14.1, "mean_absolute_difference_in_changes_between_members_as_percent_of_their_mean_size": null}, "HISS against r²SCAN": {"on_each_member's_sign": {"agree": 6, "disagree": 0, "too_close_to_tell": 1}, "on_each_pair's_order": {"agree": 9, "disagree": 0, "too_close_to_tell": 12}, "mean_difference": 0.0629, "mean_absolute_difference_as_percent_of_the_mean_size": 13.8, "mean_absolute_difference_in_changes_between_members_as_percent_of_their_mean_size": null}, "HSE06, relaxed against r²SCAN": {"on_each_member's_sign": {"agree": 7, "disagree": 0}, "on_each_pair's_order": {"agree": 9, "disagree": 0, "too_close_to_tell": 12}, "mean_difference": -0.0886, "mean_absolute_difference_as_percent_of_the_mean_size": 19.4, "mean_absolute_difference_in_changes_between_members_as_percent_of_their_mean_size": null}}}, {"quantity": "the mean over sites of the barrier of the lowest hop found at charge +1 (the proton moves to another O), in eV", "methods_and_checks": [{"for": ["In:Mg:Zn = 3:1:2, in cells of 162 atoms, cooled at 30 K/ps", "In:Al:Zn = 3:1:2, in cells of 154 atoms, cooled at 30 K/ps", "In:Si:Zn = 3:1:2, in cells of 145 atoms, cooled at 30 K/ps", "In:Sn:Zn = 3:1:2, in cells of 145 atoms, cooled at 30 K/ps", "In:Hf:Zn = 3:1:2, in cells of 145 atoms, cooled at 30 K/ps"], "about": "Plane-wave PAW DFT, in periodic amorphous cells of 52 to 72 metal atoms that a learned potential quenched and r²SCAN relaxed. r²SCAN found the structures, and the hybrids are single points there. DD-PBE0 has 1/ε∞ of exact exchange, and HISS is a double range-separated hybrid. \"HSE06, relaxed\" is no single point, but has each structure converged again in HSE06. At each charge DFT relaxed starting structures about the site, and for a full shell that stayed there a learned potential proposed more. The lowest form at the site was taken, which needn't be the lowest in the cell. Where hops were searched, it then settled, step by step, into any lower minimum that it reaches with its electrons kept, either over less than 0.2 eV or, if that minimum is no hop away, by a way no higher than its lowest hop. Values are for the settled form unless they say otherwise. H was searched throughout one sphere, of radius 3.5 Å about an O, so its forms lie at different places. At +1 it's a hydroxyl. At −1 it was searched as H⁻ on metal, and separately as a hydroxyl beside two electrons that metals trap within 4.2 Å of the H, and a level takes the lower of those in each method unless it says otherwise. That second search mostly began by drawing two metals together as the O between them made way, or by making room for a lone pair on any Sn, Sb or Ge. It had no learned potential, hops or settling, so how fast its form arises is unknown, and charge 0 wasn't started from it. A hop moves an O or H by over 1.5 Å to another site, or changes what an H is bonded to. It keeps any trapped electrons at every minimum and saddle on its way, and in r²SCAN has a barrier back of at least 0.15 eV. Its barrier is r²SCAN's highest saddle over the start, with no zero-point energy or correction for images. Where it has several, those within 0.1 eV of that one were tested too, and some lower ones, as where its prefactor is large. Its rate adds the waiting time over any of them that lengthens the wait by a quarter or more in some method. An untested one may still be the slowest. A rate is along that one way, and counts no time in any minimum but the start. A hop's end may fall further. A single hop may be undone, so these aren't the activation energies of diffusion. A hop is a site's lowest of its sort in r²SCAN, even where the defect would sooner ionise. A site has no value where none of that sort was converged, and may have none where its search suggests a lower one, so those that have one needn't be typical. Nor has it one in a method in which the hop is shallow, with a filled level at its start or a counted saddle over the conduction edge or within 0.3 eV of it. Two sites of a cell that give the same values, as where they lead to one form, count once. The methods share their sites, so they can agree on a difference that is only the sites' scatter, and the margin is only about one standard error of a difference. A random sample of defects was repeated, across some tens of amorphous oxides of In or Sn with various other cations. Against the RPA at the same structures, 227 barriers differed by 14% of their mean in r²SCAN, 8% in HSE06, 7% in DD-PBE0 and 18% in HISS (root mean squares). On average r²SCAN's were 7% lower, and HISS's 7% higher. The following tests are of the same methods in amorphous In–Ga–Zn oxides, and not in this film. Converged again in cells eight times as large, in r²SCAN at the lower cutoff, 61 barriers moved by 0.10 eV (root mean square; 12% of their mean), and most where the defect rearranges the film widely. Nine more had saddles whose filled level lay over r²SCAN's conduction edge or within 0.3 eV of it, and at least four of those ionised. Even with their electrons kept at the defect, the nine fell by 25% on average (17% in HSE06 at those structures), and two by over 75%. Nothing that this method gives for defects in this film has been checked against measurements. Against six measured amorphous oxides with Sn or Mg, HSE06's gaps were on average 31% too narrow, and HISS's and DD-PBE0's 12 and 15% off (root mean squares). What follows is of the same method in oxides of In, Ga and Zn alone. We found no measurement of single hops in a film, or of H⁻'s, so only H⁺'s long-range diffusion was tested. For H⁺ in crystalline In₂O₃, HSE06's diffusivity at 450 °C was 6 times the measured one, within our bar of 30 times, but its activation energy was 44% (0.21 eV) too high, which misses our bar of 25%. In amorphous InGaZnO₄, HSE06's diffusivity (a geometric mean of eight cells) was off from four measured ones by a factor of 12 (from the logarithms' root mean square), within the bar of 30, being about 12 times too low at 100 °C and 19 times too high at 400. Its activation energy was 54% (0.44 eV) over the slope through those four, which misses the bar of 25%, and the other methods' were 46 to 68% over. The search was widened after the first comparison, in which HSE06 had a factor of 14 and 61%. The four are from one study, by way of a later paper's figure, of films rich in H whose ratio we took to be 1:1:1, and don't lie on one line: deuterium's slope up to 200 °C is 0.89 eV, and H's from 300 °C is 1.29. In crystalline ZnO, where we set no bar as measured slopes disagree, HSE06's diffusivity at 300 °C was about 85 times two measured ones, which traps may lower. Models of films' anneals and transistors' drift that were built on like calculations have missed their tests against measurements."}, {"for": ["In:Ga:Zn = 3:1:2, in cells of 168 atoms, cooled at 10 K/ps"], "about": "Plane-wave PAW DFT, in periodic amorphous cells of about 72 metal atoms that a learned potential quenched and r²SCAN relaxed. r²SCAN found the structures, and the hybrids are single points there. DD-PBE0 has 1/ε∞ of exact exchange, and HISS is a double range-separated hybrid. \"HSE06, relaxed\" is no single point, but has each structure converged again in HSE06. At each charge DFT relaxed starting structures about the site, and for a full shell that stayed there a learned potential proposed more. The lowest form at the site was taken, which needn't be the lowest in the cell. Where hops were searched, it then settled, step by step, into any lower minimum that it reaches with its electrons kept, either over less than 0.2 eV or, if that minimum is no hop away, by a way no higher than its lowest hop. Values are for the settled form unless they say otherwise. H was searched throughout one sphere, of radius 3.5 Å about an O, so its forms lie at different places. At +1 it's a hydroxyl. At −1 it was searched as H⁻ on metal, and separately as a hydroxyl beside two electrons that metals trap within 4.2 Å of the H, and a level takes the lower of those in each method unless it says otherwise. That second search mostly began by drawing two metals together as the O between them made way. It had no learned potential, hops or settling, so how fast its form arises is unknown, and charge 0 wasn't started from it. A hop moves an O or H by over 1.5 Å to another site, or changes what an H is bonded to. It keeps any trapped electrons at every minimum and saddle on its way, and in r²SCAN has a barrier back of at least 0.15 eV. Its barrier is r²SCAN's highest saddle over the start, with no zero-point energy or correction for images. Where it has several, those within 0.1 eV of that one were tested too, and some lower ones, as where its prefactor is large. Its rate adds the waiting time over any of them that lengthens the wait by a quarter or more in some method. An untested one may still be the slowest. A rate is along that one way, and counts no time in any minimum but the start. A hop's end may fall further. A single hop may be undone, so these aren't the activation energies of diffusion. A hop is a site's lowest of its sort in r²SCAN, even where the defect would sooner ionise. A site has no value where none of that sort was converged, and may have none where its search suggests a lower one, so those that have one needn't be typical. Nor has it one in a method in which the hop is shallow, with a filled level at its start or a counted saddle over the conduction edge or within 0.3 eV of it. Two sites of a cell that give the same values, as where they lead to one form, count once. The methods share their sites, so they can agree on a difference that is only the sites' scatter, and the margin is only about one standard error of a difference. Against the RPA at the same structures, 36 barriers of defects with H were on average 12% lower in r²SCAN, and 7 to 8% in HSE06 and DD-PBE0, while HISS's scattered by 12%. For 24 of bare vacancies, the root mean square difference was 5% in HSE06 and DD-PBE0, 10% in r²SCAN and 14% in HISS. Converged again in cells eight times as large, in r²SCAN at the lower cutoff, 61 barriers moved by 0.10 eV (root mean square; 12% of their mean), and most where the defect rearranges the film widely. Nine more had saddles whose filled level lay over r²SCAN's conduction edge or within 0.3 eV of it, and at least four of those ionised. Even with their electrons kept at the defect, the nine fell by 25% on average (17% in HSE06 at those structures), and two by over 75%. We found no measurement of single hops in a film, or of H⁻'s, so only H⁺'s long-range diffusion was tested. For H⁺ in crystalline In₂O₃, HSE06's diffusivity at 450 °C was 6 times the measured one, within our bar of 30 times, but its activation energy was 44% (0.21 eV) too high, which misses our bar of 25%. In amorphous InGaZnO₄, HSE06's diffusivity (a geometric mean of eight cells) was off from four measured ones by a factor of 12 (from the logarithms' root mean square), within the bar of 30, being about 12 times too low at 100 °C and 19 times too high at 400. Its activation energy was 54% (0.44 eV) over the slope through those four, which misses the bar of 25%, and the other methods' were 46 to 68% over. The search was widened after the first comparison, in which HSE06 had a factor of 14 and 61%. The four are from one study, by way of a later paper's figure, of films rich in H whose ratio we took to be 1:1:1, and don't lie on one line: deuterium's slope up to 200 °C is 0.89 eV, and H's from 300 °C is 1.29. In crystalline ZnO, where we set no bar as measured slopes disagree, HSE06's diffusivity at 300 °C was about 85 times two measured ones, which traps may lower. Models of films' anneals and transistors' drift that were built on like calculations have missed their tests against measurements."}, {"for": ["In:W:Zn = 3:1:2, in cells of 155 atoms, cooled at 30 K/ps"], "about": "Plane-wave PAW DFT, in periodic amorphous cells of 52 to 72 metal atoms that a learned potential quenched and r²SCAN relaxed. r²SCAN found the structures, and the hybrids are single points there. DD-PBE0 has 1/ε∞ of exact exchange, and HISS is a double range-separated hybrid. \"HSE06, relaxed\" is no single point, but has each structure converged again in HSE06. At each charge DFT relaxed starting structures about the site, and for a full shell that stayed there a learned potential proposed more. The lowest form at the site was taken, which needn't be the lowest in the cell. Where hops were searched, it then settled, step by step, into any lower minimum that it reaches with its electrons kept, either over less than 0.2 eV or, if that minimum is no hop away, by a way no higher than its lowest hop. Values are for the settled form unless they say otherwise. No search was made for single electrons on one or two W ions, which r²SCAN may not hold. H was searched throughout one sphere, of radius 3.5 Å about an O, so its forms lie at different places. At +1 it's a hydroxyl. At −1 it was searched as H⁻ on metal, and separately as a hydroxyl beside two electrons that metals trap within 4.2 Å of the H, and a level takes the lower of those in each method unless it says otherwise. That second search mostly began by drawing two metals together as the O between them made way, or by making room for a lone pair on any Sn, Sb or Ge. It had no learned potential, hops or settling, so how fast its form arises is unknown, and charge 0 wasn't started from it. A hop moves an O or H by over 1.5 Å to another site, or changes what an H is bonded to. It keeps any trapped electrons at every minimum and saddle on its way, and in r²SCAN has a barrier back of at least 0.15 eV. Its barrier is r²SCAN's highest saddle over the start, with no zero-point energy or correction for images. Where it has several, those within 0.1 eV of that one were tested too, and some lower ones, as where its prefactor is large. Its rate adds the waiting time over any of them that lengthens the wait by a quarter or more in some method. An untested one may still be the slowest. A rate is along that one way, and counts no time in any minimum but the start. A hop's end may fall further. A single hop may be undone, so these aren't the activation energies of diffusion. A hop is a site's lowest of its sort in r²SCAN, even where the defect would sooner ionise. A site has no value where none of that sort was converged, and may have none where its search suggests a lower one, so those that have one needn't be typical. Nor has it one in a method in which the hop is shallow, with a filled level at its start or a counted saddle over the conduction edge or within 0.3 eV of it. Two sites of a cell that give the same values, as where they lead to one form, count once. The methods share their sites, so they can agree on a difference that is only the sites' scatter, and the margin is only about one standard error of a difference. A random sample of defects was repeated, across some tens of amorphous oxides of In or Sn with various other cations. Against the RPA at the same structures, 227 barriers differed by 14% of their mean in r²SCAN, 8% in HSE06, 7% in DD-PBE0 and 18% in HISS (root mean squares). On average r²SCAN's were 7% lower, and HISS's 7% higher. The following tests are of the same methods in amorphous In–Ga–Zn oxides, and not in this film. Converged again in cells eight times as large, in r²SCAN at the lower cutoff, 61 barriers moved by 0.10 eV (root mean square; 12% of their mean), and most where the defect rearranges the film widely. Nine more had saddles whose filled level lay over r²SCAN's conduction edge or within 0.3 eV of it, and at least four of those ionised. Even with their electrons kept at the defect, the nine fell by 25% on average (17% in HSE06 at those structures), and two by over 75%. Nothing that this method gives for defects in this film has been checked against measurements. Against six measured amorphous oxides with Sn or Mg, HSE06's gaps were on average 31% too narrow, and HISS's and DD-PBE0's 12 and 15% off (root mean squares). What follows is of the same method in oxides of In, Ga and Zn alone. We found no measurement of single hops in a film, or of H⁻'s, so only H⁺'s long-range diffusion was tested. For H⁺ in crystalline In₂O₃, HSE06's diffusivity at 450 °C was 6 times the measured one, within our bar of 30 times, but its activation energy was 44% (0.21 eV) too high, which misses our bar of 25%. In amorphous InGaZnO₄, HSE06's diffusivity (a geometric mean of eight cells) was off from four measured ones by a factor of 12 (from the logarithms' root mean square), within the bar of 30, being about 12 times too low at 100 °C and 19 times too high at 400. Its activation energy was 54% (0.44 eV) over the slope through those four, which misses the bar of 25%, and the other methods' were 46 to 68% over. The search was widened after the first comparison, in which HSE06 had a factor of 14 and 61%. The four are from one study, by way of a later paper's figure, of films rich in H whose ratio we took to be 1:1:1, and don't lie on one line: deuterium's slope up to 200 °C is 0.89 eV, and H's from 300 °C is 1.29. In crystalline ZnO, where we set no bar as measured slopes disagree, HSE06's diffusivity at 300 °C was about 85 times two measured ones, which traps may lower. Models of films' anneals and transistors' drift that were built on like calculations have missed their tests against measurements."}], "members": [{"member": "In:Mg:Zn = 3:1:2, in cells of 162 atoms, cooled at 30 K/ps", "note": "Over 11 of 12 sites, with a standard error of about 0.07.", "r²SCAN": 0.53, "HSE06": 0.53, "DD-PBE0": 0.54, "HISS": 0.56, "HSE06, relaxed": 0.53}, {"member": "In:Al:Zn = 3:1:2, in cells of 154 atoms, cooled at 30 K/ps", "note": "Over 15 of 18 sites, with a standard error of about 0.06.", "r²SCAN": 0.63, "HSE06": 0.64, "DD-PBE0": 0.65, "HISS": 0.69, "HSE06, relaxed": 0.64}, {"member": "In:Ga:Zn = 3:1:2, in cells of 168 atoms, cooled at 10 K/ps", "note": "Over 25 of 28 sites, with a standard error of about 0.05.", "r²SCAN": 0.66, "HSE06": 0.67, "DD-PBE0": 0.67, "HISS": 0.7, "HSE06, relaxed": 0.67}, {"member": "In:Si:Zn = 3:1:2, in cells of 145 atoms, cooled at 30 K/ps", "note": "Over 17 of 18 sites, with a standard error of about 0.05.", "r²SCAN": 0.66, "HSE06": 0.69, "DD-PBE0": 0.7, "HISS": 0.76, "HSE06, relaxed": 0.68}, {"member": "In:Sn:Zn = 3:1:2, in cells of 145 atoms, cooled at 30 K/ps", "note": "Over 16 of 18 sites, with a standard error of about 0.05.", "r²SCAN": 0.56, "HSE06": 0.56, "DD-PBE0": 0.57, "HISS": 0.6, "HSE06, relaxed": 0.56}, {"member": "In:Hf:Zn = 3:1:2, in cells of 145 atoms, cooled at 30 K/ps", "note": "Over 18 of 18 sites, with a standard error of about 0.05.", "r²SCAN": 0.63, "HSE06": 0.64, "DD-PBE0": 0.65, "HISS": 0.7, "HSE06, relaxed": 0.65}, {"member": "In:W:Zn = 3:1:2, in cells of 155 atoms, cooled at 30 K/ps", "note": "Over 13 of 18 sites, with a standard error of about 0.09.", "r²SCAN": 0.7, "HSE06": 0.74, "DD-PBE0": 0.74, "HISS": 0.82, "HSE06, relaxed": 0.74}], "agreement": {"margin": 0.12, "all methods": {"on_each_member's_sign": {"agree": 7, "disagree": 0}, "on_each_pair's_order": {"agree": 4, "disagree": 0, "too_close_to_tell": 17}}, "HSE06 against r²SCAN": {"on_each_member's_sign": {"agree": 7, "disagree": 0}, "on_each_pair's_order": {"agree": 4, "disagree": 0, "too_close_to_tell": 17}, "mean_difference": 0.0143, "mean_absolute_difference_as_percent_of_the_mean_size": 2.3, "mean_absolute_difference_in_changes_between_members_as_percent_of_their_mean_size": null}, "DD-PBE0 against r²SCAN": {"on_each_member's_sign": {"agree": 7, "disagree": 0}, "on_each_pair's_order": {"agree": 4, "disagree": 0, "too_close_to_tell": 17}, "mean_difference": 0.0214, "mean_absolute_difference_as_percent_of_the_mean_size": 3.4, "mean_absolute_difference_in_changes_between_members_as_percent_of_their_mean_size": null}, "HISS against r²SCAN": {"on_each_member's_sign": {"agree": 7, "disagree": 0}, "on_each_pair's_order": {"agree": 4, "disagree": 0, "too_close_to_tell": 17}, "mean_difference": 0.0657, "mean_absolute_difference_as_percent_of_the_mean_size": 10.5, "mean_absolute_difference_in_changes_between_members_as_percent_of_their_mean_size": null}, "HSE06, relaxed against r²SCAN": {"on_each_member's_sign": {"agree": 7, "disagree": 0}, "on_each_pair's_order": {"agree": 4, "disagree": 0, "too_close_to_tell": 17}, "mean_difference": 0.0143, "mean_absolute_difference_as_percent_of_the_mean_size": 2.3, "mean_absolute_difference_in_changes_between_members_as_percent_of_their_mean_size": null}}}, {"quantity": "the mean over sites of log10 of the rate per second of the lowest hop found at charge +1 (the proton moves to another O), at 400 °C", "methods_and_checks": [{"for": ["In:Mg:Zn = 3:1:2, in cells of 162 atoms, cooled at 30 K/ps", "In:Al:Zn = 3:1:2, in cells of 154 atoms, cooled at 30 K/ps", "In:Si:Zn = 3:1:2, in cells of 145 atoms, cooled at 30 K/ps", "In:Sn:Zn = 3:1:2, in cells of 145 atoms, cooled at 30 K/ps", "In:Hf:Zn = 3:1:2, in cells of 145 atoms, cooled at 30 K/ps"], "about": "Plane-wave PAW DFT, in periodic amorphous cells of 52 to 72 metal atoms that a learned potential quenched and r²SCAN relaxed. r²SCAN found the structures, and the hybrids are single points there. DD-PBE0 has 1/ε∞ of exact exchange, and HISS is a double range-separated hybrid. \"HSE06, relaxed\" is no single point, but has each structure converged again in HSE06. At each charge DFT relaxed starting structures about the site, and for a full shell that stayed there a learned potential proposed more. The lowest form at the site was taken, which needn't be the lowest in the cell. Where hops were searched, it then settled, step by step, into any lower minimum that it reaches with its electrons kept, either over less than 0.2 eV or, if that minimum is no hop away, by a way no higher than its lowest hop. Values are for the settled form unless they say otherwise. H was searched throughout one sphere, of radius 3.5 Å about an O, so its forms lie at different places. At +1 it's a hydroxyl. At −1 it was searched as H⁻ on metal, and separately as a hydroxyl beside two electrons that metals trap within 4.2 Å of the H, and a level takes the lower of those in each method unless it says otherwise. That second search mostly began by drawing two metals together as the O between them made way, or by making room for a lone pair on any Sn, Sb or Ge. It had no learned potential, hops or settling, so how fast its form arises is unknown, and charge 0 wasn't started from it. A hop moves an O or H by over 1.5 Å to another site, or changes what an H is bonded to. It keeps any trapped electrons at every minimum and saddle on its way, and in r²SCAN has a barrier back of at least 0.15 eV. Its barrier is r²SCAN's highest saddle over the start, with no zero-point energy or correction for images. Where it has several, those within 0.1 eV of that one were tested too, and some lower ones, as where its prefactor is large. Its rate adds the waiting time over any of them that lengthens the wait by a quarter or more in some method. An untested one may still be the slowest. A rate is along that one way, and counts no time in any minimum but the start. A hop's end may fall further. A single hop may be undone, so these aren't the activation energies of diffusion. A hop is a site's lowest of its sort in r²SCAN, even where the defect would sooner ionise. A site has no value where none of that sort was converged, and may have none where its search suggests a lower one, so those that have one needn't be typical. Nor has it one in a method in which the hop is shallow, with a filled level at its start or a counted saddle over the conduction edge or within 0.3 eV of it. Rates are from harmonic transition-state theory with quantum modes and no thermal expansion, times Skodje and Truhlar's tunnelling factor for a parabolic barrier. A prefactor is one saddle's rate divided by exp(−barrier/kT), so it includes the zero-point energy, which the barrier leaves out. Every method's rate has r²SCAN's prefactor, in which any other mode within 15 cm⁻¹ of zero counts as 15. Two sites of a cell that give the same values, as where they lead to one form, count once. The methods share their sites, so they can agree on a difference that is only the sites' scatter, and the margin is only about one standard error of a difference. A random sample of defects was repeated, across some tens of amorphous oxides of In or Sn with various other cations. Against the RPA at the same structures, 227 barriers differed by 14% of their mean in r²SCAN, 8% in HSE06, 7% in DD-PBE0 and 18% in HISS (root mean squares). On average r²SCAN's were 7% lower, and HISS's 7% higher. The following tests are of the same methods in amorphous In–Ga–Zn oxides, and not in this film. Converged again in cells eight times as large, in r²SCAN at the lower cutoff, 61 barriers moved by 0.10 eV (root mean square; 12% of their mean), and most where the defect rearranges the film widely. Nine more had saddles whose filled level lay over r²SCAN's conduction edge or within 0.3 eV of it, and at least four of those ionised. Even with their electrons kept at the defect, the nine fell by 25% on average (17% in HSE06 at those structures), and two by over 75%. Nothing that this method gives for defects in this film has been checked against measurements. Against six measured amorphous oxides with Sn or Mg, HSE06's gaps were on average 31% too narrow, and HISS's and DD-PBE0's 12 and 15% off (root mean squares). What follows is of the same method in oxides of In, Ga and Zn alone. We found no measurement of single hops in a film, or of H⁻'s, so only H⁺'s long-range diffusion was tested. For H⁺ in crystalline In₂O₃, HSE06's diffusivity at 450 °C was 6 times the measured one, within our bar of 30 times, but its activation energy was 44% (0.21 eV) too high, which misses our bar of 25%. In amorphous InGaZnO₄, HSE06's diffusivity (a geometric mean of eight cells) was off from four measured ones by a factor of 12 (from the logarithms' root mean square), within the bar of 30, being about 12 times too low at 100 °C and 19 times too high at 400. Its activation energy was 54% (0.44 eV) over the slope through those four, which misses the bar of 25%, and the other methods' were 46 to 68% over. The search was widened after the first comparison, in which HSE06 had a factor of 14 and 61%. The four are from one study, by way of a later paper's figure, of films rich in H whose ratio we took to be 1:1:1, and don't lie on one line: deuterium's slope up to 200 °C is 0.89 eV, and H's from 300 °C is 1.29. In crystalline ZnO, where we set no bar as measured slopes disagree, HSE06's diffusivity at 300 °C was about 85 times two measured ones, which traps may lower. Models of films' anneals and transistors' drift that were built on like calculations have missed their tests against measurements."}, {"for": ["In:Ga:Zn = 3:1:2, in cells of 168 atoms, cooled at 10 K/ps"], "about": "Plane-wave PAW DFT, in periodic amorphous cells of about 72 metal atoms that a learned potential quenched and r²SCAN relaxed. r²SCAN found the structures, and the hybrids are single points there. DD-PBE0 has 1/ε∞ of exact exchange, and HISS is a double range-separated hybrid. \"HSE06, relaxed\" is no single point, but has each structure converged again in HSE06. At each charge DFT relaxed starting structures about the site, and for a full shell that stayed there a learned potential proposed more. The lowest form at the site was taken, which needn't be the lowest in the cell. Where hops were searched, it then settled, step by step, into any lower minimum that it reaches with its electrons kept, either over less than 0.2 eV or, if that minimum is no hop away, by a way no higher than its lowest hop. Values are for the settled form unless they say otherwise. H was searched throughout one sphere, of radius 3.5 Å about an O, so its forms lie at different places. At +1 it's a hydroxyl. At −1 it was searched as H⁻ on metal, and separately as a hydroxyl beside two electrons that metals trap within 4.2 Å of the H, and a level takes the lower of those in each method unless it says otherwise. That second search mostly began by drawing two metals together as the O between them made way. It had no learned potential, hops or settling, so how fast its form arises is unknown, and charge 0 wasn't started from it. A hop moves an O or H by over 1.5 Å to another site, or changes what an H is bonded to. It keeps any trapped electrons at every minimum and saddle on its way, and in r²SCAN has a barrier back of at least 0.15 eV. Its barrier is r²SCAN's highest saddle over the start, with no zero-point energy or correction for images. Where it has several, those within 0.1 eV of that one were tested too, and some lower ones, as where its prefactor is large. Its rate adds the waiting time over any of them that lengthens the wait by a quarter or more in some method. An untested one may still be the slowest. A rate is along that one way, and counts no time in any minimum but the start. A hop's end may fall further. A single hop may be undone, so these aren't the activation energies of diffusion. A hop is a site's lowest of its sort in r²SCAN, even where the defect would sooner ionise. A site has no value where none of that sort was converged, and may have none where its search suggests a lower one, so those that have one needn't be typical. Nor has it one in a method in which the hop is shallow, with a filled level at its start or a counted saddle over the conduction edge or within 0.3 eV of it. Rates are from harmonic transition-state theory with quantum modes and no thermal expansion, times Skodje and Truhlar's tunnelling factor for a parabolic barrier. A prefactor is one saddle's rate divided by exp(−barrier/kT), so it includes the zero-point energy, which the barrier leaves out. Every method's rate has r²SCAN's prefactor, in which any other mode within 15 cm⁻¹ of zero counts as 15. Two sites of a cell that give the same values, as where they lead to one form, count once. The methods share their sites, so they can agree on a difference that is only the sites' scatter, and the margin is only about one standard error of a difference. Against the RPA at the same structures, 36 barriers of defects with H were on average 12% lower in r²SCAN, and 7 to 8% in HSE06 and DD-PBE0, while HISS's scattered by 12%. For 24 of bare vacancies, the root mean square difference was 5% in HSE06 and DD-PBE0, 10% in r²SCAN and 14% in HISS. Converged again in cells eight times as large, in r²SCAN at the lower cutoff, 61 barriers moved by 0.10 eV (root mean square; 12% of their mean), and most where the defect rearranges the film widely. Nine more had saddles whose filled level lay over r²SCAN's conduction edge or within 0.3 eV of it, and at least four of those ionised. Even with their electrons kept at the defect, the nine fell by 25% on average (17% in HSE06 at those structures), and two by over 75%. We found no measurement of single hops in a film, or of H⁻'s, so only H⁺'s long-range diffusion was tested. For H⁺ in crystalline In₂O₃, HSE06's diffusivity at 450 °C was 6 times the measured one, within our bar of 30 times, but its activation energy was 44% (0.21 eV) too high, which misses our bar of 25%. In amorphous InGaZnO₄, HSE06's diffusivity (a geometric mean of eight cells) was off from four measured ones by a factor of 12 (from the logarithms' root mean square), within the bar of 30, being about 12 times too low at 100 °C and 19 times too high at 400. Its activation energy was 54% (0.44 eV) over the slope through those four, which misses the bar of 25%, and the other methods' were 46 to 68% over. The search was widened after the first comparison, in which HSE06 had a factor of 14 and 61%. The four are from one study, by way of a later paper's figure, of films rich in H whose ratio we took to be 1:1:1, and don't lie on one line: deuterium's slope up to 200 °C is 0.89 eV, and H's from 300 °C is 1.29. In crystalline ZnO, where we set no bar as measured slopes disagree, HSE06's diffusivity at 300 °C was about 85 times two measured ones, which traps may lower. Models of films' anneals and transistors' drift that were built on like calculations have missed their tests against measurements."}, {"for": ["In:W:Zn = 3:1:2, in cells of 155 atoms, cooled at 30 K/ps"], "about": "Plane-wave PAW DFT, in periodic amorphous cells of 52 to 72 metal atoms that a learned potential quenched and r²SCAN relaxed. r²SCAN found the structures, and the hybrids are single points there. DD-PBE0 has 1/ε∞ of exact exchange, and HISS is a double range-separated hybrid. \"HSE06, relaxed\" is no single point, but has each structure converged again in HSE06. At each charge DFT relaxed starting structures about the site, and for a full shell that stayed there a learned potential proposed more. The lowest form at the site was taken, which needn't be the lowest in the cell. Where hops were searched, it then settled, step by step, into any lower minimum that it reaches with its electrons kept, either over less than 0.2 eV or, if that minimum is no hop away, by a way no higher than its lowest hop. Values are for the settled form unless they say otherwise. No search was made for single electrons on one or two W ions, which r²SCAN may not hold. H was searched throughout one sphere, of radius 3.5 Å about an O, so its forms lie at different places. At +1 it's a hydroxyl. At −1 it was searched as H⁻ on metal, and separately as a hydroxyl beside two electrons that metals trap within 4.2 Å of the H, and a level takes the lower of those in each method unless it says otherwise. That second search mostly began by drawing two metals together as the O between them made way, or by making room for a lone pair on any Sn, Sb or Ge. It had no learned potential, hops or settling, so how fast its form arises is unknown, and charge 0 wasn't started from it. A hop moves an O or H by over 1.5 Å to another site, or changes what an H is bonded to. It keeps any trapped electrons at every minimum and saddle on its way, and in r²SCAN has a barrier back of at least 0.15 eV. Its barrier is r²SCAN's highest saddle over the start, with no zero-point energy or correction for images. Where it has several, those within 0.1 eV of that one were tested too, and some lower ones, as where its prefactor is large. Its rate adds the waiting time over any of them that lengthens the wait by a quarter or more in some method. An untested one may still be the slowest. A rate is along that one way, and counts no time in any minimum but the start. A hop's end may fall further. A single hop may be undone, so these aren't the activation energies of diffusion. A hop is a site's lowest of its sort in r²SCAN, even where the defect would sooner ionise. A site has no value where none of that sort was converged, and may have none where its search suggests a lower one, so those that have one needn't be typical. Nor has it one in a method in which the hop is shallow, with a filled level at its start or a counted saddle over the conduction edge or within 0.3 eV of it. Rates are from harmonic transition-state theory with quantum modes and no thermal expansion, times Skodje and Truhlar's tunnelling factor for a parabolic barrier. A prefactor is one saddle's rate divided by exp(−barrier/kT), so it includes the zero-point energy, which the barrier leaves out. Every method's rate has r²SCAN's prefactor, in which any other mode within 15 cm⁻¹ of zero counts as 15. Two sites of a cell that give the same values, as where they lead to one form, count once. The methods share their sites, so they can agree on a difference that is only the sites' scatter, and the margin is only about one standard error of a difference. A random sample of defects was repeated, across some tens of amorphous oxides of In or Sn with various other cations. Against the RPA at the same structures, 227 barriers differed by 14% of their mean in r²SCAN, 8% in HSE06, 7% in DD-PBE0 and 18% in HISS (root mean squares). On average r²SCAN's were 7% lower, and HISS's 7% higher. The following tests are of the same methods in amorphous In–Ga–Zn oxides, and not in this film. Converged again in cells eight times as large, in r²SCAN at the lower cutoff, 61 barriers moved by 0.10 eV (root mean square; 12% of their mean), and most where the defect rearranges the film widely. Nine more had saddles whose filled level lay over r²SCAN's conduction edge or within 0.3 eV of it, and at least four of those ionised. Even with their electrons kept at the defect, the nine fell by 25% on average (17% in HSE06 at those structures), and two by over 75%. Nothing that this method gives for defects in this film has been checked against measurements. Against six measured amorphous oxides with Sn or Mg, HSE06's gaps were on average 31% too narrow, and HISS's and DD-PBE0's 12 and 15% off (root mean squares). What follows is of the same method in oxides of In, Ga and Zn alone. We found no measurement of single hops in a film, or of H⁻'s, so only H⁺'s long-range diffusion was tested. For H⁺ in crystalline In₂O₃, HSE06's diffusivity at 450 °C was 6 times the measured one, within our bar of 30 times, but its activation energy was 44% (0.21 eV) too high, which misses our bar of 25%. In amorphous InGaZnO₄, HSE06's diffusivity (a geometric mean of eight cells) was off from four measured ones by a factor of 12 (from the logarithms' root mean square), within the bar of 30, being about 12 times too low at 100 °C and 19 times too high at 400. Its activation energy was 54% (0.44 eV) over the slope through those four, which misses the bar of 25%, and the other methods' were 46 to 68% over. The search was widened after the first comparison, in which HSE06 had a factor of 14 and 61%. The four are from one study, by way of a later paper's figure, of films rich in H whose ratio we took to be 1:1:1, and don't lie on one line: deuterium's slope up to 200 °C is 0.89 eV, and H's from 300 °C is 1.29. In crystalline ZnO, where we set no bar as measured slopes disagree, HSE06's diffusivity at 300 °C was about 85 times two measured ones, which traps may lower. Models of films' anneals and transistors' drift that were built on like calculations have missed their tests against measurements."}], "members": [{"member": "In:Mg:Zn = 3:1:2, in cells of 162 atoms, cooled at 30 K/ps", "note": "Over 11 of 12 sites, with a standard error of about 0.55.", "r²SCAN": 9.2, "HSE06": 9.1, "DD-PBE0": 9.1, "HISS": 9.0, "HSE06, relaxed": 9.1}, {"member": "In:Al:Zn = 3:1:2, in cells of 154 atoms, cooled at 30 K/ps", "note": "Over 15 of 18 sites, with a standard error of about 0.46. At 1 of the 18 sites the hop is too fast for the theory in some method, and the mean takes its formula's rate all the same, up to kT/h.", "r²SCAN": 9.0, "HSE06": 8.9, "DD-PBE0": 8.8, "HISS": 8.6, "HSE06, relaxed": 8.9}, {"member": "In:Ga:Zn = 3:1:2, in cells of 168 atoms, cooled at 10 K/ps", "note": "Over 24 of 28 sites, with a standard error of about 0.37.", "r²SCAN": 8.6, "HSE06": 8.5, "DD-PBE0": 8.4, "HISS": 8.1, "HSE06, relaxed": 8.4}, {"member": "In:Si:Zn = 3:1:2, in cells of 145 atoms, cooled at 30 K/ps", "note": "Over 17 of 18 sites, with a standard error of about 0.34.", "r²SCAN": 8.9, "HSE06": 8.8, "DD-PBE0": 8.6, "HISS": 8.2, "HSE06, relaxed": 8.8}, {"member": "In:Sn:Zn = 3:1:2, in cells of 145 atoms, cooled at 30 K/ps", "note": "Over 16 of 18 sites, with a standard error of about 0.38.", "r²SCAN": 9.3, "HSE06": 9.2, "DD-PBE0": 9.2, "HISS": 8.8, "HSE06, relaxed": 9.2}, {"member": "In:Hf:Zn = 3:1:2, in cells of 145 atoms, cooled at 30 K/ps", "note": "Over 18 of 18 sites, with a standard error of about 0.36. At 1 of the 18 sites the hop is too fast for the theory in some method, and the mean takes its formula's rate all the same, up to kT/h.", "r²SCAN": 8.8, "HSE06": 8.8, "DD-PBE0": 8.8, "HISS": 8.5, "HSE06, relaxed": 8.8}, {"member": "In:W:Zn = 3:1:2, in cells of 155 atoms, cooled at 30 K/ps", "note": "Over 13 of 18 sites, with a standard error of about 0.55.", "r²SCAN": 8.5, "HSE06": 8.2, "DD-PBE0": 8.2, "HISS": 7.6, "HSE06, relaxed": 8.2}], "agreement": {"margin": 0.78, "all methods": {"on_each_member's_sign": {"agree": 7, "disagree": 0}, "on_each_pair's_order": {"agree": 1, "disagree": 0, "too_close_to_tell": 20}}, "HSE06 against r²SCAN": {"on_each_member's_sign": {"agree": 7, "disagree": 0}, "on_each_pair's_order": {"agree": 1, "disagree": 0, "too_close_to_tell": 20}, "mean_difference": -0.114, "mean_absolute_difference_as_percent_of_the_mean_size": 1.3, "mean_absolute_difference_in_changes_between_members_as_percent_of_their_mean_size": null}, "DD-PBE0 against r²SCAN": {"on_each_member's_sign": {"agree": 7, "disagree": 0}, "on_each_pair's_order": {"agree": 1, "disagree": 0, "too_close_to_tell": 20}, "mean_difference": -0.171, "mean_absolute_difference_as_percent_of_the_mean_size": 1.9, "mean_absolute_difference_in_changes_between_members_as_percent_of_their_mean_size": null}, "HISS against r²SCAN": {"on_each_member's_sign": {"agree": 7, "disagree": 0}, "on_each_pair's_order": {"agree": 1, "disagree": 0, "too_close_to_tell": 20}, "mean_difference": -0.5, "mean_absolute_difference_as_percent_of_the_mean_size": 5.6, "mean_absolute_difference_in_changes_between_members_as_percent_of_their_mean_size": null}, "HSE06, relaxed against r²SCAN": {"on_each_member's_sign": {"agree": 7, "disagree": 0}, "on_each_pair's_order": {"agree": 1, "disagree": 0, "too_close_to_tell": 20}, "mean_difference": -0.129, "mean_absolute_difference_as_percent_of_the_mean_size": 1.4, "mean_absolute_difference_in_changes_between_members_as_percent_of_their_mean_size": null}}}, {"quantity": "the mean over sites of the barrier of the lowest hop found at charge −1 (H moves among the metals), in eV", "methods_and_checks": [{"for": ["In:Mg:Zn = 3:1:2, in cells of 162 atoms, cooled at 30 K/ps", "In:Al:Zn = 3:1:2, in cells of 154 atoms, cooled at 30 K/ps", "In:Si:Zn = 3:1:2, in cells of 145 atoms, cooled at 30 K/ps", "In:Sn:Zn = 3:1:2, in cells of 145 atoms, cooled at 30 K/ps", "In:Hf:Zn = 3:1:2, in cells of 145 atoms, cooled at 30 K/ps"], "about": "Plane-wave PAW DFT, in periodic amorphous cells of 52 to 72 metal atoms that a learned potential quenched and r²SCAN relaxed. r²SCAN found the structures, and the hybrids are single points there. DD-PBE0 has 1/ε∞ of exact exchange, and HISS is a double range-separated hybrid. \"HSE06, relaxed\" is no single point, but has each structure converged again in HSE06. At each charge DFT relaxed starting structures about the site, and for a full shell that stayed there a learned potential proposed more. The lowest form at the site was taken, which needn't be the lowest in the cell. Where hops were searched, it then settled, step by step, into any lower minimum that it reaches with its electrons kept, either over less than 0.2 eV or, if that minimum is no hop away, by a way no higher than its lowest hop. Values are for the settled form unless they say otherwise. H was searched throughout one sphere, of radius 3.5 Å about an O, so its forms lie at different places. At +1 it's a hydroxyl. At −1 it was searched as H⁻ on metal, and separately as a hydroxyl beside two electrons that metals trap within 4.2 Å of the H, and a level takes the lower of those in each method unless it says otherwise. That second search mostly began by drawing two metals together as the O between them made way, or by making room for a lone pair on any Sn, Sb or Ge. It had no learned potential, hops or settling, so how fast its form arises is unknown, and charge 0 wasn't started from it. A hop moves an O or H by over 1.5 Å to another site, or changes what an H is bonded to. It keeps any trapped electrons at every minimum and saddle on its way, and in r²SCAN has a barrier back of at least 0.15 eV. Its barrier is r²SCAN's highest saddle over the start, with no zero-point energy or correction for images. Where it has several, those within 0.1 eV of that one were tested too, and some lower ones, as where its prefactor is large. Its rate adds the waiting time over any of them that lengthens the wait by a quarter or more in some method. An untested one may still be the slowest. A rate is along that one way, and counts no time in any minimum but the start. A hop's end may fall further. A single hop may be undone, so these aren't the activation energies of diffusion. A hop is a site's lowest of its sort in r²SCAN, even where the defect would sooner ionise. A site has no value where none of that sort was converged, and may have none where its search suggests a lower one, so those that have one needn't be typical. Nor has it one in a method in which the hop is shallow, with a filled level at its start or a counted saddle over the conduction edge or within 0.3 eV of it. Two sites of a cell that give the same values, as where they lead to one form, count once. The methods share their sites, so they can agree on a difference that is only the sites' scatter, and the margin is only about one standard error of a difference. A random sample of defects was repeated, across some tens of amorphous oxides of In or Sn with various other cations. Against the RPA at the same structures, 227 barriers differed by 14% of their mean in r²SCAN, 8% in HSE06, 7% in DD-PBE0 and 18% in HISS (root mean squares). On average r²SCAN's were 7% lower, and HISS's 7% higher. The following tests are of the same methods in amorphous In–Ga–Zn oxides, and not in this film. Converged again in cells eight times as large, in r²SCAN at the lower cutoff, 61 barriers moved by 0.10 eV (root mean square; 12% of their mean), and most where the defect rearranges the film widely. Nine more had saddles whose filled level lay over r²SCAN's conduction edge or within 0.3 eV of it, and at least four of those ionised. Even with their electrons kept at the defect, the nine fell by 25% on average (17% in HSE06 at those structures), and two by over 75%. Nothing that this method gives for defects in this film has been checked against measurements. Against six measured amorphous oxides with Sn or Mg, HSE06's gaps were on average 31% too narrow, and HISS's and DD-PBE0's 12 and 15% off (root mean squares). What follows is of the same method in oxides of In, Ga and Zn alone. We found no measurement of single hops in a film, or of H⁻'s, so only H⁺'s long-range diffusion was tested. For H⁺ in crystalline In₂O₃, HSE06's diffusivity at 450 °C was 6 times the measured one, within our bar of 30 times, but its activation energy was 44% (0.21 eV) too high, which misses our bar of 25%. In amorphous InGaZnO₄, HSE06's diffusivity (a geometric mean of eight cells) was off from four measured ones by a factor of 12 (from the logarithms' root mean square), within the bar of 30, being about 12 times too low at 100 °C and 19 times too high at 400. Its activation energy was 54% (0.44 eV) over the slope through those four, which misses the bar of 25%, and the other methods' were 46 to 68% over. The search was widened after the first comparison, in which HSE06 had a factor of 14 and 61%. The four are from one study, by way of a later paper's figure, of films rich in H whose ratio we took to be 1:1:1, and don't lie on one line: deuterium's slope up to 200 °C is 0.89 eV, and H's from 300 °C is 1.29. In crystalline ZnO, where we set no bar as measured slopes disagree, HSE06's diffusivity at 300 °C was about 85 times two measured ones, which traps may lower. Models of films' anneals and transistors' drift that were built on like calculations have missed their tests against measurements."}, {"for": ["In:Ga:Zn = 3:1:2, in cells of 168 atoms, cooled at 10 K/ps"], "about": "Plane-wave PAW DFT, in periodic amorphous cells of about 72 metal atoms that a learned potential quenched and r²SCAN relaxed. r²SCAN found the structures, and the hybrids are single points there. DD-PBE0 has 1/ε∞ of exact exchange, and HISS is a double range-separated hybrid. \"HSE06, relaxed\" is no single point, but has each structure converged again in HSE06. At each charge DFT relaxed starting structures about the site, and for a full shell that stayed there a learned potential proposed more. The lowest form at the site was taken, which needn't be the lowest in the cell. Where hops were searched, it then settled, step by step, into any lower minimum that it reaches with its electrons kept, either over less than 0.2 eV or, if that minimum is no hop away, by a way no higher than its lowest hop. Values are for the settled form unless they say otherwise. H was searched throughout one sphere, of radius 3.5 Å about an O, so its forms lie at different places. At +1 it's a hydroxyl. At −1 it was searched as H⁻ on metal, and separately as a hydroxyl beside two electrons that metals trap within 4.2 Å of the H, and a level takes the lower of those in each method unless it says otherwise. That second search mostly began by drawing two metals together as the O between them made way. It had no learned potential, hops or settling, so how fast its form arises is unknown, and charge 0 wasn't started from it. A hop moves an O or H by over 1.5 Å to another site, or changes what an H is bonded to. It keeps any trapped electrons at every minimum and saddle on its way, and in r²SCAN has a barrier back of at least 0.15 eV. Its barrier is r²SCAN's highest saddle over the start, with no zero-point energy or correction for images. Where it has several, those within 0.1 eV of that one were tested too, and some lower ones, as where its prefactor is large. Its rate adds the waiting time over any of them that lengthens the wait by a quarter or more in some method. An untested one may still be the slowest. A rate is along that one way, and counts no time in any minimum but the start. A hop's end may fall further. A single hop may be undone, so these aren't the activation energies of diffusion. A hop is a site's lowest of its sort in r²SCAN, even where the defect would sooner ionise. A site has no value where none of that sort was converged, and may have none where its search suggests a lower one, so those that have one needn't be typical. Nor has it one in a method in which the hop is shallow, with a filled level at its start or a counted saddle over the conduction edge or within 0.3 eV of it. Two sites of a cell that give the same values, as where they lead to one form, count once. The methods share their sites, so they can agree on a difference that is only the sites' scatter, and the margin is only about one standard error of a difference. Against the RPA at the same structures, 36 barriers of defects with H were on average 12% lower in r²SCAN, and 7 to 8% in HSE06 and DD-PBE0, while HISS's scattered by 12%. For 24 of bare vacancies, the root mean square difference was 5% in HSE06 and DD-PBE0, 10% in r²SCAN and 14% in HISS. Converged again in cells eight times as large, in r²SCAN at the lower cutoff, 61 barriers moved by 0.10 eV (root mean square; 12% of their mean), and most where the defect rearranges the film widely. Nine more had saddles whose filled level lay over r²SCAN's conduction edge or within 0.3 eV of it, and at least four of those ionised. Even with their electrons kept at the defect, the nine fell by 25% on average (17% in HSE06 at those structures), and two by over 75%. We found no measurement of single hops in a film, or of H⁻'s, so only H⁺'s long-range diffusion was tested. For H⁺ in crystalline In₂O₃, HSE06's diffusivity at 450 °C was 6 times the measured one, within our bar of 30 times, but its activation energy was 44% (0.21 eV) too high, which misses our bar of 25%. In amorphous InGaZnO₄, HSE06's diffusivity (a geometric mean of eight cells) was off from four measured ones by a factor of 12 (from the logarithms' root mean square), within the bar of 30, being about 12 times too low at 100 °C and 19 times too high at 400. Its activation energy was 54% (0.44 eV) over the slope through those four, which misses the bar of 25%, and the other methods' were 46 to 68% over. The search was widened after the first comparison, in which HSE06 had a factor of 14 and 61%. The four are from one study, by way of a later paper's figure, of films rich in H whose ratio we took to be 1:1:1, and don't lie on one line: deuterium's slope up to 200 °C is 0.89 eV, and H's from 300 °C is 1.29. In crystalline ZnO, where we set no bar as measured slopes disagree, HSE06's diffusivity at 300 °C was about 85 times two measured ones, which traps may lower. Models of films' anneals and transistors' drift that were built on like calculations have missed their tests against measurements."}, {"for": ["In:W:Zn = 3:1:2, in cells of 155 atoms, cooled at 30 K/ps"], "about": "Plane-wave PAW DFT, in periodic amorphous cells of 52 to 72 metal atoms that a learned potential quenched and r²SCAN relaxed. r²SCAN found the structures, and the hybrids are single points there. DD-PBE0 has 1/ε∞ of exact exchange, and HISS is a double range-separated hybrid. \"HSE06, relaxed\" is no single point, but has each structure converged again in HSE06. At each charge DFT relaxed starting structures about the site, and for a full shell that stayed there a learned potential proposed more. The lowest form at the site was taken, which needn't be the lowest in the cell. Where hops were searched, it then settled, step by step, into any lower minimum that it reaches with its electrons kept, either over less than 0.2 eV or, if that minimum is no hop away, by a way no higher than its lowest hop. Values are for the settled form unless they say otherwise. No search was made for single electrons on one or two W ions, which r²SCAN may not hold. H was searched throughout one sphere, of radius 3.5 Å about an O, so its forms lie at different places. At +1 it's a hydroxyl. At −1 it was searched as H⁻ on metal, and separately as a hydroxyl beside two electrons that metals trap within 4.2 Å of the H, and a level takes the lower of those in each method unless it says otherwise. That second search mostly began by drawing two metals together as the O between them made way, or by making room for a lone pair on any Sn, Sb or Ge. It had no learned potential, hops or settling, so how fast its form arises is unknown, and charge 0 wasn't started from it. A hop moves an O or H by over 1.5 Å to another site, or changes what an H is bonded to. It keeps any trapped electrons at every minimum and saddle on its way, and in r²SCAN has a barrier back of at least 0.15 eV. Its barrier is r²SCAN's highest saddle over the start, with no zero-point energy or correction for images. Where it has several, those within 0.1 eV of that one were tested too, and some lower ones, as where its prefactor is large. Its rate adds the waiting time over any of them that lengthens the wait by a quarter or more in some method. An untested one may still be the slowest. A rate is along that one way, and counts no time in any minimum but the start. A hop's end may fall further. A single hop may be undone, so these aren't the activation energies of diffusion. A hop is a site's lowest of its sort in r²SCAN, even where the defect would sooner ionise. A site has no value where none of that sort was converged, and may have none where its search suggests a lower one, so those that have one needn't be typical. Nor has it one in a method in which the hop is shallow, with a filled level at its start or a counted saddle over the conduction edge or within 0.3 eV of it. Two sites of a cell that give the same values, as where they lead to one form, count once. The methods share their sites, so they can agree on a difference that is only the sites' scatter, and the margin is only about one standard error of a difference. A random sample of defects was repeated, across some tens of amorphous oxides of In or Sn with various other cations. Against the RPA at the same structures, 227 barriers differed by 14% of their mean in r²SCAN, 8% in HSE06, 7% in DD-PBE0 and 18% in HISS (root mean squares). On average r²SCAN's were 7% lower, and HISS's 7% higher. The following tests are of the same methods in amorphous In–Ga–Zn oxides, and not in this film. Converged again in cells eight times as large, in r²SCAN at the lower cutoff, 61 barriers moved by 0.10 eV (root mean square; 12% of their mean), and most where the defect rearranges the film widely. Nine more had saddles whose filled level lay over r²SCAN's conduction edge or within 0.3 eV of it, and at least four of those ionised. Even with their electrons kept at the defect, the nine fell by 25% on average (17% in HSE06 at those structures), and two by over 75%. Nothing that this method gives for defects in this film has been checked against measurements. Against six measured amorphous oxides with Sn or Mg, HSE06's gaps were on average 31% too narrow, and HISS's and DD-PBE0's 12 and 15% off (root mean squares). What follows is of the same method in oxides of In, Ga and Zn alone. We found no measurement of single hops in a film, or of H⁻'s, so only H⁺'s long-range diffusion was tested. For H⁺ in crystalline In₂O₃, HSE06's diffusivity at 450 °C was 6 times the measured one, within our bar of 30 times, but its activation energy was 44% (0.21 eV) too high, which misses our bar of 25%. In amorphous InGaZnO₄, HSE06's diffusivity (a geometric mean of eight cells) was off from four measured ones by a factor of 12 (from the logarithms' root mean square), within the bar of 30, being about 12 times too low at 100 °C and 19 times too high at 400. Its activation energy was 54% (0.44 eV) over the slope through those four, which misses the bar of 25%, and the other methods' were 46 to 68% over. The search was widened after the first comparison, in which HSE06 had a factor of 14 and 61%. The four are from one study, by way of a later paper's figure, of films rich in H whose ratio we took to be 1:1:1, and don't lie on one line: deuterium's slope up to 200 °C is 0.89 eV, and H's from 300 °C is 1.29. In crystalline ZnO, where we set no bar as measured slopes disagree, HSE06's diffusivity at 300 °C was about 85 times two measured ones, which traps may lower. Models of films' anneals and transistors' drift that were built on like calculations have missed their tests against measurements."}], "members": [{"member": "In:Mg:Zn = 3:1:2, in cells of 162 atoms, cooled at 30 K/ps", "note": "Over 11 of 12 sites, with a standard error of about 0.11. In r²SCAN the defect would probably ionise first at 2 of them.", "r²SCAN": 0.73, "HSE06": 0.74, "DD-PBE0": 0.74, "HISS": 0.78, "HSE06, relaxed": 0.74}, {"member": "In:Al:Zn = 3:1:2, in cells of 154 atoms, cooled at 30 K/ps", "note": "Over 16 of 18 sites, with a standard error of about 0.10. In r²SCAN the defect would probably ionise first at 1 of them.", "r²SCAN": 0.74, "HSE06": 0.75, "DD-PBE0": 0.75, "HISS": 0.8, "HSE06, relaxed": 0.75}, {"member": "In:Ga:Zn = 3:1:2, in cells of 168 atoms, cooled at 10 K/ps", "note": "Over 22 of 28 sites, with a standard error of about 0.09. In r²SCAN the defect would probably ionise first at 9 of them.", "r²SCAN": 0.83, "HSE06": 0.84, "DD-PBE0": 0.84, "HISS": 0.91, "HSE06, relaxed": 0.83}, {"member": "In:Si:Zn = 3:1:2, in cells of 145 atoms, cooled at 30 K/ps", "note": "Over 17 of 18 sites, with a standard error of about 0.12. In r²SCAN the defect would probably ionise first at 1 of them.", "r²SCAN": 0.87, "HSE06": 0.85, "DD-PBE0": 0.86, "HISS": 0.92, "HSE06, relaxed": 0.85}, {"member": "In:Sn:Zn = 3:1:2, in cells of 145 atoms, cooled at 30 K/ps", "note": "Over 17 of 18 sites, with a standard error of about 0.13. In r²SCAN the defect would probably ionise first at 4 of them, and the hop is shallow at 6 of them, where a larger cell would probably lower its barrier.", "HSE06": 0.82, "DD-PBE0": 0.82, "HISS": 0.92, "HSE06, relaxed": 0.81}, {"member": "In:Hf:Zn = 3:1:2, in cells of 145 atoms, cooled at 30 K/ps", "note": "Over 16 of 18 sites, with a standard error of about 0.08. In r²SCAN the defect would probably ionise first at 1 of them.", "r²SCAN": 0.95, "HSE06": 0.96, "DD-PBE0": 0.96, "HISS": 1.0, "HSE06, relaxed": 0.95}, {"member": "In:W:Zn = 3:1:2, in cells of 155 atoms, cooled at 30 K/ps", "note": "Over 15 of 18 sites, with a standard error of about 0.09. In r²SCAN the defect would probably ionise first at 1 of them.", "r²SCAN": 0.89, "HSE06": 0.89, "DD-PBE0": 0.9, "HISS": 0.96, "HSE06, relaxed": 0.9}], "agreement": {"margin": 0.19, "all methods": {"on_each_member's_sign": {"agree": 7, "disagree": 0}, "on_each_pair's_order": {"agree": 2, "disagree": 0, "too_close_to_tell": 19}}, "DD-PBE0 against HSE06": {"on_each_member's_sign": {"agree": 7, "disagree": 0}, "on_each_pair's_order": {"agree": 2, "disagree": 0, "too_close_to_tell": 19}, "mean_difference": 0.00286, "mean_absolute_difference_as_percent_of_the_mean_size": 0.3, "mean_absolute_difference_in_changes_between_members_as_percent_of_their_mean_size": null}, "HISS against HSE06": {"on_each_member's_sign": {"agree": 7, "disagree": 0}, "on_each_pair's_order": {"agree": 2, "disagree": 0, "too_close_to_tell": 19}, "mean_difference": 0.0629, "mean_absolute_difference_as_percent_of_the_mean_size": 7.5, "mean_absolute_difference_in_changes_between_members_as_percent_of_their_mean_size": null}, "HSE06, relaxed against HSE06": {"on_each_member's_sign": {"agree": 7, "disagree": 0}, "on_each_pair's_order": {"agree": 2, "disagree": 0, "too_close_to_tell": 19}, "mean_difference": -0.00286, "mean_absolute_difference_as_percent_of_the_mean_size": 0.7, "mean_absolute_difference_in_changes_between_members_as_percent_of_their_mean_size": null}, "r²SCAN against HSE06": {"on_each_member's_sign": {"agree": 6, "disagree": 0}, "on_each_pair's_order": {"agree": 2, "disagree": 0, "too_close_to_tell": 13}, "mean_difference": -0.00333, "mean_absolute_difference_as_percent_of_the_mean_size": 1.2, "mean_absolute_difference_in_changes_between_members_as_percent_of_their_mean_size": null}}}, {"quantity": "the mean over sites of log10 of the rate per second of the lowest hop found at charge −1 (H moves among the metals), at 400 °C", "methods_and_checks": [{"for": ["In:Mg:Zn = 3:1:2, in cells of 162 atoms, cooled at 30 K/ps", "In:Al:Zn = 3:1:2, in cells of 154 atoms, cooled at 30 K/ps", "In:Si:Zn = 3:1:2, in cells of 145 atoms, cooled at 30 K/ps", "In:Sn:Zn = 3:1:2, in cells of 145 atoms, cooled at 30 K/ps", "In:Hf:Zn = 3:1:2, in cells of 145 atoms, cooled at 30 K/ps"], "about": "Plane-wave PAW DFT, in periodic amorphous cells of 52 to 72 metal atoms that a learned potential quenched and r²SCAN relaxed. r²SCAN found the structures, and the hybrids are single points there. DD-PBE0 has 1/ε∞ of exact exchange, and HISS is a double range-separated hybrid. \"HSE06, relaxed\" is no single point, but has each structure converged again in HSE06. At each charge DFT relaxed starting structures about the site, and for a full shell that stayed there a learned potential proposed more. The lowest form at the site was taken, which needn't be the lowest in the cell. Where hops were searched, it then settled, step by step, into any lower minimum that it reaches with its electrons kept, either over less than 0.2 eV or, if that minimum is no hop away, by a way no higher than its lowest hop. Values are for the settled form unless they say otherwise. H was searched throughout one sphere, of radius 3.5 Å about an O, so its forms lie at different places. At +1 it's a hydroxyl. At −1 it was searched as H⁻ on metal, and separately as a hydroxyl beside two electrons that metals trap within 4.2 Å of the H, and a level takes the lower of those in each method unless it says otherwise. That second search mostly began by drawing two metals together as the O between them made way, or by making room for a lone pair on any Sn, Sb or Ge. It had no learned potential, hops or settling, so how fast its form arises is unknown, and charge 0 wasn't started from it. A hop moves an O or H by over 1.5 Å to another site, or changes what an H is bonded to. It keeps any trapped electrons at every minimum and saddle on its way, and in r²SCAN has a barrier back of at least 0.15 eV. Its barrier is r²SCAN's highest saddle over the start, with no zero-point energy or correction for images. Where it has several, those within 0.1 eV of that one were tested too, and some lower ones, as where its prefactor is large. Its rate adds the waiting time over any of them that lengthens the wait by a quarter or more in some method. An untested one may still be the slowest. A rate is along that one way, and counts no time in any minimum but the start. A hop's end may fall further. A single hop may be undone, so these aren't the activation energies of diffusion. A hop is a site's lowest of its sort in r²SCAN, even where the defect would sooner ionise. A site has no value where none of that sort was converged, and may have none where its search suggests a lower one, so those that have one needn't be typical. Nor has it one in a method in which the hop is shallow, with a filled level at its start or a counted saddle over the conduction edge or within 0.3 eV of it. Rates are from harmonic transition-state theory with quantum modes and no thermal expansion, times Skodje and Truhlar's tunnelling factor for a parabolic barrier. A prefactor is one saddle's rate divided by exp(−barrier/kT), so it includes the zero-point energy, which the barrier leaves out. Every method's rate has r²SCAN's prefactor, in which any other mode within 15 cm⁻¹ of zero counts as 15. Two sites of a cell that give the same values, as where they lead to one form, count once. The methods share their sites, so they can agree on a difference that is only the sites' scatter, and the margin is only about one standard error of a difference. A random sample of defects was repeated, across some tens of amorphous oxides of In or Sn with various other cations. Against the RPA at the same structures, 227 barriers differed by 14% of their mean in r²SCAN, 8% in HSE06, 7% in DD-PBE0 and 18% in HISS (root mean squares). On average r²SCAN's were 7% lower, and HISS's 7% higher. The following tests are of the same methods in amorphous In–Ga–Zn oxides, and not in this film. Converged again in cells eight times as large, in r²SCAN at the lower cutoff, 61 barriers moved by 0.10 eV (root mean square; 12% of their mean), and most where the defect rearranges the film widely. Nine more had saddles whose filled level lay over r²SCAN's conduction edge or within 0.3 eV of it, and at least four of those ionised. Even with their electrons kept at the defect, the nine fell by 25% on average (17% in HSE06 at those structures), and two by over 75%. Nothing that this method gives for defects in this film has been checked against measurements. Against six measured amorphous oxides with Sn or Mg, HSE06's gaps were on average 31% too narrow, and HISS's and DD-PBE0's 12 and 15% off (root mean squares). What follows is of the same method in oxides of In, Ga and Zn alone. We found no measurement of single hops in a film, or of H⁻'s, so only H⁺'s long-range diffusion was tested. For H⁺ in crystalline In₂O₃, HSE06's diffusivity at 450 °C was 6 times the measured one, within our bar of 30 times, but its activation energy was 44% (0.21 eV) too high, which misses our bar of 25%. In amorphous InGaZnO₄, HSE06's diffusivity (a geometric mean of eight cells) was off from four measured ones by a factor of 12 (from the logarithms' root mean square), within the bar of 30, being about 12 times too low at 100 °C and 19 times too high at 400. Its activation energy was 54% (0.44 eV) over the slope through those four, which misses the bar of 25%, and the other methods' were 46 to 68% over. The search was widened after the first comparison, in which HSE06 had a factor of 14 and 61%. The four are from one study, by way of a later paper's figure, of films rich in H whose ratio we took to be 1:1:1, and don't lie on one line: deuterium's slope up to 200 °C is 0.89 eV, and H's from 300 °C is 1.29. In crystalline ZnO, where we set no bar as measured slopes disagree, HSE06's diffusivity at 300 °C was about 85 times two measured ones, which traps may lower. Models of films' anneals and transistors' drift that were built on like calculations have missed their tests against measurements."}, {"for": ["In:Ga:Zn = 3:1:2, in cells of 168 atoms, cooled at 10 K/ps"], "about": "Plane-wave PAW DFT, in periodic amorphous cells of about 72 metal atoms that a learned potential quenched and r²SCAN relaxed. r²SCAN found the structures, and the hybrids are single points there. DD-PBE0 has 1/ε∞ of exact exchange, and HISS is a double range-separated hybrid. \"HSE06, relaxed\" is no single point, but has each structure converged again in HSE06. At each charge DFT relaxed starting structures about the site, and for a full shell that stayed there a learned potential proposed more. The lowest form at the site was taken, which needn't be the lowest in the cell. Where hops were searched, it then settled, step by step, into any lower minimum that it reaches with its electrons kept, either over less than 0.2 eV or, if that minimum is no hop away, by a way no higher than its lowest hop. Values are for the settled form unless they say otherwise. H was searched throughout one sphere, of radius 3.5 Å about an O, so its forms lie at different places. At +1 it's a hydroxyl. At −1 it was searched as H⁻ on metal, and separately as a hydroxyl beside two electrons that metals trap within 4.2 Å of the H, and a level takes the lower of those in each method unless it says otherwise. That second search mostly began by drawing two metals together as the O between them made way. It had no learned potential, hops or settling, so how fast its form arises is unknown, and charge 0 wasn't started from it. A hop moves an O or H by over 1.5 Å to another site, or changes what an H is bonded to. It keeps any trapped electrons at every minimum and saddle on its way, and in r²SCAN has a barrier back of at least 0.15 eV. Its barrier is r²SCAN's highest saddle over the start, with no zero-point energy or correction for images. Where it has several, those within 0.1 eV of that one were tested too, and some lower ones, as where its prefactor is large. Its rate adds the waiting time over any of them that lengthens the wait by a quarter or more in some method. An untested one may still be the slowest. A rate is along that one way, and counts no time in any minimum but the start. A hop's end may fall further. A single hop may be undone, so these aren't the activation energies of diffusion. A hop is a site's lowest of its sort in r²SCAN, even where the defect would sooner ionise. A site has no value where none of that sort was converged, and may have none where its search suggests a lower one, so those that have one needn't be typical. Nor has it one in a method in which the hop is shallow, with a filled level at its start or a counted saddle over the conduction edge or within 0.3 eV of it. Rates are from harmonic transition-state theory with quantum modes and no thermal expansion, times Skodje and Truhlar's tunnelling factor for a parabolic barrier. A prefactor is one saddle's rate divided by exp(−barrier/kT), so it includes the zero-point energy, which the barrier leaves out. Every method's rate has r²SCAN's prefactor, in which any other mode within 15 cm⁻¹ of zero counts as 15. Two sites of a cell that give the same values, as where they lead to one form, count once. The methods share their sites, so they can agree on a difference that is only the sites' scatter, and the margin is only about one standard error of a difference. Against the RPA at the same structures, 36 barriers of defects with H were on average 12% lower in r²SCAN, and 7 to 8% in HSE06 and DD-PBE0, while HISS's scattered by 12%. For 24 of bare vacancies, the root mean square difference was 5% in HSE06 and DD-PBE0, 10% in r²SCAN and 14% in HISS. Converged again in cells eight times as large, in r²SCAN at the lower cutoff, 61 barriers moved by 0.10 eV (root mean square; 12% of their mean), and most where the defect rearranges the film widely. Nine more had saddles whose filled level lay over r²SCAN's conduction edge or within 0.3 eV of it, and at least four of those ionised. Even with their electrons kept at the defect, the nine fell by 25% on average (17% in HSE06 at those structures), and two by over 75%. We found no measurement of single hops in a film, or of H⁻'s, so only H⁺'s long-range diffusion was tested. For H⁺ in crystalline In₂O₃, HSE06's diffusivity at 450 °C was 6 times the measured one, within our bar of 30 times, but its activation energy was 44% (0.21 eV) too high, which misses our bar of 25%. In amorphous InGaZnO₄, HSE06's diffusivity (a geometric mean of eight cells) was off from four measured ones by a factor of 12 (from the logarithms' root mean square), within the bar of 30, being about 12 times too low at 100 °C and 19 times too high at 400. Its activation energy was 54% (0.44 eV) over the slope through those four, which misses the bar of 25%, and the other methods' were 46 to 68% over. The search was widened after the first comparison, in which HSE06 had a factor of 14 and 61%. The four are from one study, by way of a later paper's figure, of films rich in H whose ratio we took to be 1:1:1, and don't lie on one line: deuterium's slope up to 200 °C is 0.89 eV, and H's from 300 °C is 1.29. In crystalline ZnO, where we set no bar as measured slopes disagree, HSE06's diffusivity at 300 °C was about 85 times two measured ones, which traps may lower. Models of films' anneals and transistors' drift that were built on like calculations have missed their tests against measurements."}, {"for": ["In:W:Zn = 3:1:2, in cells of 155 atoms, cooled at 30 K/ps"], "about": "Plane-wave PAW DFT, in periodic amorphous cells of 52 to 72 metal atoms that a learned potential quenched and r²SCAN relaxed. r²SCAN found the structures, and the hybrids are single points there. DD-PBE0 has 1/ε∞ of exact exchange, and HISS is a double range-separated hybrid. \"HSE06, relaxed\" is no single point, but has each structure converged again in HSE06. At each charge DFT relaxed starting structures about the site, and for a full shell that stayed there a learned potential proposed more. The lowest form at the site was taken, which needn't be the lowest in the cell. Where hops were searched, it then settled, step by step, into any lower minimum that it reaches with its electrons kept, either over less than 0.2 eV or, if that minimum is no hop away, by a way no higher than its lowest hop. Values are for the settled form unless they say otherwise. No search was made for single electrons on one or two W ions, which r²SCAN may not hold. H was searched throughout one sphere, of radius 3.5 Å about an O, so its forms lie at different places. At +1 it's a hydroxyl. At −1 it was searched as H⁻ on metal, and separately as a hydroxyl beside two electrons that metals trap within 4.2 Å of the H, and a level takes the lower of those in each method unless it says otherwise. That second search mostly began by drawing two metals together as the O between them made way, or by making room for a lone pair on any Sn, Sb or Ge. It had no learned potential, hops or settling, so how fast its form arises is unknown, and charge 0 wasn't started from it. A hop moves an O or H by over 1.5 Å to another site, or changes what an H is bonded to. It keeps any trapped electrons at every minimum and saddle on its way, and in r²SCAN has a barrier back of at least 0.15 eV. Its barrier is r²SCAN's highest saddle over the start, with no zero-point energy or correction for images. Where it has several, those within 0.1 eV of that one were tested too, and some lower ones, as where its prefactor is large. Its rate adds the waiting time over any of them that lengthens the wait by a quarter or more in some method. An untested one may still be the slowest. A rate is along that one way, and counts no time in any minimum but the start. A hop's end may fall further. A single hop may be undone, so these aren't the activation energies of diffusion. A hop is a site's lowest of its sort in r²SCAN, even where the defect would sooner ionise. A site has no value where none of that sort was converged, and may have none where its search suggests a lower one, so those that have one needn't be typical. Nor has it one in a method in which the hop is shallow, with a filled level at its start or a counted saddle over the conduction edge or within 0.3 eV of it. Rates are from harmonic transition-state theory with quantum modes and no thermal expansion, times Skodje and Truhlar's tunnelling factor for a parabolic barrier. A prefactor is one saddle's rate divided by exp(−barrier/kT), so it includes the zero-point energy, which the barrier leaves out. Every method's rate has r²SCAN's prefactor, in which any other mode within 15 cm⁻¹ of zero counts as 15. Two sites of a cell that give the same values, as where they lead to one form, count once. The methods share their sites, so they can agree on a difference that is only the sites' scatter, and the margin is only about one standard error of a difference. A random sample of defects was repeated, across some tens of amorphous oxides of In or Sn with various other cations. Against the RPA at the same structures, 227 barriers differed by 14% of their mean in r²SCAN, 8% in HSE06, 7% in DD-PBE0 and 18% in HISS (root mean squares). On average r²SCAN's were 7% lower, and HISS's 7% higher. The following tests are of the same methods in amorphous In–Ga–Zn oxides, and not in this film. Converged again in cells eight times as large, in r²SCAN at the lower cutoff, 61 barriers moved by 0.10 eV (root mean square; 12% of their mean), and most where the defect rearranges the film widely. Nine more had saddles whose filled level lay over r²SCAN's conduction edge or within 0.3 eV of it, and at least four of those ionised. Even with their electrons kept at the defect, the nine fell by 25% on average (17% in HSE06 at those structures), and two by over 75%. Nothing that this method gives for defects in this film has been checked against measurements. Against six measured amorphous oxides with Sn or Mg, HSE06's gaps were on average 31% too narrow, and HISS's and DD-PBE0's 12 and 15% off (root mean squares). What follows is of the same method in oxides of In, Ga and Zn alone. We found no measurement of single hops in a film, or of H⁻'s, so only H⁺'s long-range diffusion was tested. For H⁺ in crystalline In₂O₃, HSE06's diffusivity at 450 °C was 6 times the measured one, within our bar of 30 times, but its activation energy was 44% (0.21 eV) too high, which misses our bar of 25%. In amorphous InGaZnO₄, HSE06's diffusivity (a geometric mean of eight cells) was off from four measured ones by a factor of 12 (from the logarithms' root mean square), within the bar of 30, being about 12 times too low at 100 °C and 19 times too high at 400. Its activation energy was 54% (0.44 eV) over the slope through those four, which misses the bar of 25%, and the other methods' were 46 to 68% over. The search was widened after the first comparison, in which HSE06 had a factor of 14 and 61%. The four are from one study, by way of a later paper's figure, of films rich in H whose ratio we took to be 1:1:1, and don't lie on one line: deuterium's slope up to 200 °C is 0.89 eV, and H's from 300 °C is 1.29. In crystalline ZnO, where we set no bar as measured slopes disagree, HSE06's diffusivity at 300 °C was about 85 times two measured ones, which traps may lower. Models of films' anneals and transistors' drift that were built on like calculations have missed their tests against measurements."}], "members": [{"member": "In:Mg:Zn = 3:1:2, in cells of 162 atoms, cooled at 30 K/ps", "note": "Over 11 of 12 sites, with a standard error of about 0.78. In r²SCAN the defect would probably ionise first at 2 of them.", "r²SCAN": 8.2, "HSE06": 8.1, "DD-PBE0": 8.0, "HISS": 7.8, "HSE06, relaxed": 8.1}, {"member": "In:Al:Zn = 3:1:2, in cells of 154 atoms, cooled at 30 K/ps", "note": "Over 16 of 18 sites, with a standard error of about 0.64. In r²SCAN the defect would probably ionise first at 1 of them.", "r²SCAN": 7.4, "HSE06": 7.4, "DD-PBE0": 7.3, "HISS": 7.0, "HSE06, relaxed": 7.3}, {"member": "In:Ga:Zn = 3:1:2, in cells of 168 atoms, cooled at 10 K/ps", "note": "Over 22 of 28 sites, with a standard error of about 0.60. In r²SCAN the defect would probably ionise first at 9 of them.", "r²SCAN": 7.0, "HSE06": 6.9, "DD-PBE0": 6.9, "HISS": 6.4, "HSE06, relaxed": 7.0}, {"member": "In:Si:Zn = 3:1:2, in cells of 145 atoms, cooled at 30 K/ps", "note": "Over 17 of 18 sites, with a standard error of about 0.82. In r²SCAN the defect would probably ionise first at 1 of them.", "r²SCAN": 6.7, "HSE06": 6.9, "DD-PBE0": 6.8, "HISS": 6.3, "HSE06, relaxed": 6.8}, {"member": "In:Sn:Zn = 3:1:2, in cells of 145 atoms, cooled at 30 K/ps", "note": "Over 16 of 18 sites, with a standard error of about 0.95. In r²SCAN the defect would probably ionise first at 4 of them, and the hop is shallow at 6 of them, where a larger cell would probably lower its barrier. At 1 of the 18 sites the hop is too fast for the theory in some method, and the mean takes its formula's rate all the same, up to kT/h.", "HSE06": 7.3, "DD-PBE0": 7.3, "HISS": 6.6, "HSE06, relaxed": 7.4}, {"member": "In:Hf:Zn = 3:1:2, in cells of 145 atoms, cooled at 30 K/ps", "note": "Over 17 of 18 sites, with a standard error of about 0.55. In r²SCAN the defect would probably ionise first at 1 of them.", "r²SCAN": 6.0, "HSE06": 6.0, "DD-PBE0": 6.0, "HISS": 5.6, "HSE06, relaxed": 6.0}, {"member": "In:W:Zn = 3:1:2, in cells of 155 atoms, cooled at 30 K/ps", "note": "Over 15 of 18 sites, with a standard error of about 0.67. In r²SCAN the defect would probably ionise first at 1 of them.", "r²SCAN": 6.4, "HSE06": 6.4, "DD-PBE0": 6.4, "HISS": 6.0, "HSE06, relaxed": 6.4}], "agreement": {"margin": 1.34, "all methods": {"on_each_member's_sign": {"agree": 7, "disagree": 0}, "on_each_pair's_order": {"agree": 2, "disagree": 0, "too_close_to_tell": 19}}, "DD-PBE0 against HSE06": {"on_each_member's_sign": {"agree": 7, "disagree": 0}, "on_each_pair's_order": {"agree": 2, "disagree": 0, "too_close_to_tell": 19}, "mean_difference": -0.0429, "mean_absolute_difference_as_percent_of_the_mean_size": 0.6, "mean_absolute_difference_in_changes_between_members_as_percent_of_their_mean_size": null}, "HISS against HSE06": {"on_each_member's_sign": {"agree": 7, "disagree": 0}, "on_each_pair's_order": {"agree": 3, "disagree": 0, "too_close_to_tell": 18}, "mean_difference": -0.471, "mean_absolute_difference_as_percent_of_the_mean_size": 6.7, "mean_absolute_difference_in_changes_between_members_as_percent_of_their_mean_size": null}, "HSE06, relaxed against HSE06": {"on_each_member's_sign": {"agree": 7, "disagree": 0}, "on_each_pair's_order": {"agree": 2, "disagree": 0, "too_close_to_tell": 19}, "mean_difference": 0.0, "mean_absolute_difference_as_percent_of_the_mean_size": 0.8, "mean_absolute_difference_in_changes_between_members_as_percent_of_their_mean_size": null}, "r²SCAN against HSE06": {"on_each_member's_sign": {"agree": 6, "disagree": 0}, "on_each_pair's_order": {"agree": 3, "disagree": 0, "too_close_to_tell": 12}, "mean_difference": 0.0, "mean_absolute_difference_as_percent_of_the_mean_size": 1.0, "mean_absolute_difference_in_changes_between_members_as_percent_of_their_mean_size": null}}}, {"quantity": "the mean over sites of the barrier of the lowest hop found at charge −1 (from H on metal to a hydroxyl), in eV", "methods_and_checks": [{"for": ["In:Al:Zn = 3:1:2, in cells of 154 atoms, cooled at 30 K/ps", "In:Si:Zn = 3:1:2, in cells of 145 atoms, cooled at 30 K/ps", "In:Sn:Zn = 3:1:2, in cells of 145 atoms, cooled at 30 K/ps", "In:Hf:Zn = 3:1:2, in cells of 145 atoms, cooled at 30 K/ps"], "about": "Plane-wave PAW DFT, in periodic amorphous cells of 52 to 72 metal atoms that a learned potential quenched and r²SCAN relaxed. r²SCAN found the structures, and the hybrids are single points there. DD-PBE0 has 1/ε∞ of exact exchange, and HISS is a double range-separated hybrid. \"HSE06, relaxed\" is no single point, but has each structure converged again in HSE06. At each charge DFT relaxed starting structures about the site, and for a full shell that stayed there a learned potential proposed more. The lowest form at the site was taken, which needn't be the lowest in the cell. Where hops were searched, it then settled, step by step, into any lower minimum that it reaches with its electrons kept, either over less than 0.2 eV or, if that minimum is no hop away, by a way no higher than its lowest hop. Values are for the settled form unless they say otherwise. H was searched throughout one sphere, of radius 3.5 Å about an O, so its forms lie at different places. At +1 it's a hydroxyl. At −1 it was searched as H⁻ on metal, and separately as a hydroxyl beside two electrons that metals trap within 4.2 Å of the H, and a level takes the lower of those in each method unless it says otherwise. That second search mostly began by drawing two metals together as the O between them made way, or by making room for a lone pair on any Sn, Sb or Ge. It had no learned potential, hops or settling, so how fast its form arises is unknown, and charge 0 wasn't started from it. A hop moves an O or H by over 1.5 Å to another site, or changes what an H is bonded to. It keeps any trapped electrons at every minimum and saddle on its way, and in r²SCAN has a barrier back of at least 0.15 eV. Its barrier is r²SCAN's highest saddle over the start, with no zero-point energy or correction for images. Where it has several, those within 0.1 eV of that one were tested too, and some lower ones, as where its prefactor is large. Its rate adds the waiting time over any of them that lengthens the wait by a quarter or more in some method. An untested one may still be the slowest. A rate is along that one way, and counts no time in any minimum but the start. A hop's end may fall further. A single hop may be undone, so these aren't the activation energies of diffusion. A hop is a site's lowest of its sort in r²SCAN, even where the defect would sooner ionise. A site has no value where none of that sort was converged, and may have none where its search suggests a lower one, so those that have one needn't be typical. Nor has it one in a method in which the hop is shallow, with a filled level at its start or a counted saddle over the conduction edge or within 0.3 eV of it. Two sites of a cell that give the same values, as where they lead to one form, count once. The methods share their sites, so they can agree on a difference that is only the sites' scatter, and the margin is only about one standard error of a difference. A random sample of defects was repeated, across some tens of amorphous oxides of In or Sn with various other cations. Against the RPA at the same structures, 227 barriers differed by 14% of their mean in r²SCAN, 8% in HSE06, 7% in DD-PBE0 and 18% in HISS (root mean squares). On average r²SCAN's were 7% lower, and HISS's 7% higher. The following tests are of the same methods in amorphous In–Ga–Zn oxides, and not in this film. Converged again in cells eight times as large, in r²SCAN at the lower cutoff, 61 barriers moved by 0.10 eV (root mean square; 12% of their mean), and most where the defect rearranges the film widely. Nine more had saddles whose filled level lay over r²SCAN's conduction edge or within 0.3 eV of it, and at least four of those ionised. Even with their electrons kept at the defect, the nine fell by 25% on average (17% in HSE06 at those structures), and two by over 75%. Nothing that this method gives for defects in this film has been checked against measurements. Against six measured amorphous oxides with Sn or Mg, HSE06's gaps were on average 31% too narrow, and HISS's and DD-PBE0's 12 and 15% off (root mean squares). What follows is of the same method in oxides of In, Ga and Zn alone. We found no measurement of single hops in a film, or of H⁻'s, so only H⁺'s long-range diffusion was tested. For H⁺ in crystalline In₂O₃, HSE06's diffusivity at 450 °C was 6 times the measured one, within our bar of 30 times, but its activation energy was 44% (0.21 eV) too high, which misses our bar of 25%. In amorphous InGaZnO₄, HSE06's diffusivity (a geometric mean of eight cells) was off from four measured ones by a factor of 12 (from the logarithms' root mean square), within the bar of 30, being about 12 times too low at 100 °C and 19 times too high at 400. Its activation energy was 54% (0.44 eV) over the slope through those four, which misses the bar of 25%, and the other methods' were 46 to 68% over. The search was widened after the first comparison, in which HSE06 had a factor of 14 and 61%. The four are from one study, by way of a later paper's figure, of films rich in H whose ratio we took to be 1:1:1, and don't lie on one line: deuterium's slope up to 200 °C is 0.89 eV, and H's from 300 °C is 1.29. In crystalline ZnO, where we set no bar as measured slopes disagree, HSE06's diffusivity at 300 °C was about 85 times two measured ones, which traps may lower. Models of films' anneals and transistors' drift that were built on like calculations have missed their tests against measurements."}, {"for": ["In:Ga:Zn = 3:1:2, in cells of 168 atoms, cooled at 10 K/ps"], "about": "Plane-wave PAW DFT, in periodic amorphous cells of about 72 metal atoms that a learned potential quenched and r²SCAN relaxed. r²SCAN found the structures, and the hybrids are single points there. DD-PBE0 has 1/ε∞ of exact exchange, and HISS is a double range-separated hybrid. \"HSE06, relaxed\" is no single point, but has each structure converged again in HSE06. At each charge DFT relaxed starting structures about the site, and for a full shell that stayed there a learned potential proposed more. The lowest form at the site was taken, which needn't be the lowest in the cell. Where hops were searched, it then settled, step by step, into any lower minimum that it reaches with its electrons kept, either over less than 0.2 eV or, if that minimum is no hop away, by a way no higher than its lowest hop. Values are for the settled form unless they say otherwise. H was searched throughout one sphere, of radius 3.5 Å about an O, so its forms lie at different places. At +1 it's a hydroxyl. At −1 it was searched as H⁻ on metal, and separately as a hydroxyl beside two electrons that metals trap within 4.2 Å of the H, and a level takes the lower of those in each method unless it says otherwise. That second search mostly began by drawing two metals together as the O between them made way. It had no learned potential, hops or settling, so how fast its form arises is unknown, and charge 0 wasn't started from it. A hop moves an O or H by over 1.5 Å to another site, or changes what an H is bonded to. It keeps any trapped electrons at every minimum and saddle on its way, and in r²SCAN has a barrier back of at least 0.15 eV. Its barrier is r²SCAN's highest saddle over the start, with no zero-point energy or correction for images. Where it has several, those within 0.1 eV of that one were tested too, and some lower ones, as where its prefactor is large. Its rate adds the waiting time over any of them that lengthens the wait by a quarter or more in some method. An untested one may still be the slowest. A rate is along that one way, and counts no time in any minimum but the start. A hop's end may fall further. A single hop may be undone, so these aren't the activation energies of diffusion. A hop is a site's lowest of its sort in r²SCAN, even where the defect would sooner ionise. A site has no value where none of that sort was converged, and may have none where its search suggests a lower one, so those that have one needn't be typical. Nor has it one in a method in which the hop is shallow, with a filled level at its start or a counted saddle over the conduction edge or within 0.3 eV of it. Two sites of a cell that give the same values, as where they lead to one form, count once. The methods share their sites, so they can agree on a difference that is only the sites' scatter, and the margin is only about one standard error of a difference. Against the RPA at the same structures, 36 barriers of defects with H were on average 12% lower in r²SCAN, and 7 to 8% in HSE06 and DD-PBE0, while HISS's scattered by 12%. For 24 of bare vacancies, the root mean square difference was 5% in HSE06 and DD-PBE0, 10% in r²SCAN and 14% in HISS. Converged again in cells eight times as large, in r²SCAN at the lower cutoff, 61 barriers moved by 0.10 eV (root mean square; 12% of their mean), and most where the defect rearranges the film widely. Nine more had saddles whose filled level lay over r²SCAN's conduction edge or within 0.3 eV of it, and at least four of those ionised. Even with their electrons kept at the defect, the nine fell by 25% on average (17% in HSE06 at those structures), and two by over 75%. We found no measurement of single hops in a film, or of H⁻'s, so only H⁺'s long-range diffusion was tested. For H⁺ in crystalline In₂O₃, HSE06's diffusivity at 450 °C was 6 times the measured one, within our bar of 30 times, but its activation energy was 44% (0.21 eV) too high, which misses our bar of 25%. In amorphous InGaZnO₄, HSE06's diffusivity (a geometric mean of eight cells) was off from four measured ones by a factor of 12 (from the logarithms' root mean square), within the bar of 30, being about 12 times too low at 100 °C and 19 times too high at 400. Its activation energy was 54% (0.44 eV) over the slope through those four, which misses the bar of 25%, and the other methods' were 46 to 68% over. The search was widened after the first comparison, in which HSE06 had a factor of 14 and 61%. The four are from one study, by way of a later paper's figure, of films rich in H whose ratio we took to be 1:1:1, and don't lie on one line: deuterium's slope up to 200 °C is 0.89 eV, and H's from 300 °C is 1.29. In crystalline ZnO, where we set no bar as measured slopes disagree, HSE06's diffusivity at 300 °C was about 85 times two measured ones, which traps may lower. Models of films' anneals and transistors' drift that were built on like calculations have missed their tests against measurements."}, {"for": ["In:W:Zn = 3:1:2, in cells of 155 atoms, cooled at 30 K/ps"], "about": "Plane-wave PAW DFT, in periodic amorphous cells of 52 to 72 metal atoms that a learned potential quenched and r²SCAN relaxed. r²SCAN found the structures, and the hybrids are single points there. DD-PBE0 has 1/ε∞ of exact exchange, and HISS is a double range-separated hybrid. \"HSE06, relaxed\" is no single point, but has each structure converged again in HSE06. At each charge DFT relaxed starting structures about the site, and for a full shell that stayed there a learned potential proposed more. The lowest form at the site was taken, which needn't be the lowest in the cell. Where hops were searched, it then settled, step by step, into any lower minimum that it reaches with its electrons kept, either over less than 0.2 eV or, if that minimum is no hop away, by a way no higher than its lowest hop. Values are for the settled form unless they say otherwise. No search was made for single electrons on one or two W ions, which r²SCAN may not hold. H was searched throughout one sphere, of radius 3.5 Å about an O, so its forms lie at different places. At +1 it's a hydroxyl. At −1 it was searched as H⁻ on metal, and separately as a hydroxyl beside two electrons that metals trap within 4.2 Å of the H, and a level takes the lower of those in each method unless it says otherwise. That second search mostly began by drawing two metals together as the O between them made way, or by making room for a lone pair on any Sn, Sb or Ge. It had no learned potential, hops or settling, so how fast its form arises is unknown, and charge 0 wasn't started from it. A hop moves an O or H by over 1.5 Å to another site, or changes what an H is bonded to. It keeps any trapped electrons at every minimum and saddle on its way, and in r²SCAN has a barrier back of at least 0.15 eV. Its barrier is r²SCAN's highest saddle over the start, with no zero-point energy or correction for images. Where it has several, those within 0.1 eV of that one were tested too, and some lower ones, as where its prefactor is large. Its rate adds the waiting time over any of them that lengthens the wait by a quarter or more in some method. An untested one may still be the slowest. A rate is along that one way, and counts no time in any minimum but the start. A hop's end may fall further. A single hop may be undone, so these aren't the activation energies of diffusion. A hop is a site's lowest of its sort in r²SCAN, even where the defect would sooner ionise. A site has no value where none of that sort was converged, and may have none where its search suggests a lower one, so those that have one needn't be typical. Nor has it one in a method in which the hop is shallow, with a filled level at its start or a counted saddle over the conduction edge or within 0.3 eV of it. Two sites of a cell that give the same values, as where they lead to one form, count once. The methods share their sites, so they can agree on a difference that is only the sites' scatter, and the margin is only about one standard error of a difference. A random sample of defects was repeated, across some tens of amorphous oxides of In or Sn with various other cations. Against the RPA at the same structures, 227 barriers differed by 14% of their mean in r²SCAN, 8% in HSE06, 7% in DD-PBE0 and 18% in HISS (root mean squares). On average r²SCAN's were 7% lower, and HISS's 7% higher. The following tests are of the same methods in amorphous In–Ga–Zn oxides, and not in this film. Converged again in cells eight times as large, in r²SCAN at the lower cutoff, 61 barriers moved by 0.10 eV (root mean square; 12% of their mean), and most where the defect rearranges the film widely. Nine more had saddles whose filled level lay over r²SCAN's conduction edge or within 0.3 eV of it, and at least four of those ionised. Even with their electrons kept at the defect, the nine fell by 25% on average (17% in HSE06 at those structures), and two by over 75%. Nothing that this method gives for defects in this film has been checked against measurements. Against six measured amorphous oxides with Sn or Mg, HSE06's gaps were on average 31% too narrow, and HISS's and DD-PBE0's 12 and 15% off (root mean squares). What follows is of the same method in oxides of In, Ga and Zn alone. We found no measurement of single hops in a film, or of H⁻'s, so only H⁺'s long-range diffusion was tested. For H⁺ in crystalline In₂O₃, HSE06's diffusivity at 450 °C was 6 times the measured one, within our bar of 30 times, but its activation energy was 44% (0.21 eV) too high, which misses our bar of 25%. In amorphous InGaZnO₄, HSE06's diffusivity (a geometric mean of eight cells) was off from four measured ones by a factor of 12 (from the logarithms' root mean square), within the bar of 30, being about 12 times too low at 100 °C and 19 times too high at 400. Its activation energy was 54% (0.44 eV) over the slope through those four, which misses the bar of 25%, and the other methods' were 46 to 68% over. The search was widened after the first comparison, in which HSE06 had a factor of 14 and 61%. The four are from one study, by way of a later paper's figure, of films rich in H whose ratio we took to be 1:1:1, and don't lie on one line: deuterium's slope up to 200 °C is 0.89 eV, and H's from 300 °C is 1.29. In crystalline ZnO, where we set no bar as measured slopes disagree, HSE06's diffusivity at 300 °C was about 85 times two measured ones, which traps may lower. Models of films' anneals and transistors' drift that were built on like calculations have missed their tests against measurements."}], "members": [{"member": "In:Al:Zn = 3:1:2, in cells of 154 atoms, cooled at 30 K/ps", "note": "Over 10 of 18 sites, with a standard error of about 0.15. In r²SCAN the defect would probably ionise first at 2 of them, and the hop is shallow at 7 of them, where a larger cell would probably lower its barrier.", "HSE06": 1.15, "DD-PBE0": 1.19, "HISS": 1.37, "HSE06, relaxed": 1.15}, {"member": "In:Ga:Zn = 3:1:2, in cells of 168 atoms, cooled at 10 K/ps", "note": "Over 8 of 28 sites, with a standard error of about 0.16. In r²SCAN the defect would probably ionise first at 3 of them, and the hop is shallow at 6 of them, where a larger cell would probably lower its barrier.", "HSE06": 1.27, "DD-PBE0": 1.3, "HISS": 1.49, "HSE06, relaxed": 1.26}, {"member": "In:Si:Zn = 3:1:2, in cells of 145 atoms, cooled at 30 K/ps", "note": "Over 12 of 18 sites, with a standard error of about 0.11. In r²SCAN the defect would probably ionise first at 1 of them, and the hop is shallow at 3 of them, where a larger cell would probably lower its barrier.", "HSE06": 1.04, "DD-PBE0": 1.08, "HISS": 1.25, "HSE06, relaxed": 1.03}, {"member": "In:Sn:Zn = 3:1:2, in cells of 145 atoms, cooled at 30 K/ps", "note": "Over 6 of 18 sites, with a standard error of about 0.14. In r²SCAN the defect would probably ionise first at 1 of them, and the hop is shallow at 5 of them, where a larger cell would probably lower its barrier.", "HSE06": 0.84, "DD-PBE0": 0.86, "HISS": 1.03, "HSE06, relaxed": 0.84}, {"member": "In:Hf:Zn = 3:1:2, in cells of 145 atoms, cooled at 30 K/ps", "note": "Over 11 of 18 sites, with a standard error of about 0.12. In r²SCAN the defect would probably ionise first at 1 of them.", "r²SCAN": 0.99, "HSE06": 1.02, "DD-PBE0": 1.04, "HISS": 1.22, "HSE06, relaxed": 1.03}, {"member": "In:W:Zn = 3:1:2, in cells of 155 atoms, cooled at 30 K/ps", "note": "Over 12 of 18 sites, with a standard error of about 0.08.", "r²SCAN": 0.95, "HSE06": 0.98, "DD-PBE0": 1.0, "HISS": 1.16, "HSE06, relaxed": 0.98}], "agreement": {"margin": 0.23, "all methods": {"on_each_member's_sign": {"agree": 6, "disagree": 0}, "on_each_pair's_order": {"agree": 3, "disagree": 0, "too_close_to_tell": 12}}, "DD-PBE0 against HSE06": {"on_each_member's_sign": {"agree": 6, "disagree": 0}, "on_each_pair's_order": {"agree": 4, "disagree": 0, "too_close_to_tell": 11}, "mean_difference": 0.0283, "mean_absolute_difference_as_percent_of_the_mean_size": 2.7, "mean_absolute_difference_in_changes_between_members_as_percent_of_their_mean_size": null}, "HISS against HSE06": {"on_each_member's_sign": {"agree": 6, "disagree": 0}, "on_each_pair's_order": {"agree": 4, "disagree": 0, "too_close_to_tell": 11}, "mean_difference": 0.203, "mean_absolute_difference_as_percent_of_the_mean_size": 19.4, "mean_absolute_difference_in_changes_between_members_as_percent_of_their_mean_size": null}, "HSE06, relaxed against HSE06": {"on_each_member's_sign": {"agree": 6, "disagree": 0}, "on_each_pair's_order": {"agree": 3, "disagree": 0, "too_close_to_tell": 12}, "mean_difference": -0.00167, "mean_absolute_difference_as_percent_of_the_mean_size": 0.5, "mean_absolute_difference_in_changes_between_members_as_percent_of_their_mean_size": null}, "r²SCAN against HSE06": {"on_each_member's_sign": {"agree": 2, "disagree": 0}, "on_each_pair's_order": {"agree": 0, "disagree": 0, "too_close_to_tell": 1}, "mean_difference": -0.03, "mean_absolute_difference_as_percent_of_the_mean_size": 3.0, "mean_absolute_difference_in_changes_between_members_as_percent_of_their_mean_size": null}}}, {"quantity": "the mean over sites of log10 of the rate per second of the lowest hop found at charge −1 (from H on metal to a hydroxyl), at 400 °C", "methods_and_checks": [{"for": ["In:Al:Zn = 3:1:2, in cells of 154 atoms, cooled at 30 K/ps", "In:Si:Zn = 3:1:2, in cells of 145 atoms, cooled at 30 K/ps", "In:Sn:Zn = 3:1:2, in cells of 145 atoms, cooled at 30 K/ps", "In:Hf:Zn = 3:1:2, in cells of 145 atoms, cooled at 30 K/ps"], "about": "Plane-wave PAW DFT, in periodic amorphous cells of 52 to 72 metal atoms that a learned potential quenched and r²SCAN relaxed. r²SCAN found the structures, and the hybrids are single points there. DD-PBE0 has 1/ε∞ of exact exchange, and HISS is a double range-separated hybrid. \"HSE06, relaxed\" is no single point, but has each structure converged again in HSE06. At each charge DFT relaxed starting structures about the site, and for a full shell that stayed there a learned potential proposed more. The lowest form at the site was taken, which needn't be the lowest in the cell. Where hops were searched, it then settled, step by step, into any lower minimum that it reaches with its electrons kept, either over less than 0.2 eV or, if that minimum is no hop away, by a way no higher than its lowest hop. Values are for the settled form unless they say otherwise. H was searched throughout one sphere, of radius 3.5 Å about an O, so its forms lie at different places. At +1 it's a hydroxyl. At −1 it was searched as H⁻ on metal, and separately as a hydroxyl beside two electrons that metals trap within 4.2 Å of the H, and a level takes the lower of those in each method unless it says otherwise. That second search mostly began by drawing two metals together as the O between them made way, or by making room for a lone pair on any Sn, Sb or Ge. It had no learned potential, hops or settling, so how fast its form arises is unknown, and charge 0 wasn't started from it. A hop moves an O or H by over 1.5 Å to another site, or changes what an H is bonded to. It keeps any trapped electrons at every minimum and saddle on its way, and in r²SCAN has a barrier back of at least 0.15 eV. Its barrier is r²SCAN's highest saddle over the start, with no zero-point energy or correction for images. Where it has several, those within 0.1 eV of that one were tested too, and some lower ones, as where its prefactor is large. Its rate adds the waiting time over any of them that lengthens the wait by a quarter or more in some method. An untested one may still be the slowest. A rate is along that one way, and counts no time in any minimum but the start. A hop's end may fall further. A single hop may be undone, so these aren't the activation energies of diffusion. A hop is a site's lowest of its sort in r²SCAN, even where the defect would sooner ionise. A site has no value where none of that sort was converged, and may have none where its search suggests a lower one, so those that have one needn't be typical. Nor has it one in a method in which the hop is shallow, with a filled level at its start or a counted saddle over the conduction edge or within 0.3 eV of it. Rates are from harmonic transition-state theory with quantum modes and no thermal expansion, times Skodje and Truhlar's tunnelling factor for a parabolic barrier. A prefactor is one saddle's rate divided by exp(−barrier/kT), so it includes the zero-point energy, which the barrier leaves out. Every method's rate has r²SCAN's prefactor, in which any other mode within 15 cm⁻¹ of zero counts as 15. Two sites of a cell that give the same values, as where they lead to one form, count once. The methods share their sites, so they can agree on a difference that is only the sites' scatter, and the margin is only about one standard error of a difference. A random sample of defects was repeated, across some tens of amorphous oxides of In or Sn with various other cations. Against the RPA at the same structures, 227 barriers differed by 14% of their mean in r²SCAN, 8% in HSE06, 7% in DD-PBE0 and 18% in HISS (root mean squares). On average r²SCAN's were 7% lower, and HISS's 7% higher. The following tests are of the same methods in amorphous In–Ga–Zn oxides, and not in this film. Converged again in cells eight times as large, in r²SCAN at the lower cutoff, 61 barriers moved by 0.10 eV (root mean square; 12% of their mean), and most where the defect rearranges the film widely. Nine more had saddles whose filled level lay over r²SCAN's conduction edge or within 0.3 eV of it, and at least four of those ionised. Even with their electrons kept at the defect, the nine fell by 25% on average (17% in HSE06 at those structures), and two by over 75%. Nothing that this method gives for defects in this film has been checked against measurements. Against six measured amorphous oxides with Sn or Mg, HSE06's gaps were on average 31% too narrow, and HISS's and DD-PBE0's 12 and 15% off (root mean squares). What follows is of the same method in oxides of In, Ga and Zn alone. We found no measurement of single hops in a film, or of H⁻'s, so only H⁺'s long-range diffusion was tested. For H⁺ in crystalline In₂O₃, HSE06's diffusivity at 450 °C was 6 times the measured one, within our bar of 30 times, but its activation energy was 44% (0.21 eV) too high, which misses our bar of 25%. In amorphous InGaZnO₄, HSE06's diffusivity (a geometric mean of eight cells) was off from four measured ones by a factor of 12 (from the logarithms' root mean square), within the bar of 30, being about 12 times too low at 100 °C and 19 times too high at 400. Its activation energy was 54% (0.44 eV) over the slope through those four, which misses the bar of 25%, and the other methods' were 46 to 68% over. The search was widened after the first comparison, in which HSE06 had a factor of 14 and 61%. The four are from one study, by way of a later paper's figure, of films rich in H whose ratio we took to be 1:1:1, and don't lie on one line: deuterium's slope up to 200 °C is 0.89 eV, and H's from 300 °C is 1.29. In crystalline ZnO, where we set no bar as measured slopes disagree, HSE06's diffusivity at 300 °C was about 85 times two measured ones, which traps may lower. Models of films' anneals and transistors' drift that were built on like calculations have missed their tests against measurements."}, {"for": ["In:Ga:Zn = 3:1:2, in cells of 168 atoms, cooled at 10 K/ps"], "about": "Plane-wave PAW DFT, in periodic amorphous cells of about 72 metal atoms that a learned potential quenched and r²SCAN relaxed. r²SCAN found the structures, and the hybrids are single points there. DD-PBE0 has 1/ε∞ of exact exchange, and HISS is a double range-separated hybrid. \"HSE06, relaxed\" is no single point, but has each structure converged again in HSE06. At each charge DFT relaxed starting structures about the site, and for a full shell that stayed there a learned potential proposed more. The lowest form at the site was taken, which needn't be the lowest in the cell. Where hops were searched, it then settled, step by step, into any lower minimum that it reaches with its electrons kept, either over less than 0.2 eV or, if that minimum is no hop away, by a way no higher than its lowest hop. Values are for the settled form unless they say otherwise. H was searched throughout one sphere, of radius 3.5 Å about an O, so its forms lie at different places. At +1 it's a hydroxyl. At −1 it was searched as H⁻ on metal, and separately as a hydroxyl beside two electrons that metals trap within 4.2 Å of the H, and a level takes the lower of those in each method unless it says otherwise. That second search mostly began by drawing two metals together as the O between them made way. It had no learned potential, hops or settling, so how fast its form arises is unknown, and charge 0 wasn't started from it. A hop moves an O or H by over 1.5 Å to another site, or changes what an H is bonded to. It keeps any trapped electrons at every minimum and saddle on its way, and in r²SCAN has a barrier back of at least 0.15 eV. Its barrier is r²SCAN's highest saddle over the start, with no zero-point energy or correction for images. Where it has several, those within 0.1 eV of that one were tested too, and some lower ones, as where its prefactor is large. Its rate adds the waiting time over any of them that lengthens the wait by a quarter or more in some method. An untested one may still be the slowest. A rate is along that one way, and counts no time in any minimum but the start. A hop's end may fall further. A single hop may be undone, so these aren't the activation energies of diffusion. A hop is a site's lowest of its sort in r²SCAN, even where the defect would sooner ionise. A site has no value where none of that sort was converged, and may have none where its search suggests a lower one, so those that have one needn't be typical. Nor has it one in a method in which the hop is shallow, with a filled level at its start or a counted saddle over the conduction edge or within 0.3 eV of it. Rates are from harmonic transition-state theory with quantum modes and no thermal expansion, times Skodje and Truhlar's tunnelling factor for a parabolic barrier. A prefactor is one saddle's rate divided by exp(−barrier/kT), so it includes the zero-point energy, which the barrier leaves out. Every method's rate has r²SCAN's prefactor, in which any other mode within 15 cm⁻¹ of zero counts as 15. Two sites of a cell that give the same values, as where they lead to one form, count once. The methods share their sites, so they can agree on a difference that is only the sites' scatter, and the margin is only about one standard error of a difference. Against the RPA at the same structures, 36 barriers of defects with H were on average 12% lower in r²SCAN, and 7 to 8% in HSE06 and DD-PBE0, while HISS's scattered by 12%. For 24 of bare vacancies, the root mean square difference was 5% in HSE06 and DD-PBE0, 10% in r²SCAN and 14% in HISS. Converged again in cells eight times as large, in r²SCAN at the lower cutoff, 61 barriers moved by 0.10 eV (root mean square; 12% of their mean), and most where the defect rearranges the film widely. Nine more had saddles whose filled level lay over r²SCAN's conduction edge or within 0.3 eV of it, and at least four of those ionised. Even with their electrons kept at the defect, the nine fell by 25% on average (17% in HSE06 at those structures), and two by over 75%. We found no measurement of single hops in a film, or of H⁻'s, so only H⁺'s long-range diffusion was tested. For H⁺ in crystalline In₂O₃, HSE06's diffusivity at 450 °C was 6 times the measured one, within our bar of 30 times, but its activation energy was 44% (0.21 eV) too high, which misses our bar of 25%. In amorphous InGaZnO₄, HSE06's diffusivity (a geometric mean of eight cells) was off from four measured ones by a factor of 12 (from the logarithms' root mean square), within the bar of 30, being about 12 times too low at 100 °C and 19 times too high at 400. Its activation energy was 54% (0.44 eV) over the slope through those four, which misses the bar of 25%, and the other methods' were 46 to 68% over. The search was widened after the first comparison, in which HSE06 had a factor of 14 and 61%. The four are from one study, by way of a later paper's figure, of films rich in H whose ratio we took to be 1:1:1, and don't lie on one line: deuterium's slope up to 200 °C is 0.89 eV, and H's from 300 °C is 1.29. In crystalline ZnO, where we set no bar as measured slopes disagree, HSE06's diffusivity at 300 °C was about 85 times two measured ones, which traps may lower. Models of films' anneals and transistors' drift that were built on like calculations have missed their tests against measurements."}, {"for": ["In:W:Zn = 3:1:2, in cells of 155 atoms, cooled at 30 K/ps"], "about": "Plane-wave PAW DFT, in periodic amorphous cells of 52 to 72 metal atoms that a learned potential quenched and r²SCAN relaxed. r²SCAN found the structures, and the hybrids are single points there. DD-PBE0 has 1/ε∞ of exact exchange, and HISS is a double range-separated hybrid. \"HSE06, relaxed\" is no single point, but has each structure converged again in HSE06. At each charge DFT relaxed starting structures about the site, and for a full shell that stayed there a learned potential proposed more. The lowest form at the site was taken, which needn't be the lowest in the cell. Where hops were searched, it then settled, step by step, into any lower minimum that it reaches with its electrons kept, either over less than 0.2 eV or, if that minimum is no hop away, by a way no higher than its lowest hop. Values are for the settled form unless they say otherwise. No search was made for single electrons on one or two W ions, which r²SCAN may not hold. H was searched throughout one sphere, of radius 3.5 Å about an O, so its forms lie at different places. At +1 it's a hydroxyl. At −1 it was searched as H⁻ on metal, and separately as a hydroxyl beside two electrons that metals trap within 4.2 Å of the H, and a level takes the lower of those in each method unless it says otherwise. That second search mostly began by drawing two metals together as the O between them made way, or by making room for a lone pair on any Sn, Sb or Ge. It had no learned potential, hops or settling, so how fast its form arises is unknown, and charge 0 wasn't started from it. A hop moves an O or H by over 1.5 Å to another site, or changes what an H is bonded to. It keeps any trapped electrons at every minimum and saddle on its way, and in r²SCAN has a barrier back of at least 0.15 eV. Its barrier is r²SCAN's highest saddle over the start, with no zero-point energy or correction for images. Where it has several, those within 0.1 eV of that one were tested too, and some lower ones, as where its prefactor is large. Its rate adds the waiting time over any of them that lengthens the wait by a quarter or more in some method. An untested one may still be the slowest. A rate is along that one way, and counts no time in any minimum but the start. A hop's end may fall further. A single hop may be undone, so these aren't the activation energies of diffusion. A hop is a site's lowest of its sort in r²SCAN, even where the defect would sooner ionise. A site has no value where none of that sort was converged, and may have none where its search suggests a lower one, so those that have one needn't be typical. Nor has it one in a method in which the hop is shallow, with a filled level at its start or a counted saddle over the conduction edge or within 0.3 eV of it. Rates are from harmonic transition-state theory with quantum modes and no thermal expansion, times Skodje and Truhlar's tunnelling factor for a parabolic barrier. A prefactor is one saddle's rate divided by exp(−barrier/kT), so it includes the zero-point energy, which the barrier leaves out. Every method's rate has r²SCAN's prefactor, in which any other mode within 15 cm⁻¹ of zero counts as 15. Two sites of a cell that give the same values, as where they lead to one form, count once. The methods share their sites, so they can agree on a difference that is only the sites' scatter, and the margin is only about one standard error of a difference. A random sample of defects was repeated, across some tens of amorphous oxides of In or Sn with various other cations. Against the RPA at the same structures, 227 barriers differed by 14% of their mean in r²SCAN, 8% in HSE06, 7% in DD-PBE0 and 18% in HISS (root mean squares). On average r²SCAN's were 7% lower, and HISS's 7% higher. The following tests are of the same methods in amorphous In–Ga–Zn oxides, and not in this film. Converged again in cells eight times as large, in r²SCAN at the lower cutoff, 61 barriers moved by 0.10 eV (root mean square; 12% of their mean), and most where the defect rearranges the film widely. Nine more had saddles whose filled level lay over r²SCAN's conduction edge or within 0.3 eV of it, and at least four of those ionised. Even with their electrons kept at the defect, the nine fell by 25% on average (17% in HSE06 at those structures), and two by over 75%. Nothing that this method gives for defects in this film has been checked against measurements. Against six measured amorphous oxides with Sn or Mg, HSE06's gaps were on average 31% too narrow, and HISS's and DD-PBE0's 12 and 15% off (root mean squares). What follows is of the same method in oxides of In, Ga and Zn alone. We found no measurement of single hops in a film, or of H⁻'s, so only H⁺'s long-range diffusion was tested. For H⁺ in crystalline In₂O₃, HSE06's diffusivity at 450 °C was 6 times the measured one, within our bar of 30 times, but its activation energy was 44% (0.21 eV) too high, which misses our bar of 25%. In amorphous InGaZnO₄, HSE06's diffusivity (a geometric mean of eight cells) was off from four measured ones by a factor of 12 (from the logarithms' root mean square), within the bar of 30, being about 12 times too low at 100 °C and 19 times too high at 400. Its activation energy was 54% (0.44 eV) over the slope through those four, which misses the bar of 25%, and the other methods' were 46 to 68% over. The search was widened after the first comparison, in which HSE06 had a factor of 14 and 61%. The four are from one study, by way of a later paper's figure, of films rich in H whose ratio we took to be 1:1:1, and don't lie on one line: deuterium's slope up to 200 °C is 0.89 eV, and H's from 300 °C is 1.29. In crystalline ZnO, where we set no bar as measured slopes disagree, HSE06's diffusivity at 300 °C was about 85 times two measured ones, which traps may lower. Models of films' anneals and transistors' drift that were built on like calculations have missed their tests against measurements."}], "members": [{"member": "In:Al:Zn = 3:1:2, in cells of 154 atoms, cooled at 30 K/ps", "note": "Over 10 of 18 sites, with a standard error of about 1.00. In r²SCAN the defect would probably ionise first at 2 of them, and the hop is shallow at 7 of them, where a larger cell would probably lower its barrier.", "HSE06": 5.4, "DD-PBE0": 5.1, "HISS": 3.8, "HSE06, relaxed": 5.4}, {"member": "In:Ga:Zn = 3:1:2, in cells of 168 atoms, cooled at 10 K/ps", "note": "Over 8 of 28 sites, with a standard error of about 1.26. In r²SCAN the defect would probably ionise first at 3 of them, and the hop is shallow at 6 of them, where a larger cell would probably lower its barrier.", "HSE06": 4.4, "DD-PBE0": 4.2, "HISS": 2.8, "HSE06, relaxed": 4.5}, {"member": "In:Si:Zn = 3:1:2, in cells of 145 atoms, cooled at 30 K/ps", "note": "Over 12 of 18 sites, with a standard error of about 0.66. In r²SCAN the defect would probably ionise first at 1 of them, and the hop is shallow at 3 of them, where a larger cell would probably lower its barrier.", "HSE06": 6.1, "DD-PBE0": 5.8, "HISS": 4.5, "HSE06, relaxed": 6.1}, {"member": "In:Sn:Zn = 3:1:2, in cells of 145 atoms, cooled at 30 K/ps", "note": "Over 5 of 18 sites, with a standard error of about 0.68. In r²SCAN the hop is shallow at 5 of them, where a larger cell would probably lower its barrier.", "HSE06": 8.3, "DD-PBE0": 8.2, "HISS": 7.1, "HSE06, relaxed": 8.3}, {"member": "In:Hf:Zn = 3:1:2, in cells of 145 atoms, cooled at 30 K/ps", "note": "Over 11 of 18 sites, with a standard error of about 0.95. In r²SCAN the defect would probably ionise first at 1 of them.", "r²SCAN": 6.4, "HSE06": 6.2, "DD-PBE0": 6.1, "HISS": 4.8, "HSE06, relaxed": 6.2}, {"member": "In:W:Zn = 3:1:2, in cells of 155 atoms, cooled at 30 K/ps", "note": "Over 12 of 18 sites, with a standard error of about 0.57.", "r²SCAN": 6.5, "HSE06": 6.2, "DD-PBE0": 6.1, "HISS": 4.9, "HSE06, relaxed": 6.2}], "agreement": {"margin": 1.77, "all methods": {"on_each_member's_sign": {"agree": 6, "disagree": 0}, "on_each_pair's_order": {"agree": 5, "disagree": 0, "too_close_to_tell": 10}}, "DD-PBE0 against HSE06": {"on_each_member's_sign": {"agree": 6, "disagree": 0}, "on_each_pair's_order": {"agree": 7, "disagree": 0, "too_close_to_tell": 8}, "mean_difference": -0.183, "mean_absolute_difference_as_percent_of_the_mean_size": 3.0, "mean_absolute_difference_in_changes_between_members_as_percent_of_their_mean_size": null}, "HISS against HSE06": {"on_each_member's_sign": {"agree": 6, "disagree": 0}, "on_each_pair's_order": {"agree": 7, "disagree": 0, "too_close_to_tell": 8}, "mean_difference": -1.45, "mean_absolute_difference_as_percent_of_the_mean_size": 23.8, "mean_absolute_difference_in_changes_between_members_as_percent_of_their_mean_size": null}, "HSE06, relaxed against HSE06": {"on_each_member's_sign": {"agree": 6, "disagree": 0}, "on_each_pair's_order": {"agree": 5, "disagree": 0, "too_close_to_tell": 10}, "mean_difference": 0.0167, "mean_absolute_difference_as_percent_of_the_mean_size": 0.3, "mean_absolute_difference_in_changes_between_members_as_percent_of_their_mean_size": null}, "r²SCAN against HSE06": {"on_each_member's_sign": {"agree": 2, "disagree": 0}, "on_each_pair's_order": {"agree": 0, "disagree": 0, "too_close_to_tell": 1}, "mean_difference": 0.25, "mean_absolute_difference_as_percent_of_the_mean_size": 4.0, "mean_absolute_difference_in_changes_between_members_as_percent_of_their_mean_size": null}}}]}